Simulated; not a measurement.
{"material": "H in Cu at 850 K", "family": "solutes at the grain boundaries of a chip's metals", "design": {"metal": "Cu", "solute": "H", "kelvin": 850}, "subject": "A solute's segregation to high-angle grain boundaries of a metal", "method": "The DFT code: r²SCAN with PAW at 420 eV and Gaussian smearing of 0.2 eV, extrapolated to none, with spin where the host is Ni, and a starting spin on solutes that may keep one. One solute lies in a cube of 108 atoms, or at one of three high-angle boundaries in a periodic bicrystal of 88 to 100. The learned potential PET-OMat (or PET-MAD, for O and F in Ni) picks up to four sites at each, and DFT relaxes them. The boundaries' widths, the harmonic vibrations and the thermal expansion come from such a potential. White and Coghlan's isotherm combines the sites. Each energy is corrected, from DFT's stress, for the strain that the cell would release if the grain could swell or the boundary widen. The boundary's stiffness is the potential's.", "check_against_measurements": {"summary": "Fourteen pairs, eleven in Cu or Ni and one each in Al, Pt and Nb, were compared with tracer diffusion, Auger spectra, microanalysis and boundary energies (among them Divinski and co-workers' on Ag, Bi, Ge and Ni in Cu), whose methods can differ by 0.3 eV, and by 0.9 for Fe in Cu. The change between two solutes, which was tested only in Cu and Ni, was 0.28 eV off, against 0.46 for predicting no change (in Cu alone, 0.27 against 0.34), with 17 of 18 large changes in the right direction, and our values were on average 0.2 eV too strong, and up to 0.5, or 0.7 for Co in Nb, a metal that isn't offered because one of our boundaries in it is unsound. The measured values were about 0.6 of ours, so the error grows with the strength, and none stronger than −1.1 eV was checked outside Fe. In Fe, which isn't offered, ten pairs did worse than predicting no change (0.55 against 0.35). Six more pairs, whose measurements are probably only bounds, came out 0.2 to 0.7 eV stronger than those, and nothing checks a solute in Ag, the deepest site or the added volume. The clean boundaries' energies, which the reports print, failed a check against hot metals (0.92 J/m² in Cu, against 0.63).", "properties": {"free energy of segregation to the boundaries": {"bar": "missed, with an error in a change of 0.28 eV on the fourteen pairs that we picked after seeing the measurements and before calculating, which is just at the bar and beats the 0.46 of predicting no change, and of 0.47 eV, with 12 of 18 large changes in the right direction, under the rules as first written, where predicting no change gives 0.39", "least_change_taken_as_resolved": "0.55 eV"}}, "failed": {"a clean boundary's energy": "an error in a change of 0.60 in the logarithm, against a bar of 0.30 and 0.50 for predicting no change"}}, "limits": "Three ordered boundaries stand for a polycrystal's. The sites fill independently, so solutes neither attract nor repel one another, beyond their own images 7 to 10 Å away. Whether the solute would dissolve or precipitate isn't tested. A site is set aside if the boundary rebuilds around it and stays so without the solute. In the small cell one grain can slide about 1 Å towards a solute. Such sites are kept, and their number is rough. A solute with no preference comes out near −0.05 eV, since the sites that are counted can make several monolayers. A solute with spin starts from one state in each cell, and no lower one is sought. In test cells of non-magnetic metals, of which only Cu's had a grain boundary, other starts lowered none by more than 0.13 eV, except Co in Au (0.7 eV).", "values": [{"property": "volume that one dissolved atom adds", "value": 2.887, "unit": "Å³"}, {"property": "free energy of segregation to the boundaries", "value": -0.201, "unit": "eV"}, {"property": "segregation energy at the deepest site that was calculated", "value": -0.298, "unit": "eV"}], "free_energy_of_segregation_eV_by_kelvin": {"400": -0.224, "500": -0.217, "600": -0.212, "700": -0.207, "800": -0.203, "900": -0.199}, "report": "Cu is fcc here, with a = 3.577 Å and a bulk modulus of 163 GPa.\nIn the grain, H (interstitial, 6 neighbours at 1.83 Å and the next at 3.12) changes the volume by +2.89 Å³, or +25% of one Cu atom's. The learned potential PET-OMat relaxed that cell, and r²SCAN's forces on it were too small to ask for a further step.\nAnother site there (interstitial, 4 neighbours at 1.64 Å and the next at 2.98) is 0.20 eV higher.\nThe energy to move one H from the grain to each site, without vibrations, so that a negative one attracts it. The learned potential PET-OMat picked and first relaxed these sites, and r²SCAN in the DFT code relaxed them further wherever its forces asked for that. A site's number names a place in that clean boundary, and is the same for every solute in this metal. Its count can take in other sites that are nearly alike.\n  Σ5(210) tilt, clean 1.04 J/m² at 0 K:\n    -0.30 eV, counted as 7.0 sites/nm² (interstitial, 5 neighbours at 1.73–2.04 Å and the next at 2.79)\n    -0.29 eV, counted as 7.0 sites/nm² (interstitial, 6 neighbours at 1.82–2.01 Å and the next at 3.19)\n    -0.23 eV, counted as 14.0 sites/nm² (interstitial, 5 neighbours at 1.80–1.84 Å and the next at 2.79)\n    +0.10 eV, counted as 14.0 sites/nm² (in place of one Cu, 0.9 Å from site 1, with like sites only 2.27 Å apart, 3 neighbours at 1.69–1.75 Å and the next at 2.38)\n    Sites set aside, since the metal stayed rebuilt in the potential once the solute was gone: 1.\n  Σ9(221) tilt, clean 0.86 J/m² at 0 K:\n    -0.23 eV, counted as 5.2 sites/nm² (interstitial, with like sites only 2.52 Å apart, 5 neighbours at 1.77–2.09 Å and the next at 2.95)\n    -0.22 eV, counted as 5.2 sites/nm² (interstitial, with like sites only 2.52 Å apart, 5 neighbours at 1.76–2.09 Å and the next at 3.00)\n    -0.17 eV, counted as 5.2 sites/nm² (interstitial, with like sites only 2.52 Å apart, 5 neighbours at 1.77–1.80 Å and the next at 2.62)\n    +0.37 eV, counted as 5.2 sites/nm² (in place of one Cu, 1.0 Å from site 2, with like sites only 2.53 Å apart, 3 neighbours at 1.68–1.71 Å and the next at 2.57)\n    Sites set aside, since the metal stayed rebuilt in the potential once the solute was gone: 2.\n  Σ5(100) twist, clean 0.87 J/m² at 0 K:\n    -0.19 eV, counted as 6.3 sites/nm² (interstitial, 4 neighbours at 1.70–1.71 Å and the next at 2.97)\n    -0.14 eV, counted as 12.5 sites/nm² (interstitial, with like sites only 2.12 Å apart, 4 neighbours at 1.71–1.84 Å and the next at 2.40)\n    -0.12 eV, counted as 6.3 sites/nm² (interstitial, 6 neighbours at 1.73–2.13 Å and the next at 3.23)\n    +0.24 eV, counted as 12.5 sites/nm² (in place of one Cu, 1.6 Å from site 1, with like sites only 2.35 Å apart, 3 neighbours at 1.72–1.75 Å and the next at 2.11)\nTo the three boundaries together, at 850 K and a quarter of a monolayer, the free energy of segregation is -0.20 eV. It would be -0.24 without the vibrations and thermal expansion, which are the learned potential's, on the structures that it relaxed.", "cells": [{"cell": "clean grain", "dft_version": "0.2.0", "k_mesh": [6, 6, 6], "energy_eV": -716173.368090774, "stress_GPa": [[-0.0239, 0.0, -0.0], [0.0, -0.0239, -0.0], [-0.0, -0.0, -0.0239]], "total_site_moment_bohr_magnetons": 0.0, "start_made_by": "the ideal lattice", "start_angstrom": {"symbols": ["Cu", "Cu", "Cu", "Cu", "Cu", "Cu", "Cu", "Cu", "Cu", "Cu", "Cu", "Cu", "Cu", "Cu", "Cu", "Cu", "Cu", "Cu", "Cu", "Cu", "Cu", "Cu", "Cu", "Cu", "Cu", "Cu", "Cu", "Cu", "Cu", "Cu", "Cu", "Cu", "Cu", "Cu", "Cu", "Cu", "Cu", "Cu", "Cu", "Cu", "Cu", "Cu", "Cu", "Cu", "Cu", "Cu", "Cu", "Cu", "Cu", "Cu", "Cu", "Cu", "Cu", "Cu", "Cu", "Cu", "Cu", "Cu", "Cu", "Cu", "Cu", "Cu", "Cu", "Cu", "Cu", "Cu", "Cu", "Cu", "Cu", "Cu", "Cu", "Cu", "Cu", "Cu", "Cu", "Cu", "Cu", "Cu", "Cu", "Cu", "Cu", "Cu", "Cu", "Cu", "Cu", "Cu", "Cu", "Cu", "Cu", "Cu", "Cu", "Cu", "Cu", "Cu", "Cu", "Cu", "Cu", "Cu", "Cu", "Cu", "Cu", "Cu", "Cu", "Cu", "Cu", "Cu", "Cu", "Cu"], "cell": [[10.7304, 0.0, 0.0], [0.0, 10.7304, 0.0], [0.0, 0.0, 10.7304]], "positions": [[0.0, 0.0, 0.0], [0.0, 1.7884, 1.7884], [1.7884, 0.0, 1.7884], [1.7884, 1.7884, 0.0], [0.0, 0.0, 3.5768], [0.0, 1.7884, 5.3652], [1.7884, 0.0, 5.3652], [1.7884, 1.7884, 3.5768], [0.0, 0.0, 7.1536], [0.0, 1.7884, 8.942], [1.7884, 0.0, 8.942], [1.7884, 1.7884, 7.1536], [0.0, 3.5768, 0.0], [0.0, 5.3652, 1.7884], [1.7884, 3.5768, 1.7884], [1.7884, 5.3652, 0.0], [0.0, 3.5768, 3.5768], [0.0, 5.3652, 5.3652], [1.7884, 3.5768, 5.3652], [1.7884, 5.3652, 3.5768], [0.0, 3.5768, 7.1536], [0.0, 5.3652, 8.942], [1.7884, 3.5768, 8.942], [1.7884, 5.3652, 7.1536], [0.0, 7.1536, 0.0], [0.0, 8.942, 1.7884], [1.7884, 7.1536, 1.7884], [1.7884, 8.942, 0.0], [0.0, 7.1536, 3.5768], [0.0, 8.942, 5.3652], [1.7884, 7.1536, 5.3652], [1.7884, 8.942, 3.5768], [0.0, 7.1536, 7.1536], [0.0, 8.942, 8.942], [1.7884, 7.1536, 8.942], [1.7884, 8.942, 7.1536], [3.5768, 0.0, 0.0], [3.5768, 1.7884, 1.7884], [5.3652, 0.0, 1.7884], [5.3652, 1.7884, 0.0], [3.5768, 0.0, 3.5768], [3.5768, 1.7884, 5.3652], [5.3652, 0.0, 5.3652], [5.3652, 1.7884, 3.5768], [3.5768, 0.0, 7.1536], [3.5768, 1.7884, 8.942], [5.3652, 0.0, 8.942], [5.3652, 1.7884, 7.1536], [3.5768, 3.5768, 0.0], [3.5768, 5.3652, 1.7884], [5.3652, 3.5768, 1.7884], [5.3652, 5.3652, 0.0], [3.5768, 3.5768, 3.5768], [3.5768, 5.3652, 5.3652], [5.3652, 3.5768, 5.3652], [5.3652, 5.3652, 3.5768], [3.5768, 3.5768, 7.1536], [3.5768, 5.3652, 8.942], [5.3652, 3.5768, 8.942], [5.3652, 5.3652, 7.1536], [3.5768, 7.1536, 0.0], [3.5768, 8.942, 1.7884], [5.3652, 7.1536, 1.7884], [5.3652, 8.942, 0.0], [3.5768, 7.1536, 3.5768], [3.5768, 8.942, 5.3652], [5.3652, 7.1536, 5.3652], [5.3652, 8.942, 3.5768], [3.5768, 7.1536, 7.1536], [3.5768, 8.942, 8.942], [5.3652, 7.1536, 8.942], [5.3652, 8.942, 7.1536], [7.1536, 0.0, 0.0], [7.1536, 1.7884, 1.7884], [8.942, 0.0, 1.7884], [8.942, 1.7884, 0.0], [7.1536, 0.0, 3.5768], [7.1536, 1.7884, 5.3652], [8.942, 0.0, 5.3652], [8.942, 1.7884, 3.5768], [7.1536, 0.0, 7.1536], [7.1536, 1.7884, 8.942], [8.942, 0.0, 8.942], [8.942, 1.7884, 7.1536], [7.1536, 3.5768, 0.0], [7.1536, 5.3652, 1.7884], [8.942, 3.5768, 1.7884], [8.942, 5.3652, 0.0], [7.1536, 3.5768, 3.5768], [7.1536, 5.3652, 5.3652], [8.942, 3.5768, 5.3652], [8.942, 5.3652, 3.5768], [7.1536, 3.5768, 7.1536], [7.1536, 5.3652, 8.942], [8.942, 3.5768, 8.942], [8.942, 5.3652, 7.1536], [7.1536, 7.1536, 0.0], [7.1536, 8.942, 1.7884], [8.942, 7.1536, 1.7884], [8.942, 8.942, 0.0], [7.1536, 7.1536, 3.5768], [7.1536, 8.942, 5.3652], [8.942, 7.1536, 5.3652], [8.942, 8.942, 3.5768], [7.1536, 7.1536, 7.1536], [7.1536, 8.942, 8.942], [8.942, 7.1536, 8.942], [8.942, 8.942, 7.1536]]}, "relaxed_by_dft_angstrom": {"symbols": ["Cu", "Cu", "Cu", "Cu", "Cu", "Cu", "Cu", "Cu", "Cu", "Cu", "Cu", "Cu", "Cu", "Cu", "Cu", "Cu", "Cu", "Cu", "Cu", "Cu", "Cu", "Cu", "Cu", "Cu", "Cu", "Cu", "Cu", "Cu", "Cu", "Cu", "Cu", "Cu", "Cu", "Cu", "Cu", "Cu", "Cu", "Cu", "Cu", "Cu", "Cu", "Cu", "Cu", "Cu", "Cu", "Cu", "Cu", "Cu", "Cu", "Cu", "Cu", "Cu", "Cu", "Cu", "Cu", "Cu", "Cu", "Cu", "Cu", "Cu", "Cu", "Cu", "Cu", "Cu", "Cu", "Cu", "Cu", "Cu", "Cu", "Cu", "Cu", "Cu", "Cu", "Cu", "Cu", "Cu", "Cu", "Cu", "Cu", "Cu", "Cu", "Cu", "Cu", "Cu", "Cu", "Cu", "Cu", "Cu", "Cu", "Cu", "Cu", "Cu", "Cu", "Cu", "Cu", "Cu", "Cu", "Cu", "Cu", "Cu", "Cu", "Cu", "Cu", "Cu", "Cu", "Cu", "Cu", "Cu"], "cell": [[10.7304, 0.0, 0.0], [0.0, 10.7304, 0.0], [0.0, 0.0, 10.7304]], "positions": [[-0.0, -0.0, -0.0], [-0.0, 1.7884, 1.7884], [1.7884, -0.0, 1.7884], [1.7884, 1.7884, -0.0], [-0.0, -0.0, 3.5768], [-0.0, 1.7884, 5.3652], [1.7884, -0.0, 5.3652], [1.7884, 1.7884, 3.5768], [-0.0, -0.0, 7.1536], [-0.0, 1.7884, 8.942], [1.7884, -0.0, 8.942], [1.7884, 1.7884, 7.1536], [-0.0, 3.5768, -0.0], [-0.0, 5.3652, 1.7884], [1.7884, 3.5768, 1.7884], [1.7884, 5.3652, -0.0], [-0.0, 3.5768, 3.5768], [-0.0, 5.3652, 5.3652], [1.7884, 3.5768, 5.3652], [1.7884, 5.3652, 3.5768], [-0.0, 3.5768, 7.1536], [-0.0, 5.3652, 8.942], [1.7884, 3.5768, 8.942], [1.7884, 5.3652, 7.1536], [-0.0, 7.1536, -0.0], [-0.0, 8.942, 1.7884], [1.7884, 7.1536, 1.7884], [1.7884, 8.942, -0.0], [-0.0, 7.1536, 3.5768], [-0.0, 8.942, 5.3652], [1.7884, 7.1536, 5.3652], [1.7884, 8.942, 3.5768], [-0.0, 7.1536, 7.1536], [-0.0, 8.942, 8.942], [1.7884, 7.1536, 8.942], [1.7884, 8.942, 7.1536], [3.5768, -0.0, -0.0], [3.5768, 1.7884, 1.7884], [5.3652, -0.0, 1.7884], [5.3652, 1.7884, -0.0], [3.5768, -0.0, 3.5768], [3.5768, 1.7884, 5.3652], [5.3652, -0.0, 5.3652], [5.3652, 1.7884, 3.5768], [3.5768, -0.0, 7.1536], [3.5768, 1.7884, 8.942], [5.3652, -0.0, 8.942], [5.3652, 1.7884, 7.1536], [3.5768, 3.5768, -0.0], [3.5768, 5.3652, 1.7884], [5.3652, 3.5768, 1.7884], [5.3652, 5.3652, -0.0], [3.5768, 3.5768, 3.5768], [3.5768, 5.3652, 5.3652], [5.3652, 3.5768, 5.3652], [5.3652, 5.3652, 3.5768], [3.5768, 3.5768, 7.1536], [3.5768, 5.3652, 8.942], [5.3652, 3.5768, 8.942], [5.3652, 5.3652, 7.1536], [3.5768, 7.1536, -0.0], [3.5768, 8.942, 1.7884], [5.3652, 7.1536, 1.7884], [5.3652, 8.942, -0.0], [3.5768, 7.1536, 3.5768], [3.5768, 8.942, 5.3652], [5.3652, 7.1536, 5.3652], [5.3652, 8.942, 3.5768], [3.5768, 7.1536, 7.1536], [3.5768, 8.942, 8.942], [5.3652, 7.1536, 8.942], [5.3652, 8.942, 7.1536], [7.1536, -0.0, -0.0], [7.1536, 1.7884, 1.7884], [8.942, -0.0, 1.7884], [8.942, 1.7884, -0.0], [7.1536, -0.0, 3.5768], [7.1536, 1.7884, 5.3652], [8.942, -0.0, 5.3652], [8.942, 1.7884, 3.5768], [7.1536, -0.0, 7.1536], [7.1536, 1.7884, 8.942], [8.942, -0.0, 8.942], [8.942, 1.7884, 7.1536], [7.1536, 3.5768, -0.0], [7.1536, 5.3652, 1.7884], [8.942, 3.5768, 1.7884], [8.942, 5.3652, -0.0], [7.1536, 3.5768, 3.5768], [7.1536, 5.3652, 5.3652], [8.942, 3.5768, 5.3652], [8.942, 5.3652, 3.5768], [7.1536, 3.5768, 7.1536], [7.1536, 5.3652, 8.942], [8.942, 3.5768, 8.942], [8.942, 5.3652, 7.1536], [7.1536, 7.1536, -0.0], [7.1536, 8.942, 1.7884], [8.942, 7.1536, 1.7884], [8.942, 8.942, -0.0], [7.1536, 7.1536, 3.5768], [7.1536, 8.942, 5.3652], [8.942, 7.1536, 5.3652], [8.942, 8.942, 3.5768], [7.1536, 7.1536, 7.1536], [7.1536, 8.942, 8.942], [8.942, 7.1536, 8.942], [8.942, 8.942, 7.1536]]}}, {"cell": "grain with one H", "site": "interstitial, 6 neighbours at 1.83 Å and the next at 3.12", "energy_from_the_grain_eV": 0.0, "k_mesh": [6, 6, 6], "energy_eV": -716188.8574918628, "stress_GPa": [[-0.4053, 0.0, -0.0], [0.0, -0.4053, -0.0], [-0.0, -0.0, -0.4053]], "total_site_moment_bohr_magnetons": 0.0, "start_made_by": "relaxation in the learned potential PET-OMat", "start_angstrom": {"symbols": ["Cu", "Cu", "Cu", "Cu", "Cu", "Cu", "Cu", "Cu", "Cu", "Cu", "Cu", "Cu", "Cu", "Cu", "Cu", "Cu", "Cu", "Cu", "Cu", "Cu", "Cu", "Cu", "Cu", "Cu", "Cu", "Cu", "Cu", "Cu", "Cu", "Cu", "Cu", "Cu", "Cu", "Cu", "Cu", "Cu", "Cu", "Cu", "Cu", "Cu", "Cu", "Cu", "Cu", "Cu", "Cu", "Cu", "Cu", "Cu", "Cu", "Cu", "Cu", "Cu", "Cu", "Cu", "Cu", "Cu", "Cu", "Cu", "Cu", "Cu", "Cu", "Cu", "Cu", "Cu", "Cu", "Cu", "Cu", "Cu", "Cu", "Cu", "Cu", "Cu", "Cu", "Cu", "Cu", "Cu", "Cu", "Cu", "Cu", "Cu", "Cu", "Cu", "Cu", "Cu", "Cu", "Cu", "Cu", "Cu", "Cu", "Cu", "Cu", "Cu", "Cu", "Cu", "Cu", "Cu", "Cu", "Cu", "Cu", "Cu", "Cu", "Cu", "Cu", "Cu", "Cu", "Cu", "Cu", "Cu", "H"], "cell": [[10.7304, 0.0, 0.0], [0.0, 10.7304, 0.0], [0.0, 0.0, 10.7304]], "positions": [[-0.037214, 0.002831, 0.005463], [-0.010489, 1.803079, 1.805711], [1.789759, 0.002831, 1.832436], [1.789759, 1.829804, 0.005463], [-0.002736, 0.002831, 3.586045], [-0.000451, 1.793041, 5.370663], [1.789759, 0.002831, 5.370663], [1.789759, 1.795326, 3.586045], [-0.002736, 0.002831, 7.155282], [-0.010489, 1.803079, 8.935615], [1.789759, 0.002831, 8.90889], [1.789759, 1.795326, 7.155282], [-0.002736, 3.583413, 0.005463], [-0.000451, 5.368031, 1.795673], [1.789759, 3.583413, 1.797958], [1.789759, 5.368031, 0.005463], [-0.000555, 3.58358, 3.586212], [0.000586, 5.368031, 5.370663], [1.789759, 3.580705, 5.370663], [1.789759, 5.368031, 3.583337], [-0.000555, 3.58358, 7.155114], [-0.000451, 5.368031, 8.945654], [1.789759, 3.583413, 8.943369], [1.789759, 5.368031, 7.157989], [-0.002736, 7.152649, 0.005463], [-0.010489, 8.932983, 1.805711], [1.789759, 7.152649, 1.797958], [1.789759, 8.906258, 0.005463], [-0.000555, 7.152482, 3.586212], [-0.000451, 8.943021, 5.370663], [1.789759, 7.155357, 5.370663], [1.789759, 8.940736, 3.586045], [-0.000555, 7.152482, 7.155114], [-0.010489, 8.932983, 8.935615], [1.789759, 7.152649, 8.943369], [1.789759, 8.940736, 7.155282], [3.616732, 0.002831, 0.005463], [3.590007, 1.803079, 1.805711], [5.37034, 0.002831, 1.797958], [5.37034, 1.795326, 0.005463], [3.582254, 0.002831, 3.586045], [3.579969, 1.793041, 5.370663], [5.367633, 0.002831, 5.370663], [5.370508, 1.793145, 3.586212], [3.582254, 0.002831, 7.155282], [3.590007, 1.803079, 8.935615], [5.37034, 0.002831, 8.943369], [5.370508, 1.793145, 7.155114], [3.582254, 3.583413, 0.005463], [3.579969, 5.368031, 1.795673], [5.370508, 3.58358, 1.795777], [5.367633, 5.368031, 0.005463], [3.580073, 3.58358, 3.586212], [3.578932, 5.368031, 5.370663], [5.36803, 3.581102, 5.370663], [5.36803, 5.368031, 3.583735], [3.580073, 3.58358, 7.155114], [3.579969, 5.368031, 8.945654], [5.370508, 3.58358, 8.945549], [5.36803, 5.368031, 7.157592], [3.582254, 7.152649, 0.005463], [3.590007, 8.932983, 1.805711], [5.370508, 7.152482, 1.795777], [5.37034, 8.940736, 0.005463], [3.580073, 7.152482, 3.586212], [3.579969, 8.943021, 5.370663], [5.36803, 7.15496, 5.370663], [5.370508, 8.942917, 3.586212], [3.580073, 7.152482, 7.155114], [3.590007, 8.932983, 8.935615], [5.370508, 7.152482, 8.945549], [5.370508, 8.942917, 7.155114], [7.154959, 0.002831, 0.005463], [7.154959, 1.793041, 1.795673], [8.939577, 0.002831, 1.797958], [8.939577, 1.795326, 0.005463], [7.154959, 0.002831, 3.583337], [7.154959, 1.792004, 5.370663], [8.942285, 0.002831, 5.370663], [8.93941, 1.793145, 3.586212], [7.154959, 0.002831, 7.157989], [7.154959, 1.793041, 8.945654], [8.939577, 0.002831, 8.943369], [8.93941, 1.793145, 7.155114], [7.154959, 3.580705, 0.005463], [7.154959, 5.368031, 1.794636], [8.93941, 3.58358, 1.795777], [8.942285, 5.368031, 0.005463], [7.154959, 3.581102, 3.583735], [7.154959, 5.368031, 5.370663], [8.941888, 3.581102, 5.370663], [8.941888, 5.368031, 3.583735], [7.154959, 3.581102, 7.157592], [7.154959, 5.368031, 8.94669], [8.93941, 3.58358, 8.945549], [8.941888, 5.368031, 7.157592], [7.154959, 7.155357, 0.005463], [7.154959, 8.943021, 1.795673], [8.93941, 7.152482, 1.795777], [8.939577, 8.940736, 0.005463], [7.154959, 7.15496, 3.583735], [7.154959, 8.944058, 5.370663], [8.941888, 7.15496, 5.370663], [8.93941, 8.942917, 3.586212], [7.154959, 7.15496, 7.157592], [7.154959, 8.943021, 8.945654], [8.93941, 7.152482, 8.945549], [8.93941, 8.942917, 7.155114], [1.789759, 0.002831, 0.005463]]}, "relaxed_by_dft_angstrom": {"symbols": ["Cu", "Cu", "Cu", "Cu", "Cu", "Cu", "Cu", "Cu", "Cu", "Cu", "Cu", "Cu", "Cu", "Cu", "Cu", "Cu", "Cu", "Cu", "Cu", "Cu", "Cu", "Cu", "Cu", "Cu", "Cu", "Cu", "Cu", "Cu", "Cu", "Cu", "Cu", "Cu", "Cu", "Cu", "Cu", "Cu", "Cu", "Cu", "Cu", "Cu", "Cu", "Cu", "Cu", "Cu", "Cu", "Cu", "Cu", "Cu", "Cu", "Cu", "Cu", "Cu", "Cu", "Cu", "Cu", "Cu", "Cu", "Cu", "Cu", "Cu", "Cu", "Cu", "Cu", "Cu", "Cu", "Cu", "Cu", "Cu", "Cu", "Cu", "Cu", "Cu", "Cu", "Cu", "Cu", "Cu", "Cu", "Cu", "Cu", "Cu", "Cu", "Cu", "Cu", "Cu", "Cu", "Cu", "Cu", "Cu", "Cu", "Cu", "Cu", "Cu", "Cu", "Cu", "Cu", "Cu", "Cu", "Cu", "Cu", "Cu", "Cu", "Cu", "Cu", "Cu", "Cu", "Cu", "Cu", "Cu", "H"], "cell": [[10.7304, 0.0, 0.0], [0.0, 10.7304, 0.0], [0.0, 0.0, 10.7304]], "positions": [[-0.037214, 0.002831, 0.005463], [-0.010489, 1.803079, 1.805711], [1.789759, 0.002831, 1.832436], [1.789759, 1.829804, 0.005463], [-0.002736, 0.002831, 3.586045], [-0.000451, 1.793041, 5.370663], [1.789759, 0.002831, 5.370663], [1.789759, 1.795326, 3.586045], [-0.002736, 0.002831, 7.155281], [-0.010489, 1.803079, 8.935615], [1.789759, 0.002831, 8.90889], [1.789759, 1.795326, 7.155281], [-0.002736, 3.583413, 0.005463], [-0.000451, 5.368031, 1.795673], [1.789759, 3.583413, 1.797958], [1.789759, 5.368031, 0.005463], [-0.000555, 3.58358, 3.586212], [0.000586, 5.368031, 5.370663], [1.789759, 3.580705, 5.370663], [1.789759, 5.368031, 3.583337], [-0.000555, 3.58358, 7.155114], [-0.000451, 5.368031, 8.945653], [1.789759, 3.583413, 8.943368], [1.789759, 5.368031, 7.157989], [-0.002736, 7.152649, 0.005463], [-0.010489, 8.932983, 1.805711], [1.789759, 7.152649, 1.797958], [1.789759, 8.906258, 0.005463], [-0.000555, 7.152482, 3.586212], [-0.000451, 8.943021, 5.370663], [1.789759, 7.155357, 5.370663], [1.789759, 8.940736, 3.586045], [-0.000555, 7.152482, 7.155114], [-0.010489, 8.932983, 8.935615], [1.789759, 7.152649, 8.943368], [1.789759, 8.940736, 7.155281], [3.616732, 0.002831, 0.005463], [3.590007, 1.803079, 1.805711], [5.370341, 0.002831, 1.797958], [5.370341, 1.795326, 0.005463], [3.582254, 0.002831, 3.586045], [3.579969, 1.793041, 5.370663], [5.367633, 0.002831, 5.370663], [5.370508, 1.793145, 3.586212], [3.582254, 0.002831, 7.155281], [3.590007, 1.803079, 8.935615], [5.370341, 0.002831, 8.943368], [5.370508, 1.793145, 7.155114], [3.582254, 3.583413, 0.005463], [3.579969, 5.368031, 1.795673], [5.370508, 3.58358, 1.795777], [5.367633, 5.368031, 0.005463], [3.580073, 3.58358, 3.586212], [3.578932, 5.368031, 5.370663], [5.36803, 3.581102, 5.370663], [5.36803, 5.368031, 3.583734], [3.580073, 3.58358, 7.155114], [3.579969, 5.368031, 8.945653], [5.370508, 3.58358, 8.945549], [5.36803, 5.368031, 7.157592], [3.582254, 7.152649, 0.005463], [3.590007, 8.932983, 1.805711], [5.370508, 7.152482, 1.795777], [5.370341, 8.940736, 0.005463], [3.580073, 7.152482, 3.586212], [3.579969, 8.943021, 5.370663], [5.36803, 7.15496, 5.370663], [5.370508, 8.942917, 3.586212], [3.580073, 7.152482, 7.155114], [3.590007, 8.932983, 8.935615], [5.370508, 7.152482, 8.945549], [5.370508, 8.942917, 7.155114], [7.154959, 0.002831, 0.005463], [7.154959, 1.793041, 1.795673], [8.939577, 0.002831, 1.797958], [8.939577, 1.795326, 0.005463], [7.154959, 0.002831, 3.583337], [7.154959, 1.792004, 5.370663], [8.942285, 0.002831, 5.370663], [8.93941, 1.793145, 3.586212], [7.154959, 0.002831, 7.157989], [7.154959, 1.793041, 8.945653], [8.939577, 0.002831, 8.943368], [8.93941, 1.793145, 7.155114], [7.154959, 3.580705, 0.005463], [7.154959, 5.368031, 1.794636], [8.93941, 3.58358, 1.795777], [8.942285, 5.368031, 0.005463], [7.154959, 3.581102, 3.583734], [7.154959, 5.368031, 5.370663], [8.941888, 3.581102, 5.370663], [8.941888, 5.368031, 3.583734], [7.154959, 3.581102, 7.157592], [7.154959, 5.368031, 8.94669], [8.93941, 3.58358, 8.945549], [8.941888, 5.368031, 7.157592], [7.154959, 7.155357, 0.005463], [7.154959, 8.943021, 1.795673], [8.93941, 7.152482, 1.795777], [8.939577, 8.940736, 0.005463], [7.154959, 7.15496, 3.583734], [7.154959, 8.944058, 5.370663], [8.941888, 7.15496, 5.370663], [8.93941, 8.942917, 3.586212], [7.154959, 7.15496, 7.157592], [7.154959, 8.943021, 8.945653], [8.93941, 7.152482, 8.945549], [8.93941, 8.942917, 7.155114], [1.789759, 0.002831, 0.005463]]}}, {"cell": "grain with one H", "site": "interstitial, 4 neighbours at 1.64 Å and the next at 2.98", "energy_from_the_grain_eV": 0.203, "k_mesh": [6, 6, 6], "energy_eV": -716188.6509352318, "stress_GPa": [[-0.5709, -0.0, 0.0], [-0.0, -0.5709, 0.0], [0.0, 0.0, -0.5709]], "total_site_moment_bohr_magnetons": 0.0, "start_made_by": "relaxation in the learned potential PET-OMat", "start_angstrom": {"symbols": ["Cu", "Cu", "Cu", "Cu", "Cu", "Cu", "Cu", "Cu", "Cu", "Cu", "Cu", "Cu", "Cu", "Cu", "Cu", "Cu", "Cu", "Cu", "Cu", "Cu", "Cu", "Cu", "Cu", "Cu", "Cu", "Cu", "Cu", "Cu", "Cu", "Cu", "Cu", "Cu", "Cu", "Cu", "Cu", "Cu", "Cu", "Cu", "Cu", "Cu", "Cu", "Cu", "Cu", "Cu", "Cu", "Cu", "Cu", "Cu", "Cu", "Cu", "Cu", "Cu", "Cu", "Cu", "Cu", "Cu", "Cu", "Cu", "Cu", "Cu", "Cu", "Cu", "Cu", "Cu", "Cu", "Cu", "Cu", "Cu", "Cu", "Cu", "Cu", "Cu", "Cu", "Cu", "Cu", "Cu", "Cu", "Cu", "Cu", "Cu", "Cu", "Cu", "Cu", "Cu", "Cu", "Cu", "Cu", "Cu", "Cu", "Cu", "Cu", "Cu", "Cu", "Cu", "Cu", "Cu", "Cu", "Cu", "Cu", "Cu", "Cu", "Cu", "Cu", "Cu", "Cu", "Cu", "Cu", "Cu", "H"], "cell": [[10.7304, 0.0, 0.0], [0.0, 10.7304, 0.0], [0.0, 0.0, 10.7304]], "positions": [[-0.05076, -0.049287, -0.046655], [-0.05076, 1.843349, 1.845981], [1.841877, -0.049287, 1.845981], [1.841877, 1.843349, -0.046655], [-0.005097, -0.003625, 3.599171], [-0.000506, 1.793096, 5.373365], [1.791624, 0.000966, 5.373365], [1.796215, 1.797687, 3.599171], [-0.000506, 0.000966, 7.156362], [-0.005097, 1.797687, 8.930555], [1.796215, -0.003625, 8.930555], [1.791624, 1.793096, 7.156362], [-0.005097, 3.596539, -0.000993], [-0.000506, 5.370733, 1.795728], [1.796215, 3.596539, 1.800319], [1.791624, 5.370733, 0.003598], [-0.000538, 3.592427, 3.595059], [-0.000182, 5.370358, 5.37299], [1.79188, 3.584459, 5.375174], [1.79188, 5.372542, 3.587091], [-0.000762, 3.584459, 7.154553], [-0.000762, 5.372542, 8.942636], [1.791656, 3.592427, 8.934667], [1.7913, 5.370358, 7.156737], [-0.000506, 7.153729, 0.003598], [-0.005097, 8.927923, 1.800319], [1.791624, 7.153729, 1.795728], [1.796215, 8.927923, -0.000993], [-0.000762, 7.15192, 3.587091], [-0.000762, 8.940004, 5.375174], [1.7913, 7.154105, 5.37299], [1.791656, 8.932035, 3.595059], [-0.000182, 7.154105, 7.156737], [-0.000538, 8.932035, 8.934667], [1.79188, 7.15192, 8.942636], [1.79188, 8.940004, 7.154553], [3.595067, -0.003625, -0.000993], [3.595067, 1.797687, 1.800319], [5.36926, 0.000966, 1.795728], [5.36926, 1.793096, 0.003598], [3.590955, 0.000934, 3.595059], [3.582986, 1.793352, 5.375174], [5.368885, 0.00129, 5.37299], [5.371069, 1.793352, 3.587091], [3.582986, 0.00071, 7.154553], [3.590955, 1.793128, 8.934667], [5.371069, 0.00071, 8.942636], [5.368885, 1.792772, 7.156737], [3.590955, 3.592427, 0.003566], [3.582986, 5.372542, 1.795984], [5.371069, 3.584459, 1.795984], [5.368885, 5.370358, 0.003922], [3.581336, 3.582809, 3.585441], [3.580653, 5.369058, 5.37169], [5.367586, 3.582126, 5.37169], [5.367586, 5.369058, 3.584758], [3.582035, 3.583507, 7.155873], [3.582035, 5.371221, 8.943587], [5.369749, 3.583507, 8.943587], [5.367846, 5.369318, 7.157776], [3.582986, 7.15192, 0.003342], [3.590955, 8.932035, 1.79576], [5.368885, 7.154105, 1.795404], [5.371069, 8.940004, 0.003342], [3.582035, 7.153241, 3.586139], [3.582035, 8.940955, 5.373853], [5.367846, 7.155144, 5.37195], [5.369749, 8.940955, 3.586139], [3.580653, 7.155404, 7.158036], [3.581336, 8.941654, 8.944286], [5.367586, 7.155404, 8.944969], [5.367586, 8.942337, 7.158036], [7.152257, 0.000966, 0.003598], [7.152257, 1.793096, 1.795728], [8.926451, -0.003625, 1.800319], [8.926451, 1.797687, -0.000993], [7.150448, 0.00071, 3.587091], [7.152632, 1.792772, 5.37299], [8.938531, 0.00071, 5.375174], [8.930563, 1.793128, 3.595059], [7.152632, 0.00129, 7.156737], [7.150448, 1.793352, 8.942636], [8.930563, 0.000934, 8.934667], [8.938531, 1.793352, 7.154553], [7.150448, 3.584459, 0.003342], [7.152632, 5.370358, 1.795404], [8.930563, 3.592427, 1.79576], [8.938531, 5.372542, 0.003342], [7.151769, 3.583507, 3.586139], [7.153672, 5.369318, 5.37195], [8.939483, 3.583507, 5.373853], [8.939483, 5.371221, 3.586139], [7.153932, 3.582126, 7.158036], [7.153932, 5.369058, 8.944969], [8.940181, 3.582809, 8.944286], [8.940864, 5.369058, 7.158036], [7.152632, 7.154105, 0.003922], [7.150448, 8.940004, 1.795984], [8.938531, 7.15192, 1.795984], [8.930563, 8.932035, 0.003566], [7.153932, 7.155404, 3.584758], [7.153932, 8.942337, 5.37169], [8.940864, 7.155404, 5.37169], [8.940181, 8.941654, 3.585441], [7.153672, 7.155144, 7.157776], [7.151769, 8.940955, 8.943587], [8.939483, 7.153241, 8.943587], [8.939483, 8.940955, 7.155873], [0.895559, 0.897031, 0.899663]]}, "relaxed_by_dft_angstrom": {"symbols": ["Cu", "Cu", "Cu", "Cu", "Cu", "Cu", "Cu", "Cu", "Cu", "Cu", "Cu", "Cu", "Cu", "Cu", "Cu", "Cu", "Cu", "Cu", "Cu", "Cu", "Cu", "Cu", "Cu", "Cu", "Cu", "Cu", "Cu", "Cu", "Cu", "Cu", "Cu", "Cu", "Cu", "Cu", "Cu", "Cu", "Cu", "Cu", "Cu", "Cu", "Cu", "Cu", "Cu", "Cu", "Cu", "Cu", "Cu", "Cu", "Cu", "Cu", "Cu", "Cu", "Cu", "Cu", "Cu", "Cu", "Cu", "Cu", "Cu", "Cu", "Cu", "Cu", "Cu", "Cu", "Cu", "Cu", "Cu", "Cu", "Cu", "Cu", "Cu", "Cu", "Cu", "Cu", "Cu", "Cu", "Cu", "Cu", "Cu", "Cu", "Cu", "Cu", "Cu", "Cu", "Cu", "Cu", "Cu", "Cu", "Cu", "Cu", "Cu", "Cu", "Cu", "Cu", "Cu", "Cu", "Cu", "Cu", "Cu", "Cu", "Cu", "Cu", "Cu", "Cu", "Cu", "Cu", "Cu", "Cu", "H"], "cell": [[10.7304, 0.0, 0.0], [0.0, 10.7304, 0.0], [0.0, 0.0, 10.7304]], "positions": [[-0.050759, -0.049287, -0.046655], [-0.050759, 1.843349, 1.845981], [1.841877, -0.049287, 1.845981], [1.841877, 1.843349, -0.046655], [-0.005097, -0.003625, 3.599171], [-0.000506, 1.793096, 5.373365], [1.791624, 0.000966, 5.373365], [1.796215, 1.797687, 3.599171], [-0.000506, 0.000966, 7.156361], [-0.005097, 1.797687, 8.930555], [1.796215, -0.003625, 8.930555], [1.791624, 1.793096, 7.156361], [-0.005097, 3.596539, -0.000993], [-0.000506, 5.370733, 1.795728], [1.796215, 3.596539, 1.800319], [1.791624, 5.370733, 0.003598], [-0.000538, 3.592427, 3.595059], [-0.000182, 5.370358, 5.37299], [1.79188, 3.584459, 5.375174], [1.79188, 5.372542, 3.587091], [-0.000762, 3.584459, 7.154552], [-0.000762, 5.372542, 8.942636], [1.791656, 3.592427, 8.934667], [1.7913, 5.370358, 7.156737], [-0.000506, 7.153729, 0.003598], [-0.005097, 8.927923, 1.800319], [1.791624, 7.153729, 1.795728], [1.796215, 8.927923, -0.000993], [-0.000762, 7.15192, 3.587091], [-0.000762, 8.940004, 5.375174], [1.7913, 7.154105, 5.37299], [1.791656, 8.932035, 3.595059], [-0.000182, 7.154105, 7.156737], [-0.000538, 8.932035, 8.934667], [1.79188, 7.15192, 8.942636], [1.79188, 8.940004, 7.154552], [3.595067, -0.003625, -0.000993], [3.595067, 1.797687, 1.800319], [5.36926, 0.000966, 1.795728], [5.36926, 1.793096, 0.003598], [3.590955, 0.000934, 3.595059], [3.582986, 1.793352, 5.375174], [5.368885, 0.00129, 5.37299], [5.371069, 1.793352, 3.587091], [3.582986, 0.00071, 7.154552], [3.590955, 1.793128, 8.934667], [5.371069, 0.00071, 8.942636], [5.368885, 1.792772, 7.156737], [3.590955, 3.592427, 0.003566], [3.582986, 5.372542, 1.795984], [5.371069, 3.584459, 1.795984], [5.368885, 5.370358, 0.003922], [3.581336, 3.582809, 3.585441], [3.580653, 5.369058, 5.37169], [5.367586, 3.582126, 5.37169], [5.367586, 5.369058, 3.584758], [3.582035, 3.583507, 7.155873], [3.582035, 5.371221, 8.943587], [5.369749, 3.583507, 8.943587], [5.367846, 5.369318, 7.157776], [3.582986, 7.15192, 0.003342], [3.590955, 8.932035, 1.79576], [5.368885, 7.154105, 1.795404], [5.371069, 8.940004, 0.003342], [3.582035, 7.153241, 3.586139], [3.582035, 8.940955, 5.373853], [5.367846, 7.155144, 5.37195], [5.369749, 8.940955, 3.586139], [3.580653, 7.155404, 7.158036], [3.581336, 8.941654, 8.944286], [5.367586, 7.155404, 8.944969], [5.367586, 8.942337, 7.158036], [7.152257, 0.000966, 0.003598], [7.152257, 1.793096, 1.795728], [8.926451, -0.003625, 1.800319], [8.926451, 1.797687, -0.000993], [7.150448, 0.00071, 3.587091], [7.152632, 1.792772, 5.37299], [8.938531, 0.00071, 5.375174], [8.930563, 1.793128, 3.595059], [7.152632, 0.00129, 7.156737], [7.150448, 1.793352, 8.942636], [8.930563, 0.000934, 8.934667], [8.938531, 1.793352, 7.154552], [7.150448, 3.584459, 0.003342], [7.152632, 5.370358, 1.795404], [8.930563, 3.592427, 1.79576], [8.938531, 5.372542, 0.003342], [7.151769, 3.583507, 3.586139], [7.153672, 5.369318, 5.37195], [8.939483, 3.583507, 5.373853], [8.939483, 5.371221, 3.586139], [7.153932, 3.582126, 7.158036], [7.153932, 5.369058, 8.944969], [8.940181, 3.582809, 8.944286], [8.940864, 5.369058, 7.158036], [7.152632, 7.154105, 0.003922], [7.150448, 8.940004, 1.795984], [8.938531, 7.15192, 1.795984], [8.930563, 8.932035, 0.003566], [7.153932, 7.155404, 3.584758], [7.153932, 8.942337, 5.37169], [8.940864, 7.155404, 5.37169], [8.940181, 8.941654, 3.585441], [7.153672, 7.155144, 7.157776], [7.151769, 8.940955, 8.943587], [8.939483, 7.153241, 8.943587], [8.939483, 8.940955, 7.155873], [0.895559, 0.897031, 0.899663]]}}, {"cell": "clean Σ5(210) tilt boundary", "dft_version": "0.2.0", "k_mesh": [5, 4, 2], "energy_eV": -583541.2245810655, "stress_GPa": [[1.6863, 0.0022, -0.0422], [0.0022, 2.2322, -0.0148], [-0.0422, -0.0148, 0.4077]], "total_site_moment_bohr_magnetons": 0.0, "start_made_by": "relaxation in the learned potential PET-OMat", "start_angstrom": {"symbols": ["Cu", "Cu", "Cu", "Cu", "Cu", "Cu", "Cu", "Cu", "Cu", "Cu", "Cu", "Cu", "Cu", "Cu", "Cu", "Cu", "Cu", "Cu", "Cu", "Cu", "Cu", "Cu", "Cu", "Cu", "Cu", "Cu", "Cu", "Cu", "Cu", "Cu", "Cu", "Cu", "Cu", "Cu", "Cu", "Cu", "Cu", "Cu", "Cu", "Cu", "Cu", "Cu", "Cu", "Cu", "Cu", "Cu", "Cu", "Cu", "Cu", "Cu", "Cu", "Cu", "Cu", "Cu", "Cu", "Cu", "Cu", "Cu", "Cu", "Cu", "Cu", "Cu", "Cu", "Cu", "Cu", "Cu", "Cu", "Cu", "Cu", "Cu", "Cu", "Cu", "Cu", "Cu", "Cu", "Cu", "Cu", "Cu", "Cu", "Cu", "Cu", "Cu", "Cu", "Cu", "Cu", "Cu", "Cu", "Cu"], "cell": [[7.1536, 0.0, 0.0], [0.0, 7.997968, -0.0], [1.758593, 0.866447, 18.300013]], "positions": [[3.562939, 0.94351, 14.136372], [5.345896, 2.512504, 15.267033], [3.558247, 4.099285, 15.811182], [3.557075, 1.659672, 16.693875], [5.344671, 3.305756, 17.542357], [7.162472, 0.019972, 0.011272], [1.796867, 1.599619, 0.7802], [3.584463, 3.245703, 1.628682], [3.583291, 0.806091, 2.511375], [1.795642, 2.392871, 3.055524], [1.790199, 7.960849, 4.186185], [5.35631, 2.478692, 12.999108], [3.5673, 4.066663, 12.468196], [3.568505, 1.630725, 11.571535], [5.35801, 3.269943, 10.727348], [1.781552, 0.850951, 9.980081], [3.570769, 2.452688, 9.161279], [5.359986, 4.054424, 8.342476], [1.783528, 1.635432, 7.595209], [3.573033, 3.27465, 6.751022], [3.574239, 0.838712, 5.854361], [1.785228, 2.426683, 5.32345], [5.351339, 4.942494, 14.136372], [7.134296, 6.511488, 15.267033], [5.346647, 8.098268, 15.811182], [5.345475, 5.658656, 16.693875], [7.133071, 7.30474, 17.542357], [1.797272, 4.018956, 0.011272], [3.585267, 5.598603, 0.7802], [5.372863, 7.244687, 1.628682], [5.371691, 4.805074, 2.511375], [3.584042, 6.391855, 3.055524], [3.578599, 3.961865, 4.186185], [7.14471, 6.477676, 12.999108], [5.3557, 8.065647, 12.468196], [5.356905, 5.629709, 11.571535], [7.14641, 7.268927, 10.727348], [3.569952, 4.849935, 9.980081], [5.359169, 6.451671, 9.161279], [7.148386, 8.053408, 8.342476], [3.571928, 5.634416, 7.595209], [5.361433, 7.273634, 6.751022], [5.362639, 4.837696, 5.854361], [3.573628, 6.425667, 5.32345], [7.139739, 0.94351, 14.136372], [1.769096, 2.512504, 15.267033], [7.135047, 4.099285, 15.811182], [7.133875, 1.659672, 16.693875], [1.767871, 3.305756, 17.542357], [3.585672, 0.019972, 0.011272], [5.373667, 1.599619, 0.7802], [7.161263, 3.245703, 1.628682], [7.160091, 0.806091, 2.511375], [5.372442, 2.392871, 3.055524], [5.366999, 7.960849, 4.186185], [1.77951, 2.478692, 12.999108], [7.1441, 4.066663, 12.468196], [7.145305, 1.630725, 11.571535], [1.78121, 3.269943, 10.727348], [5.358352, 0.850951, 9.980081], [7.147569, 2.452688, 9.161279], [1.783186, 4.054424, 8.342476], [5.360328, 1.635432, 7.595209], [7.149833, 3.27465, 6.751022], [7.151039, 0.838712, 5.854361], [5.362028, 2.426683, 5.32345], [1.774539, 4.942494, 14.136372], [3.557496, 6.511488, 15.267033], [1.769847, 8.098268, 15.811182], [1.768675, 5.658656, 16.693875], [3.556271, 7.30474, 17.542357], [5.374072, 4.018956, 0.011272], [7.162067, 5.598603, 0.7802], [1.796063, 7.244687, 1.628682], [1.794891, 4.805074, 2.511375], [7.160842, 6.391855, 3.055524], [7.155399, 3.961865, 4.186185], [3.56791, 6.477676, 12.999108], [1.7789, 8.065647, 12.468196], [1.780105, 5.629709, 11.571535], [3.56961, 7.268927, 10.727348], [7.146752, 4.849935, 9.980081], [1.782369, 6.451671, 9.161279], [3.571586, 8.053408, 8.342476], [7.148728, 5.634416, 7.595209], [1.784633, 7.273634, 6.751022], [1.785839, 4.837696, 5.854361], [7.150428, 6.425667, 5.32345]]}, "relaxed_by_dft_angstrom": {"symbols": ["Cu", "Cu", "Cu", "Cu", "Cu", "Cu", "Cu", "Cu", "Cu", "Cu", "Cu", "Cu", "Cu", "Cu", "Cu", "Cu", "Cu", "Cu", "Cu", "Cu", "Cu", "Cu", "Cu", "Cu", "Cu", "Cu", "Cu", "Cu", "Cu", "Cu", "Cu", "Cu", "Cu", "Cu", "Cu", "Cu", "Cu", "Cu", "Cu", "Cu", "Cu", "Cu", "Cu", "Cu", "Cu", "Cu", "Cu", "Cu", "Cu", "Cu", "Cu", "Cu", "Cu", "Cu", "Cu", "Cu", "Cu", "Cu", "Cu", "Cu", "Cu", "Cu", "Cu", "Cu", "Cu", "Cu", "Cu", "Cu", "Cu", "Cu", "Cu", "Cu", "Cu", "Cu", "Cu", "Cu", "Cu", "Cu", "Cu", "Cu", "Cu", "Cu", "Cu", "Cu", "Cu", "Cu", "Cu", "Cu"], "cell": [[7.1536, 0.0, 0.0], [0.0, 7.997968, 0.0], [1.758593, 0.866447, 18.300013]], "positions": [[3.562939, 0.94351, 14.136372], [5.345896, 2.512504, 15.267033], [3.558247, 4.099284, 15.811182], [3.557075, 1.659672, 16.693875], [5.344671, 3.305756, 17.542357], [7.162473, 0.019972, 0.011272], [1.796867, 1.599619, 0.7802], [3.584463, 3.245703, 1.628682], [3.583291, 0.806091, 2.511375], [1.795642, 2.392871, 3.055524], [1.790199, 7.960849, 4.186185], [5.35631, 2.478692, 12.999108], [3.5673, 4.066663, 12.468196], [3.568505, 1.630725, 11.571535], [5.35801, 3.269943, 10.727348], [1.781552, 0.850951, 9.980081], [3.570769, 2.452687, 9.161279], [5.359986, 4.054424, 8.342476], [1.783528, 1.635432, 7.595209], [3.573033, 3.27465, 6.751022], [3.574239, 0.838712, 5.854361], [1.785228, 2.426683, 5.32345], [5.351339, 4.942494, 14.136372], [7.134296, 6.511488, 15.267033], [5.346647, 8.098268, 15.811182], [5.345475, 5.658656, 16.693875], [7.133071, 7.30474, 17.542357], [1.797273, 4.018956, 0.011272], [3.585267, 5.598603, 0.7802], [5.372863, 7.244687, 1.628682], [5.371691, 4.805075, 2.511375], [3.584042, 6.391855, 3.055524], [3.578599, 3.961865, 4.186185], [7.14471, 6.477676, 12.999108], [5.3557, 8.065647, 12.468196], [5.356905, 5.629709, 11.571535], [7.14641, 7.268927, 10.727348], [3.569952, 4.849935, 9.980081], [5.359169, 6.451672, 9.161279], [7.148386, 8.053408, 8.342476], [3.571928, 5.634416, 7.595209], [5.361433, 7.273634, 6.751022], [5.362639, 4.837696, 5.854361], [3.573628, 6.425667, 5.32345], [7.139739, 0.94351, 14.136372], [1.769096, 2.512504, 15.267033], [7.135047, 4.099284, 15.811182], [7.133875, 1.659672, 16.693875], [1.767871, 3.305756, 17.542357], [3.585673, 0.019972, 0.011272], [5.373667, 1.599619, 0.7802], [7.161263, 3.245703, 1.628682], [7.160091, 0.806091, 2.511375], [5.372442, 2.392871, 3.055524], [5.366999, 7.960849, 4.186185], [1.77951, 2.478692, 12.999108], [7.1441, 4.066663, 12.468196], [7.145305, 1.630725, 11.571535], [1.78121, 3.269943, 10.727348], [5.358352, 0.850951, 9.980081], [7.147569, 2.452687, 9.161279], [1.783186, 4.054424, 8.342476], [5.360328, 1.635432, 7.595209], [7.149833, 3.27465, 6.751022], [7.151039, 0.838712, 5.854361], [5.362028, 2.426683, 5.32345], [1.774539, 4.942494, 14.136372], [3.557496, 6.511488, 15.267033], [1.769847, 8.098268, 15.811182], [1.768675, 5.658656, 16.693875], [3.556271, 7.30474, 17.542357], [5.374073, 4.018956, 0.011272], [7.162067, 5.598603, 0.7802], [1.796063, 7.244687, 1.628682], [1.794891, 4.805075, 2.511375], [7.160842, 6.391855, 3.055524], [7.155399, 3.961865, 4.186185], [3.56791, 6.477676, 12.999108], [1.7789, 8.065647, 12.468196], [1.780105, 5.629709, 11.571535], [3.56961, 7.268927, 10.727348], [7.146752, 4.849935, 9.980081], [1.782369, 6.451672, 9.161279], [3.571586, 8.053408, 8.342476], [7.148728, 5.634416, 7.595209], [1.784633, 7.273634, 6.751022], [1.785839, 4.837696, 5.854361], [7.150428, 6.425667, 5.32345]]}}, {"cell": "Σ5(210) tilt boundary with one H", "site": "interstitial, 5 neighbours at 1.73–2.04 Å and the next at 2.79", "energy_from_the_grain_eV": -0.298, "k_mesh": [5, 4, 2], "energy_eV": -583557.0127232119, "stress_GPa": [[1.4417, 0.0401, -0.0639], [0.0401, 1.8241, -0.0133], [-0.0639, -0.0133, 0.036]], "total_site_moment_bohr_magnetons": 0.0, "start_made_by": "relaxation in the learned potential PET-OMat", "start_angstrom": {"symbols": ["Cu", "Cu", "Cu", "Cu", "Cu", "Cu", "Cu", "Cu", "Cu", "Cu", "Cu", "Cu", "Cu", "Cu", "Cu", "Cu", "Cu", "Cu", "Cu", "Cu", "Cu", "Cu", "Cu", "Cu", "Cu", "Cu", "Cu", "Cu", "Cu", "Cu", "Cu", "Cu", "Cu", "Cu", "Cu", "Cu", "Cu", "Cu", "Cu", "Cu", "Cu", "Cu", "Cu", "Cu", "Cu", "Cu", "Cu", "Cu", "Cu", "Cu", "Cu", "Cu", "Cu", "Cu", "Cu", "Cu", "Cu", "Cu", "Cu", "Cu", "Cu", "Cu", "Cu", "Cu", "Cu", "Cu", "Cu", "Cu", "Cu", "Cu", "Cu", "Cu", "Cu", "Cu", "Cu", "Cu", "Cu", "Cu", "Cu", "Cu", "Cu", "Cu", "Cu", "Cu", "Cu", "Cu", "Cu", "Cu", "H"], "cell": [[7.1536, 0.0, 0.0], [0.0, 7.997968, 0.0], [1.758593, 0.866447, 18.300013]], "positions": [[3.602272, 0.896045, 14.14118], [5.37754, 2.504837, 15.276177], [3.577297, 4.104142, 15.821063], [3.572851, 1.65672, 16.706394], [5.346936, 3.306453, 17.55218], [7.173663, 0.020382, 0.023643], [1.804609, 1.601392, 0.792509], [3.590898, 3.24887, 1.638428], [3.59195, 0.811195, 2.526027], [1.803646, 2.397638, 3.064205], [1.797089, 7.958762, 4.193508], [5.384719, 2.461006, 13.002024], [3.58116, 4.061528, 12.476212], [3.583137, 1.615802, 11.568813], [5.357868, 3.258993, 10.730798], [1.791081, 0.839813, 9.98156], [3.576939, 2.443445, 9.16054], [5.365231, 4.04579, 8.345609], [1.789526, 1.628302, 7.600013], [3.579865, 3.267651, 6.753463], [3.581149, 0.832186, 5.857596], [1.791714, 2.419277, 5.330129], [5.393419, 4.943991, 14.143833], [7.144208, 6.513535, 15.275926], [5.364759, 8.099113, 15.83786], [5.349828, 5.664052, 16.70929], [7.140564, 7.304525, 17.556318], [1.804474, 4.020377, 0.020536], [3.592869, 5.600691, 0.793678], [5.382826, 7.248913, 1.639459], [5.379791, 4.810818, 2.527215], [3.592554, 6.398104, 3.063513], [3.586082, 3.959424, 4.193595], [7.149169, 6.472158, 13.000689], [5.372133, 8.057883, 12.453227], [5.358352, 5.622295, 11.569431], [7.150958, 7.256979, 10.724511], [3.5746, 4.838706, 9.985081], [5.365047, 6.44191, 9.160232], [7.15647, 8.045778, 8.343326], [3.578436, 5.625897, 7.59928], [5.368203, 7.266608, 6.754837], [5.369697, 4.830892, 5.859063], [3.581224, 6.418194, 5.329586], [7.142407, 0.925851, 14.143082], [1.764527, 2.502914, 15.282105], [7.131942, 4.107583, 15.85995], [7.152571, 1.65743, 16.713334], [1.778402, 3.309283, 17.556804], [3.59717, 0.023056, 0.028479], [5.380738, 1.603544, 0.791022], [7.170796, 3.250723, 1.640164], [7.16757, 0.811541, 2.52094], [5.380705, 2.398924, 3.062263], [5.375927, 7.959103, 4.193786], [1.77479, 2.451003, 12.99375], [7.139437, 4.064141, 12.437368], [7.160705, 1.617611, 11.563629], [1.78863, 3.26153, 10.724306], [5.368019, 0.841735, 9.975514], [7.152216, 2.445151, 9.162285], [1.790282, 4.046955, 8.343098], [5.367073, 1.627688, 7.596289], [7.15613, 3.267692, 6.754931], [7.157668, 0.832339, 5.858674], [5.369176, 2.420395, 5.32815], [1.74366, 5.003437, 14.146439], [3.575812, 6.52114, 15.277046], [1.781662, 8.097763, 15.820317], [1.779039, 5.670016, 16.713047], [3.565779, 7.307874, 17.557797], [5.381841, 4.022599, 0.032183], [7.171168, 5.601814, 0.793834], [1.805377, 7.249454, 1.639887], [1.803618, 4.809798, 2.523903], [7.170305, 6.39756, 3.064002], [7.163924, 3.959894, 4.194355], [3.585867, 6.480959, 13.002202], [1.787879, 8.052071, 12.471495], [1.787837, 5.631572, 11.565121], [3.577406, 7.259085, 10.723826], [7.152593, 4.841255, 9.975434], [1.789206, 6.443929, 9.159635], [3.578894, 8.045843, 8.343017], [7.155487, 5.626659, 7.596928], [1.792006, 7.26722, 6.752588], [1.792659, 4.831194, 5.858013], [7.156879, 6.419133, 5.32939], [2.629372, 3.512436, 14.110455]]}, "relaxed_by_dft_angstrom": {"symbols": ["Cu", "Cu", "Cu", "Cu", "Cu", "Cu", "Cu", "Cu", "Cu", "Cu", "Cu", "Cu", "Cu", "Cu", "Cu", "Cu", "Cu", "Cu", "Cu", "Cu", "Cu", "Cu", "Cu", "Cu", "Cu", "Cu", "Cu", "Cu", "Cu", "Cu", "Cu", "Cu", "Cu", "Cu", "Cu", "Cu", "Cu", "Cu", "Cu", "Cu", "Cu", "Cu", "Cu", "Cu", "Cu", "Cu", "Cu", "Cu", "Cu", "Cu", "Cu", "Cu", "Cu", "Cu", "Cu", "Cu", "Cu", "Cu", "Cu", "Cu", "Cu", "Cu", "Cu", "Cu", "Cu", "Cu", "Cu", "Cu", "Cu", "Cu", "Cu", "Cu", "Cu", "Cu", "Cu", "Cu", "Cu", "Cu", "Cu", "Cu", "Cu", "Cu", "Cu", "Cu", "Cu", "Cu", "Cu", "Cu", "H"], "cell": [[7.1536, 0.0, 0.0], [0.0, 7.997968, 0.0], [1.758593, 0.866447, 18.300013]], "positions": [[3.602272, 0.896045, 14.14118], [5.37754, 2.504837, 15.276177], [3.577297, 4.104142, 15.821063], [3.572851, 1.65672, 16.706394], [5.346936, 3.306453, 17.55218], [7.173663, 0.020382, 0.023643], [1.804609, 1.601392, 0.792509], [3.590898, 3.24887, 1.638428], [3.59195, 0.811195, 2.526027], [1.803646, 2.397638, 3.064205], [1.797089, 7.958762, 4.193508], [5.384719, 2.461006, 13.002024], [3.58116, 4.061528, 12.476212], [3.583137, 1.615802, 11.568813], [5.357868, 3.258993, 10.730798], [1.791081, 0.839813, 9.98156], [3.576939, 2.443445, 9.16054], [5.365231, 4.04579, 8.345609], [1.789526, 1.628302, 7.600013], [3.579865, 3.267651, 6.753463], [3.581149, 0.832186, 5.857596], [1.791714, 2.419277, 5.330129], [5.393419, 4.943991, 14.143833], [7.144208, 6.513535, 15.275926], [5.364759, 8.099113, 15.83786], [5.349828, 5.664052, 16.70929], [7.140564, 7.304525, 17.556318], [1.804474, 4.020377, 0.020536], [3.592869, 5.600691, 0.793678], [5.382826, 7.248913, 1.639459], [5.379791, 4.810818, 2.527215], [3.592554, 6.398104, 3.063513], [3.586082, 3.959424, 4.193595], [7.149169, 6.472158, 13.000689], [5.372133, 8.057883, 12.453227], [5.358352, 5.622295, 11.569431], [7.150958, 7.256979, 10.724511], [3.5746, 4.838706, 9.985081], [5.365047, 6.44191, 9.160232], [7.15647, 8.045778, 8.343326], [3.578436, 5.625897, 7.59928], [5.368203, 7.266608, 6.754837], [5.369697, 4.830892, 5.859063], [3.581224, 6.418194, 5.329586], [7.142407, 0.925851, 14.143082], [1.764527, 2.502914, 15.282105], [7.131942, 4.107583, 15.85995], [7.152571, 1.65743, 16.713334], [1.778402, 3.309283, 17.556804], [3.59717, 0.023056, 0.028479], [5.380738, 1.603544, 0.791022], [7.170796, 3.250723, 1.640164], [7.16757, 0.811541, 2.52094], [5.380705, 2.398924, 3.062263], [5.375927, 7.959103, 4.193786], [1.77479, 2.451003, 12.99375], [7.139437, 4.064141, 12.437368], [7.160705, 1.617611, 11.563629], [1.78863, 3.26153, 10.724306], [5.368019, 0.841735, 9.975514], [7.152216, 2.445151, 9.162285], [1.790282, 4.046955, 8.343098], [5.367073, 1.627688, 7.596289], [7.15613, 3.267692, 6.754931], [7.157668, 0.832339, 5.858674], [5.369176, 2.420395, 5.32815], [1.74366, 5.003437, 14.146439], [3.575812, 6.52114, 15.277046], [1.781662, 8.097763, 15.820317], [1.779039, 5.670016, 16.713047], [3.565779, 7.307874, 17.557797], [5.381841, 4.022599, 0.032183], [7.171168, 5.601814, 0.793834], [1.805377, 7.249454, 1.639887], [1.803618, 4.809798, 2.523903], [7.170305, 6.39756, 3.064002], [7.163924, 3.959894, 4.194355], [3.585867, 6.480959, 13.002202], [1.787879, 8.052071, 12.471495], [1.787837, 5.631572, 11.565121], [3.577406, 7.259085, 10.723826], [7.152593, 4.841255, 9.975434], [1.789206, 6.443929, 9.159635], [3.578894, 8.045843, 8.343017], [7.155487, 5.626659, 7.596928], [1.792006, 7.26722, 6.752588], [1.792659, 4.831194, 5.858013], [7.156879, 6.419133, 5.32939], [2.629372, 3.512436, 14.110455]]}}, {"cell": "Σ5(210) tilt boundary with one H", "site": "interstitial, 6 neighbours at 1.82–2.01 Å and the next at 3.19", "energy_from_the_grain_eV": -0.295, "k_mesh": [5, 4, 2], "energy_eV": -583557.007299056, "stress_GPa": [[1.4355, 0.0046, -0.0592], [0.0046, 1.8459, 0.0162], [-0.0592, 0.0162, -0.1262]], "total_site_moment_bohr_magnetons": 0.0, "start_made_by": "relaxation in the learned potential PET-OMat", "start_angstrom": {"symbols": ["Cu", "Cu", "Cu", "Cu", "Cu", "Cu", "Cu", "Cu", "Cu", "Cu", "Cu", "Cu", "Cu", "Cu", "Cu", "Cu", "Cu", "Cu", "Cu", "Cu", "Cu", "Cu", "Cu", "Cu", "Cu", "Cu", "Cu", "Cu", "Cu", "Cu", "Cu", "Cu", "Cu", "Cu", "Cu", "Cu", "Cu", "Cu", "Cu", "Cu", "Cu", "Cu", "Cu", "Cu", "Cu", "Cu", "Cu", "Cu", "Cu", "Cu", "Cu", "Cu", "Cu", "Cu", "Cu", "Cu", "Cu", "Cu", "Cu", "Cu", "Cu", "Cu", "Cu", "Cu", "Cu", "Cu", "Cu", "Cu", "Cu", "Cu", "Cu", "Cu", "Cu", "Cu", "Cu", "Cu", "Cu", "Cu", "Cu", "Cu", "Cu", "Cu", "Cu", "Cu", "Cu", "Cu", "Cu", "Cu", "H"], "cell": [[7.1536, 0.0, 0.0], [0.0, 7.997968, 0.0], [1.758593, 0.866447, 18.300013]], "positions": [[3.614368, 0.919608, 14.140768], [5.346694, 2.502902, 15.276239], [3.560534, 4.08783, 15.82588], [3.568193, 1.659349, 16.726658], [5.344936, 3.301288, 17.55835], [7.162722, 0.017505, 0.025029], [1.796916, 1.598013, 0.799062], [3.584281, 3.244077, 1.641132], [3.583134, 0.805675, 2.52861], [1.794342, 2.393898, 3.066589], [1.789381, 7.961642, 4.194022], [5.355947, 2.481221, 13.00116], [3.569531, 4.067145, 12.462967], [3.578998, 1.64024, 11.549936], [5.357744, 3.274982, 10.722468], [1.781447, 0.856956, 9.97829], [3.571291, 2.459993, 9.153489], [5.359909, 4.060919, 8.340374], [1.783546, 1.640374, 7.5972], [3.573275, 3.282517, 6.750841], [3.574167, 0.844802, 5.855495], [1.785285, 2.433081, 5.330765], [5.351756, 4.927378, 14.142828], [7.124515, 6.492541, 15.277103], [5.34641, 8.089111, 15.839005], [5.345805, 5.644796, 16.711347], [7.132147, 7.299034, 17.551366], [1.79617, 4.014451, 0.025073], [3.585355, 5.595239, 0.789576], [5.375054, 7.241411, 1.640634], [5.371165, 4.804558, 2.521131], [3.583592, 6.390873, 3.062844], [3.578006, 3.963916, 4.192269], [7.134967, 6.470154, 13.004252], [5.355393, 8.067055, 12.451279], [5.356945, 5.625988, 11.567645], [7.145369, 7.271254, 10.731977], [3.56846, 4.854427, 9.978193], [5.358938, 6.456253, 9.164686], [7.150057, 8.057417, 8.343632], [3.572389, 5.64047, 7.59802], [5.361251, 7.278861, 6.755209], [5.362689, 4.845122, 5.853449], [3.573431, 6.432147, 5.328959], [7.087833, 0.917748, 14.142502], [1.768892, 2.513464, 15.287274], [7.133067, 4.088278, 15.825904], [7.123182, 1.659099, 16.726668], [1.767853, 3.302043, 17.554671], [3.585831, 0.013742, 0.038769], [5.373653, 1.597658, 0.798777], [7.161289, 3.24337, 1.638508], [7.160001, 0.804566, 2.523387], [5.373328, 2.394, 3.065501], [5.368106, 7.961018, 4.194172], [1.779989, 2.490537, 12.988978], [7.142003, 4.066855, 12.463288], [7.134656, 1.64054, 11.550108], [1.780997, 3.275425, 10.724971], [5.358349, 0.852258, 9.967426], [7.146864, 2.460043, 9.153392], [1.783089, 4.060003, 8.342161], [5.360206, 1.639909, 7.593562], [7.149527, 3.282743, 6.750708], [7.151078, 0.84513, 5.856421], [5.362153, 2.433381, 5.329018], [1.774887, 4.936259, 14.142433], [3.56777, 6.492152, 15.277009], [1.769664, 8.078835, 15.852249], [1.768757, 5.651462, 16.701379], [3.557636, 7.299064, 17.551135], [5.375565, 4.014567, 0.025743], [7.162121, 5.594525, 0.789559], [1.79389, 7.241715, 1.640365], [1.795247, 4.80433, 2.519808], [7.16096, 6.388974, 3.06402], [7.156386, 3.964458, 4.191212], [3.57731, 6.47009, 13.004121], [1.778874, 8.05702, 12.43733], [1.779902, 5.631749, 11.577556], [3.570108, 7.271184, 10.731836], [7.14816, 4.854325, 9.978217], [1.782243, 6.455539, 9.1643], [3.569885, 8.057434, 8.343437], [7.148165, 5.640524, 7.598298], [1.784736, 7.278903, 6.75485], [1.785784, 4.844954, 5.857024], [7.15085, 6.432392, 5.329753], [1.774764, 9.089855, 14.142706]]}, "relaxed_by_dft_angstrom": {"symbols": ["Cu", "Cu", "Cu", "Cu", "Cu", "Cu", "Cu", "Cu", "Cu", "Cu", "Cu", "Cu", "Cu", "Cu", "Cu", "Cu", "Cu", "Cu", "Cu", "Cu", "Cu", "Cu", "Cu", "Cu", "Cu", "Cu", "Cu", "Cu", "Cu", "Cu", "Cu", "Cu", "Cu", "Cu", "Cu", "Cu", "Cu", "Cu", "Cu", "Cu", "Cu", "Cu", "Cu", "Cu", "Cu", "Cu", "Cu", "Cu", "Cu", "Cu", "Cu", "Cu", "Cu", "Cu", "Cu", "Cu", "Cu", "Cu", "Cu", "Cu", "Cu", "Cu", "Cu", "Cu", "Cu", "Cu", "Cu", "Cu", "Cu", "Cu", "Cu", "Cu", "Cu", "Cu", "Cu", "Cu", "Cu", "Cu", "Cu", "Cu", "Cu", "Cu", "Cu", "Cu", "Cu", "Cu", "Cu", "Cu", "H"], "cell": [[7.1536, 0.0, 0.0], [0.0, 7.997968, 0.0], [1.758593, 0.866447, 18.300013]], "positions": [[3.624807, 0.908542, 14.140999], [5.346379, 2.495051, 15.274782], [3.561045, 4.079632, 15.836413], [3.568105, 1.655177, 16.726433], [5.344963, 3.297315, 17.558092], [7.162529, 0.017943, 0.024456], [1.796769, 1.601186, 0.799869], [3.583845, 3.247488, 1.642276], [3.582813, 0.813575, 2.517343], [1.793953, 2.403505, 3.068608], [1.788013, 7.973007, 4.193642], [5.356101, 2.476823, 13.001828], [3.57032, 4.061741, 12.454874], [3.578485, 1.636859, 11.551123], [5.358181, 3.271067, 10.722427], [1.78129, 0.856606, 9.978476], [3.571421, 2.459844, 9.153357], [5.359963, 4.060976, 8.339594], [1.783743, 1.643699, 7.597309], [3.57313, 3.284124, 6.748782], [3.573708, 0.848517, 5.867225], [1.785278, 2.435983, 5.329348], [5.351656, 4.925148, 14.141993], [7.126143, 6.484273, 15.274619], [5.346589, 8.080523, 15.853636], [5.345634, 5.640181, 16.708078], [7.131951, 7.295467, 17.549888], [1.795903, 4.013807, 0.024405], [3.584382, 5.597963, 0.787901], [5.375272, 7.244771, 1.641995], [5.371369, 4.812678, 2.504685], [3.583516, 6.39941, 3.064375], [3.577916, 3.976678, 4.191903], [7.137707, 6.466569, 13.004384], [5.356532, 8.061367, 12.437959], [5.357425, 5.622554, 11.570975], [7.145272, 7.268363, 10.731547], [3.568414, 4.852571, 9.980593], [5.359544, 6.455558, 9.165129], [7.150509, 8.057779, 8.341893], [3.571615, 5.643258, 7.59981], [5.361165, 7.280489, 6.753886], [5.36237, 4.849049, 5.867632], [3.573633, 6.435828, 5.327767], [7.078431, 0.909493, 14.141521], [1.769093, 2.508765, 15.284979], [7.132302, 4.080066, 15.836377], [7.12374, 1.655322, 16.726831], [1.768086, 3.296982, 17.553432], [3.585563, 0.013491, 0.041166], [5.372893, 1.601174, 0.800201], [7.161209, 3.246301, 1.638306], [7.15982, 0.813505, 2.510457], [5.373022, 2.403946, 3.06839], [5.368682, 7.973696, 4.194433], [1.780399, 2.488236, 12.989679], [7.142068, 4.061391, 12.455147], [7.135328, 1.637556, 11.551763], [1.780979, 3.27035, 10.725355], [5.358492, 0.851323, 9.966292], [7.146749, 2.459768, 9.153068], [1.78328, 4.059502, 8.342189], [5.360076, 1.642736, 7.594261], [7.149595, 3.284796, 6.747861], [7.151145, 0.849145, 5.869553], [5.361737, 2.436603, 5.328519], [1.774875, 4.92946, 14.141642], [3.56597, 6.484218, 15.274459], [1.769964, 8.073191, 15.861645], [1.768759, 5.646395, 16.700836], [3.557943, 7.295518, 17.548993], [5.375499, 4.013598, 0.02435], [7.161977, 5.598551, 0.78864], [1.793133, 7.244556, 1.640802], [1.794467, 4.812666, 2.506183], [7.160586, 6.397977, 3.066187], [7.15579, 3.976408, 4.18935], [3.575972, 6.466161, 13.004308], [1.77934, 8.053875, 12.427028], [1.780248, 5.628086, 11.579136], [3.570768, 7.268127, 10.731328], [7.148307, 4.852584, 9.979876], [1.782383, 6.455755, 9.165324], [3.569559, 8.057559, 8.341721], [7.149359, 5.643018, 7.599802], [1.784494, 7.280634, 6.751882], [1.785427, 4.848482, 5.871117], [7.150146, 6.435511, 5.328675], [1.775107, 9.089171, 14.150935]]}}, {"cell": "Σ5(210) tilt boundary with one H", "site": "interstitial, 5 neighbours at 1.80–1.84 Å and the next at 2.79", "energy_from_the_grain_eV": -0.225, "k_mesh": [5, 4, 2], "energy_eV": -583556.9388362681, "stress_GPa": [[1.3547, 0.0044, -0.0621], [0.0044, 1.8369, -0.0445], [-0.0621, -0.0445, -0.0713]], "total_site_moment_bohr_magnetons": 0.0, "start_made_by": "relaxation in the learned potential PET-OMat", "start_angstrom": {"symbols": ["Cu", "Cu", "Cu", "Cu", "Cu", "Cu", "Cu", "Cu", "Cu", "Cu", "Cu", "Cu", "Cu", "Cu", "Cu", "Cu", "Cu", "Cu", "Cu", "Cu", "Cu", "Cu", "Cu", "Cu", "Cu", "Cu", "Cu", "Cu", "Cu", "Cu", "Cu", "Cu", "Cu", "Cu", "Cu", "Cu", "Cu", "Cu", "Cu", "Cu", "Cu", "Cu", "Cu", "Cu", "Cu", "Cu", "Cu", "Cu", "Cu", "Cu", "Cu", "Cu", "Cu", "Cu", "Cu", "Cu", "Cu", "Cu", "Cu", "Cu", "Cu", "Cu", "Cu", "Cu", "Cu", "Cu", "Cu", "Cu", "Cu", "Cu", "Cu", "Cu", "Cu", "Cu", "Cu", "Cu", "Cu", "Cu", "Cu", "Cu", "Cu", "Cu", "Cu", "Cu", "Cu", "Cu", "Cu", "Cu", "H"], "cell": [[7.1536, 0.0, 0.0], [0.0, 7.997968, 0.0], [1.758593, 0.866447, 18.300013]], "positions": [[3.563079, 0.943696, 14.141992], [5.345925, 2.500724, 15.27241], [3.558411, 4.087277, 15.810748], [3.557188, 1.646567, 16.694247], [5.344681, 3.294586, 17.542812], [7.162652, 0.005671, 0.006491], [1.797642, 1.58597, 0.776403], [3.584304, 3.238301, 1.619132], [3.58317, 0.783591, 2.504268], [1.812688, 2.376973, 3.047548], [1.793369, 7.948422, 4.180366], [5.356724, 2.489813, 13.006911], [3.567078, 4.077393, 12.475782], [3.568222, 1.64208, 11.584919], [5.358683, 3.284673, 10.738849], [1.781025, 0.864638, 9.997451], [3.570434, 2.470327, 9.18315], [5.357853, 4.073556, 8.353436], [1.797051, 1.650365, 7.621455], [3.572545, 3.291342, 6.767815], [3.573671, 0.858944, 5.857278], [1.80242, 2.446282, 5.332338], [5.351856, 4.943001, 14.141319], [7.135322, 6.499514, 15.272295], [5.347066, 8.085347, 15.809616], [5.345694, 5.647421, 16.69553], [7.132825, 7.292756, 17.544596], [1.795797, 4.007751, 0.008887], [3.585326, 5.58703, 0.78176], [5.371664, 7.230216, 1.626854], [5.369729, 4.792573, 2.508212], [3.583432, 6.371641, 3.059468], [3.578457, 3.959817, 4.192223], [7.144358, 6.487288, 13.006003], [5.35603, 8.075553, 12.479266], [5.355731, 5.641443, 11.579424], [7.145861, 7.282284, 10.737459], [3.569632, 4.864849, 9.987844], [5.359546, 6.468801, 9.173949], [7.148025, 8.070959, 8.354971], [3.571507, 5.659156, 7.605876], [5.359626, 7.296864, 6.762695], [5.342376, 4.872281, 5.871104], [3.573442, 6.457311, 5.327771], [7.139938, 0.944112, 14.141509], [1.769517, 2.501411, 15.272918], [7.134988, 4.086951, 15.810855], [7.134051, 1.646958, 16.694457], [1.768136, 3.294416, 17.544924], [3.585671, 0.007158, 0.008193], [5.373025, 1.586066, 0.776358], [7.161179, 3.230641, 1.63135], [7.160032, 0.789941, 2.492237], [5.354985, 2.377295, 3.047355], [5.363529, 7.948441, 4.180203], [1.778219, 2.48958, 13.007169], [7.143586, 4.077853, 12.474739], [7.144883, 1.64285, 11.580643], [1.779739, 3.284547, 10.739136], [5.35824, 0.864654, 9.997413], [7.147087, 2.468316, 9.171439], [1.784809, 4.073495, 8.353669], [5.346115, 1.650379, 7.621363], [7.14966, 3.304511, 6.780312], [7.150063, 0.828109, 5.872699], [5.343899, 2.446015, 5.332514], [1.774627, 4.94214, 14.14138], [3.557108, 6.499885, 15.272895], [1.769657, 8.0858, 15.809727], [1.768766, 5.64667, 16.696686], [3.556592, 7.292641, 17.544902], [5.375849, 4.007628, 0.008691], [7.161889, 5.586637, 0.782802], [1.796748, 7.23004, 1.627028], [1.795996, 4.792287, 2.508692], [7.160251, 6.38194, 3.060607], [7.155596, 4.01844, 4.167864], [3.567513, 6.487448, 13.007138], [1.777924, 8.075489, 12.478562], [1.780648, 5.641523, 11.579503], [3.569242, 7.282081, 10.740057], [7.146661, 4.865345, 9.99171], [1.781142, 6.4689, 9.173991], [3.571202, 8.066433, 8.35997], [7.148461, 5.652831, 7.607169], [1.78539, 7.296765, 6.762622], [1.804967, 4.872564, 5.870215], [7.149735, 6.434019, 5.332345], [7.150007, 2.491846, 5.176749]]}, "relaxed_by_dft_angstrom": {"symbols": ["Cu", "Cu", "Cu", "Cu", "Cu", "Cu", "Cu", "Cu", "Cu", "Cu", "Cu", "Cu", "Cu", "Cu", "Cu", "Cu", "Cu", "Cu", "Cu", "Cu", "Cu", "Cu", "Cu", "Cu", "Cu", "Cu", "Cu", "Cu", "Cu", "Cu", "Cu", "Cu", "Cu", "Cu", "Cu", "Cu", "Cu", "Cu", "Cu", "Cu", "Cu", "Cu", "Cu", "Cu", "Cu", "Cu", "Cu", "Cu", "Cu", "Cu", "Cu", "Cu", "Cu", "Cu", "Cu", "Cu", "Cu", "Cu", "Cu", "Cu", "Cu", "Cu", "Cu", "Cu", "Cu", "Cu", "Cu", "Cu", "Cu", "Cu", "Cu", "Cu", "Cu", "Cu", "Cu", "Cu", "Cu", "Cu", "Cu", "Cu", "Cu", "Cu", "Cu", "Cu", "Cu", "Cu", "Cu", "Cu", "H"], "cell": [[7.1536, 0.0, 0.0], [0.0, 7.997968, 0.0], [1.758593, 0.866447, 18.300013]], "positions": [[3.562632, 0.934894, 14.14271], [5.347315, 2.491744, 15.270763], [3.558692, 4.079122, 15.821428], [3.557219, 1.643172, 16.693647], [5.34428, 3.291554, 17.542307], [7.162229, 0.006107, 0.005958], [1.797113, 1.589556, 0.776856], [3.583532, 3.24311, 1.62004], [3.582585, 0.795084, 2.493663], [1.80962, 2.387776, 3.047243], [1.794302, 7.960378, 4.180184], [5.356262, 2.486564, 13.008393], [3.566781, 4.074226, 12.462478], [3.568019, 1.640918, 11.587714], [5.359064, 3.282837, 10.737968], [1.78115, 0.865127, 10.000259], [3.570626, 2.471311, 9.183601], [5.35785, 4.074483, 8.350972], [1.797002, 1.652548, 7.622564], [3.573083, 3.293417, 6.766327], [3.57398, 0.856954, 5.873816], [1.807804, 2.444505, 5.330098], [5.351963, 4.931439, 14.13947], [7.13662, 6.492099, 15.270221], [5.346874, 8.077853, 15.823704], [5.345779, 5.644298, 16.692709], [7.132823, 7.288797, 17.545628], [1.795933, 4.008551, 0.007772], [3.585114, 5.590328, 0.782945], [5.370739, 7.234705, 1.629311], [5.37069, 4.800122, 2.498449], [3.582804, 6.381987, 3.061197], [3.578155, 3.970918, 4.192392], [7.143454, 6.482929, 13.00633], [5.356012, 8.07208, 12.467691], [5.356468, 5.640834, 11.579751], [7.145941, 7.279683, 10.737045], [3.569182, 4.865366, 9.988681], [5.360051, 6.469935, 9.172876], [7.148192, 8.07106, 8.355138], [3.571736, 5.663374, 7.607453], [5.35872, 7.298741, 6.758998], [5.345414, 4.873838, 5.883687], [3.573647, 6.452941, 5.326378], [7.139943, 0.933645, 14.141815], [1.769166, 2.492035, 15.270003], [7.135699, 4.079662, 15.823445], [7.134398, 1.643029, 16.694194], [1.768283, 3.291741, 17.542619], [3.585523, 0.007615, 0.008661], [5.372475, 1.589992, 0.776668], [7.160671, 3.23372, 1.626399], [7.159149, 0.797703, 2.476113], [5.355642, 2.388371, 3.046947], [5.362111, 7.960358, 4.180585], [1.778529, 2.487026, 13.007681], [7.144095, 4.073817, 12.463074], [7.144988, 1.641628, 11.58359], [1.778968, 3.282845, 10.737354], [5.358231, 0.865297, 9.999683], [7.147393, 2.466667, 9.170516], [1.785254, 4.074552, 8.350462], [5.34712, 1.652778, 7.622267], [7.149682, 3.302741, 6.778723], [7.151044, 0.831098, 5.887729], [5.340094, 2.444091, 5.329548], [1.774142, 4.93273, 14.141023], [3.556545, 6.491166, 15.270537], [1.770087, 8.077951, 15.824344], [1.768897, 5.643403, 16.696737], [3.556672, 7.28908, 17.545436], [5.375013, 4.008406, 0.008178], [7.161313, 5.590164, 0.784403], [1.796654, 7.234419, 1.629512], [1.793893, 4.800291, 2.498277], [7.159639, 6.393605, 3.063986], [7.154893, 4.029017, 4.170339], [3.568195, 6.482677, 13.007184], [1.777907, 8.07104, 12.47088], [1.779659, 5.641261, 11.58123], [3.569051, 7.280842, 10.739488], [7.146751, 4.864673, 9.989719], [1.781208, 6.469893, 9.173667], [3.571418, 8.068927, 8.360687], [7.148559, 5.654308, 7.604612], [1.78708, 7.298844, 6.759518], [1.802439, 4.873766, 5.884102], [7.150747, 6.437529, 5.331526], [7.152764, 2.486435, 5.17541]]}}, {"cell": "Σ5(210) tilt boundary with one H", "site": "in place of one Cu, 0.9 Å from site 1, with like sites only 2.27 Å apart, 3 neighbours at 1.69–1.75 Å and the next at 2.38", "energy_from_the_grain_eV": 0.098, "k_mesh": [5, 4, 2], "energy_eV": -576925.3379400949, "stress_GPa": [[2.5059, 0.0028, -0.031], [0.0028, 2.9648, -0.0811], [-0.031, -0.0811, 2.0328]], "total_site_moment_bohr_magnetons": 0.0, "start_made_by": "relaxation in the learned potential PET-OMat", "start_angstrom": {"symbols": ["Cu", "Cu", "Cu", "Cu", "Cu", "Cu", "Cu", "Cu", "Cu", "Cu", "Cu", "Cu", "Cu", "Cu", "Cu", "Cu", "Cu", "Cu", "Cu", "Cu", "Cu", "Cu", "Cu", "Cu", "Cu", "Cu", "Cu", "Cu", "Cu", "Cu", "Cu", "Cu", "Cu", "Cu", "Cu", "Cu", "Cu", "Cu", "Cu", "Cu", "Cu", "Cu", "Cu", "Cu", "Cu", "Cu", "Cu", "Cu", "Cu", "Cu", "Cu", "Cu", "Cu", "Cu", "Cu", "Cu", "Cu", "Cu", "Cu", "Cu", "Cu", "Cu", "Cu", "Cu", "Cu", "Cu", "Cu", "Cu", "Cu", "Cu", "Cu", "Cu", "Cu", "Cu", "Cu", "Cu", "Cu", "Cu", "Cu", "Cu", "Cu", "Cu", "Cu", "Cu", "Cu", "Cu", "Cu", "H"], "cell": [[7.1536, 0.0, 0.0], [0.0, 7.997968, 0.0], [1.758593, 0.866447, 18.300013]], "positions": [[3.572273, 0.949466, 14.13308], [5.353175, 2.495372, 15.270317], [3.564338, 4.084697, 15.839437], [3.562172, 1.626853, 16.700208], [5.35111, 3.274383, 17.561983], [7.169853, -0.015736, 0.055939], [1.792998, 1.540003, 0.783854], [3.590233, 3.254052, 1.628122], [3.589072, 0.745845, 2.401743], [1.868684, 2.340512, 3.044034], [1.934524, 8.007884, 4.197647], [5.362615, 2.527857, 12.989323], [3.572857, 4.115305, 12.429944], [3.57527, 1.677057, 11.547985], [5.362424, 3.315913, 10.692836], [1.79207, 0.88888, 9.960793], [3.574186, 2.501069, 9.110463], [5.377799, 4.097949, 8.272716], [1.783618, 1.656414, 7.575676], [3.585964, 3.390325, 6.705718], [3.584131, 0.856497, 5.932055], [1.847972, 2.446557, 5.321197], [5.359417, 4.948463, 14.143086], [7.143565, 6.493464, 15.295901], [5.353212, 8.074007, 15.836625], [5.352156, 5.643154, 16.737826], [7.165039, 7.275147, 17.603271], [1.790072, 3.997148, 0.063543], [3.592076, 5.583269, 0.820413], [5.473994, 7.185864, 1.75121], [5.446401, 4.78643, 2.615784], [3.596796, 6.346893, 3.06927], [3.590595, 3.978947, 4.178874], [7.148915, 6.517553, 13.010791], [5.358158, 8.107693, 12.445017], [5.364547, 5.675048, 11.548382], [7.150129, 7.307859, 10.717281], [3.574014, 4.89273, 9.933139], [5.379003, 6.489592, 9.114853], [7.157106, 8.096301, 8.311963], [3.564754, 5.686391, 7.570627], [5.434084, 7.296049, 6.651287], [5.516265, 4.930996, 5.593895], [3.55608, 6.426226, 5.333949], [7.142473, 0.949039, 14.133839], [1.775616, 2.495759, 15.260228], [7.142438, 4.084392, 15.843357], [7.14272, 1.626795, 16.701257], [1.775782, 3.271883, 17.545533], [3.593127, -0.040485, 0.030174], [5.391618, 1.541572, 0.783264], [7.171355, 3.156974, 1.63954], [7.167505, 0.754948, 2.691439], [5.317296, 2.344325, 3.040937], [5.224407, 8.02784, 4.186026], [1.785315, 2.528479, 12.98235], [7.150017, 4.116098, 12.420228], [7.150983, 1.674559, 11.553582], [1.78585, 3.317631, 10.68728], [5.361352, 0.88939, 9.960269], [7.151443, 2.493255, 9.13551], [1.767395, 4.106793, 8.262208], [5.376794, 1.649392, 7.569733], [7.158551, 3.261341, 6.708606], [7.166852, 0.842188, 5.659497], [5.322996, 2.45208, 5.318909], [1.778871, 4.948083, 14.143148], [3.562165, 6.493816, 15.294911], [1.776564, 8.080366, 15.823206], [1.775851, 5.649053, 16.751188], [3.538587, 7.275576, 17.60401], [5.395945, 3.996792, 0.064973], [7.169787, 5.573086, 0.943932], [1.709721, 7.185356, 1.755536], [1.737648, 4.790202, 2.622947], [7.166205, 6.349462, 3.66716], [7.173396, 3.687124, 4.12952], [3.573581, 6.515348, 13.00843], [1.785828, 8.108229, 12.449588], [1.78189, 5.675653, 11.548097], [3.570389, 7.297578, 10.710118], [7.149577, 4.902203, 9.90709], [1.76309, 6.491298, 9.109495], [3.587454, 8.06974, 8.323487], [7.161415, 5.683431, 7.434327], [1.736237, 7.303981, 6.674565], [1.660196, 4.921389, 5.630999], [6.562187, 6.235272, 5.88921]]}, "relaxed_by_dft_angstrom": {"symbols": ["Cu", "Cu", "Cu", "Cu", "Cu", "Cu", "Cu", "Cu", "Cu", "Cu", "Cu", "Cu", "Cu", "Cu", "Cu", "Cu", "Cu", "Cu", "Cu", "Cu", "Cu", "Cu", "Cu", "Cu", "Cu", "Cu", "Cu", "Cu", "Cu", "Cu", "Cu", "Cu", "Cu", "Cu", "Cu", "Cu", "Cu", "Cu", "Cu", "Cu", "Cu", "Cu", "Cu", "Cu", "Cu", "Cu", "Cu", "Cu", "Cu", "Cu", "Cu", "Cu", "Cu", "Cu", "Cu", "Cu", "Cu", "Cu", "Cu", "Cu", "Cu", "Cu", "Cu", "Cu", "Cu", "Cu", "Cu", "Cu", "Cu", "Cu", "Cu", "Cu", "Cu", "Cu", "Cu", "Cu", "Cu", "Cu", "Cu", "Cu", "Cu", "Cu", "Cu", "Cu", "Cu", "Cu", "Cu", "H"], "cell": [[7.1536, 0.0, 0.0], [0.0, 7.997968, 0.0], [1.758593, 0.866447, 18.300013]], "positions": [[3.57212, 0.943828, 14.131162], [5.352088, 2.488652, 15.267308], [3.562667, 4.078708, 15.850006], [3.565419, 1.62359, 16.701352], [5.350756, 3.26959, 17.560778], [7.168449, -0.01576, 0.048697], [1.792072, 1.54381, 0.784947], [3.590395, 3.248621, 1.629814], [3.590083, 0.757932, 2.407023], [1.859807, 2.349107, 3.046864], [1.91916, 8.01849, 4.19939], [5.366692, 2.526021, 12.98958], [3.573574, 4.11344, 12.420529], [3.576167, 1.680013, 11.553975], [5.36186, 3.315748, 10.692348], [1.794219, 0.889779, 9.96151], [3.576966, 2.501474, 9.112336], [5.378839, 4.097323, 8.271711], [1.787992, 1.659077, 7.578325], [3.587365, 3.381015, 6.70616], [3.585508, 0.856037, 5.93064], [1.843641, 2.440901, 5.318781], [5.360279, 4.941151, 14.139987], [7.143293, 6.485763, 15.292473], [5.353235, 8.068161, 15.849761], [5.352498, 5.638257, 16.735959], [7.161859, 7.271626, 17.60019], [1.790578, 3.995415, 0.061979], [3.591673, 5.58027, 0.823987], [5.466563, 7.189643, 1.746259], [5.438584, 4.79291, 2.600678], [3.593847, 6.36081, 3.071756], [3.589762, 3.981647, 4.176781], [7.150904, 6.517625, 13.010322], [5.357965, 8.105545, 12.43558], [5.364303, 5.67773, 11.549548], [7.150023, 7.307953, 10.715051], [3.575937, 4.896151, 9.933168], [5.380874, 6.488133, 9.112543], [7.158041, 8.100397, 8.312018], [3.563453, 5.683977, 7.565199], [5.430239, 7.294895, 6.651379], [5.49403, 4.91502, 5.632499], [3.553773, 6.432227, 5.328855], [7.142124, 0.941734, 14.132101], [1.777069, 2.484791, 15.260297], [7.142923, 4.07676, 15.853146], [7.139599, 1.624311, 16.70143], [1.775305, 3.268421, 17.545003], [3.592844, -0.042036, 0.0396], [5.39106, 1.546615, 0.785091], [7.170572, 3.167255, 1.640958], [7.16557, 0.765024, 2.654425], [5.324958, 2.355571, 3.045741], [5.237843, 8.038688, 4.184927], [1.781489, 2.528942, 12.983738], [7.149583, 4.118742, 12.402347], [7.151441, 1.674775, 11.553212], [1.78946, 3.315664, 10.686225], [5.360139, 0.890392, 9.960837], [7.151001, 2.495161, 9.136831], [1.76839, 4.106757, 8.262801], [5.375562, 1.647381, 7.569525], [7.159938, 3.261583, 6.708306], [7.167506, 0.846991, 5.700908], [5.329095, 2.448763, 5.317621], [1.77681, 4.943091, 14.140889], [3.563151, 6.486485, 15.292799], [1.776998, 8.072693, 15.837341], [1.775358, 5.645694, 16.751311], [3.540913, 7.271823, 17.602435], [5.394737, 3.995482, 0.063304], [7.168986, 5.580184, 0.940229], [1.715324, 7.190757, 1.75121], [1.745714, 4.794104, 2.605309], [7.168545, 6.35891, 3.611964], [7.175798, 3.719767, 4.134949], [3.572488, 6.513715, 13.009417], [1.786429, 8.107754, 12.438537], [1.783873, 5.677499, 11.547859], [3.572086, 7.299066, 10.708545], [7.15068, 4.902895, 9.908879], [1.764366, 6.492886, 9.108241], [3.589862, 8.067434, 8.320079], [7.166912, 5.686795, 7.43782], [1.744057, 7.306736, 6.680489], [1.684982, 4.906095, 5.675618], [6.533099, 6.218806, 5.900261]]}}, {"cell": "clean Σ9(221) tilt boundary", "dft_version": "0.2.0", "k_mesh": [4, 4, 2], "energy_eV": -636592.3994712739, "stress_GPa": [[0.9708, -0.0, -0.0], [-0.0, -0.3315, -0.0619], [-0.0, -0.0619, -0.0917]], "total_site_moment_bohr_magnetons": 0.0, "start_made_by": "relaxation in the learned potential PET-OMat", "start_angstrom": {"symbols": ["Cu", "Cu", "Cu", "Cu", "Cu", "Cu", "Cu", "Cu", "Cu", "Cu", "Cu", "Cu", "Cu", "Cu", "Cu", "Cu", "Cu", "Cu", "Cu", "Cu", "Cu", "Cu", "Cu", "Cu", "Cu", "Cu", "Cu", "Cu", "Cu", "Cu", "Cu", "Cu", "Cu", "Cu", "Cu", "Cu", "Cu", "Cu", "Cu", "Cu", "Cu", "Cu", "Cu", "Cu", "Cu", "Cu", "Cu", "Cu", "Cu", "Cu", "Cu", "Cu", "Cu", "Cu", "Cu", "Cu", "Cu", "Cu", "Cu", "Cu", "Cu", "Cu", "Cu", "Cu", "Cu", "Cu", "Cu", "Cu", "Cu", "Cu", "Cu", "Cu", "Cu", "Cu", "Cu", "Cu", "Cu", "Cu", "Cu", "Cu", "Cu", "Cu", "Cu", "Cu", "Cu", "Cu", "Cu", "Cu", "Cu", "Cu", "Cu", "Cu", "Cu", "Cu", "Cu", "Cu"], "cell": [[7.587539, -0.0, -0.0], [-0.0, 7.587539, -0.0], [-0.0, 2.402721, 19.598203]], "positions": [[5.68812, 9.375625, 15.15162], [6.95271, 3.921961, 15.783178], [5.68812, 6.052104, 16.300645], [6.95271, 8.132839, 16.919518], [5.68812, 2.650113, 17.546011], [6.95271, 4.77967, 18.116128], [5.68812, 6.873918, 18.711357], [6.95271, 8.972831, 19.317715], [0.629761, 1.107482, 0.306869], [1.894351, 3.206395, 0.913228], [0.629761, 5.300643, 1.508456], [1.894351, 7.430201, 2.078573], [0.629761, 1.947474, 2.705067], [1.894351, 4.02821, 3.323939], [0.629761, 6.158352, 3.841406], [1.894351, 0.704688, 4.472964], [6.95271, 7.332763, 14.467547], [6.95271, 3.095107, 13.490438], [5.68812, 5.159107, 13.942937], [0.629761, 6.926762, 12.363475], [6.95271, 8.973816, 11.868933], [0.629761, 3.618457, 11.425226], [6.95271, 5.651525, 10.679329], [0.629761, 7.741264, 10.023437], [6.95271, 2.33905, 9.601147], [0.629761, 4.428788, 8.945255], [6.95271, 6.461857, 8.199358], [0.629761, 1.106497, 7.755652], [6.95271, 3.153552, 7.26111], [1.894351, 4.921206, 5.681647], [0.629761, 6.985206, 6.134146], [0.629761, 2.74755, 5.157038], [0.629761, 9.375625, 15.15162], [1.894351, 3.921961, 15.783178], [0.629761, 6.052104, 16.300645], [1.894351, 8.132839, 16.919518], [0.629761, 2.650113, 17.546011], [1.894351, 4.77967, 18.116128], [0.629761, 6.873918, 18.711357], [1.894351, 8.972831, 19.317715], [3.15894, 1.107482, 0.306869], [4.42353, 3.206395, 0.913228], [3.15894, 5.300643, 1.508456], [4.42353, 7.430201, 2.078573], [3.15894, 1.947474, 2.705067], [4.42353, 4.02821, 3.323939], [3.15894, 6.158352, 3.841406], [4.42353, 0.704688, 4.472964], [1.894351, 7.332763, 14.467547], [1.894351, 3.095107, 13.490438], [0.629761, 5.159107, 13.942937], [3.15894, 6.926762, 12.363475], [1.894351, 8.973816, 11.868933], [3.15894, 3.618457, 11.425226], [1.894351, 5.651525, 10.679329], [3.15894, 7.741264, 10.023437], [1.894351, 2.33905, 9.601147], [3.15894, 4.428788, 8.945255], [1.894351, 6.461857, 8.199358], [3.15894, 1.106497, 7.755652], [1.894351, 3.153552, 7.26111], [4.42353, 4.921206, 5.681647], [3.15894, 6.985206, 6.134146], [3.15894, 2.74755, 5.157038], [3.15894, 9.375625, 15.15162], [4.42353, 3.921961, 15.783178], [3.15894, 6.052104, 16.300645], [4.42353, 8.132839, 16.919518], [3.15894, 2.650113, 17.546011], [4.42353, 4.77967, 18.116128], [3.15894, 6.873918, 18.711357], [4.42353, 8.972831, 19.317715], [5.68812, 1.107482, 0.306869], [6.95271, 3.206395, 0.913228], [5.68812, 5.300643, 1.508456], [6.95271, 7.430201, 2.078573], [5.68812, 1.947474, 2.705067], [6.95271, 4.02821, 3.323939], [5.68812, 6.158352, 3.841406], [6.95271, 0.704688, 4.472964], [4.42353, 7.332763, 14.467547], [4.42353, 3.095107, 13.490438], [3.15894, 5.159107, 13.942937], [5.68812, 6.926762, 12.363475], [4.42353, 8.973816, 11.868933], [5.68812, 3.618457, 11.425226], [4.42353, 5.651525, 10.679329], [5.68812, 7.741264, 10.023437], [4.42353, 2.33905, 9.601147], [5.68812, 4.428788, 8.945255], [4.42353, 6.461857, 8.199358], [5.68812, 1.106497, 7.755652], [4.42353, 3.153552, 7.26111], [6.95271, 4.921206, 5.681647], [5.68812, 6.985206, 6.134146], [5.68812, 2.74755, 5.157038]]}, "relaxed_by_dft_angstrom": {"symbols": ["Cu", "Cu", "Cu", "Cu", "Cu", "Cu", "Cu", "Cu", "Cu", "Cu", "Cu", "Cu", "Cu", "Cu", "Cu", "Cu", "Cu", "Cu", "Cu", "Cu", "Cu", "Cu", "Cu", "Cu", "Cu", "Cu", "Cu", "Cu", "Cu", "Cu", "Cu", "Cu", "Cu", "Cu", "Cu", "Cu", "Cu", "Cu", "Cu", "Cu", "Cu", "Cu", "Cu", "Cu", "Cu", "Cu", "Cu", "Cu", "Cu", "Cu", "Cu", "Cu", "Cu", "Cu", "Cu", "Cu", "Cu", "Cu", "Cu", "Cu", "Cu", "Cu", "Cu", "Cu", "Cu", "Cu", "Cu", "Cu", "Cu", "Cu", "Cu", "Cu", "Cu", "Cu", "Cu", "Cu", "Cu", "Cu", "Cu", "Cu", "Cu", "Cu", "Cu", "Cu", "Cu", "Cu", "Cu", "Cu", "Cu", "Cu", "Cu", "Cu", "Cu", "Cu", "Cu", "Cu"], "cell": [[7.587539, 0.0, 0.0], [0.0, 7.587539, 0.0], [0.0, 2.402721, 19.598203]], "positions": [[5.68812, 9.375625, 15.15162], [6.95271, 3.921961, 15.783178], [5.68812, 6.052104, 16.300645], [6.95271, 8.132839, 16.919518], [5.68812, 2.650113, 17.546011], [6.95271, 4.77967, 18.116128], [5.68812, 6.873918, 18.711357], [6.95271, 8.972831, 19.317715], [0.629761, 1.107482, 0.306869], [1.894351, 3.206395, 0.913228], [0.629761, 5.300643, 1.508456], [1.894351, 7.430201, 2.078573], [0.629761, 1.947474, 2.705067], [1.894351, 4.02821, 3.323939], [0.629761, 6.158352, 3.841406], [1.894351, 0.704688, 4.472964], [6.95271, 7.332763, 14.467547], [6.95271, 3.095107, 13.490438], [5.68812, 5.159107, 13.942937], [0.629761, 6.926762, 12.363475], [6.95271, 8.973816, 11.868933], [0.629761, 3.618457, 11.425226], [6.95271, 5.651525, 10.679329], [0.629761, 7.741264, 10.023437], [6.95271, 2.33905, 9.601147], [0.629761, 4.428788, 8.945255], [6.95271, 6.461857, 8.199358], [0.629761, 1.106497, 7.755652], [6.95271, 3.153552, 7.26111], [1.894351, 4.921206, 5.681647], [0.629761, 6.985206, 6.134146], [0.629761, 2.74755, 5.157038], [0.629761, 9.375625, 15.15162], [1.894351, 3.921961, 15.783178], [0.629761, 6.052104, 16.300645], [1.894351, 8.132839, 16.919518], [0.629761, 2.650113, 17.546011], [1.894351, 4.77967, 18.116128], [0.629761, 6.873918, 18.711357], [1.894351, 8.972831, 19.317715], [3.15894, 1.107482, 0.306869], [4.42353, 3.206395, 0.913228], [3.15894, 5.300643, 1.508456], [4.42353, 7.430201, 2.078573], [3.15894, 1.947474, 2.705067], [4.42353, 4.02821, 3.323939], [3.15894, 6.158352, 3.841406], [4.42353, 0.704688, 4.472964], [1.894351, 7.332763, 14.467547], [1.894351, 3.095107, 13.490438], [0.629761, 5.159107, 13.942937], [3.15894, 6.926762, 12.363475], [1.894351, 8.973816, 11.868933], [3.15894, 3.618457, 11.425226], [1.894351, 5.651525, 10.679329], [3.15894, 7.741264, 10.023437], [1.894351, 2.33905, 9.601147], [3.15894, 4.428788, 8.945255], [1.894351, 6.461857, 8.199358], [3.15894, 1.106497, 7.755652], [1.894351, 3.153552, 7.26111], [4.42353, 4.921206, 5.681647], [3.15894, 6.985206, 6.134146], [3.15894, 2.74755, 5.157038], [3.15894, 9.375625, 15.15162], [4.42353, 3.921961, 15.783178], [3.15894, 6.052104, 16.300645], [4.42353, 8.132839, 16.919518], [3.15894, 2.650113, 17.546011], [4.42353, 4.77967, 18.116128], [3.15894, 6.873918, 18.711357], [4.42353, 8.972831, 19.317715], [5.68812, 1.107482, 0.306869], [6.95271, 3.206395, 0.913228], [5.68812, 5.300643, 1.508456], [6.95271, 7.430201, 2.078573], [5.68812, 1.947474, 2.705067], [6.95271, 4.02821, 3.323939], [5.68812, 6.158352, 3.841406], [6.95271, 0.704688, 4.472964], [4.42353, 7.332763, 14.467547], [4.42353, 3.095107, 13.490438], [3.15894, 5.159107, 13.942937], [5.68812, 6.926762, 12.363475], [4.42353, 8.973816, 11.868933], [5.68812, 3.618457, 11.425226], [4.42353, 5.651525, 10.679329], [5.68812, 7.741264, 10.023437], [4.42353, 2.33905, 9.601147], [5.68812, 4.428788, 8.945255], [4.42353, 6.461857, 8.199358], [5.68812, 1.106497, 7.755652], [4.42353, 3.153552, 7.26111], [6.95271, 4.921206, 5.681647], [5.68812, 6.985206, 6.134146], [5.68812, 2.74755, 5.157038]]}}, {"cell": "Σ9(221) tilt boundary with one H", "site": "interstitial, with like sites only 2.52 Å apart, 5 neighbours at 1.77–2.09 Å and the next at 2.95", "energy_from_the_grain_eV": -0.228, "k_mesh": [4, 4, 2], "energy_eV": -636608.1181105817, "stress_GPa": [[0.6808, -0.0, -0.0], [-0.0, -0.8129, -0.1046], [-0.0, -0.1046, -0.4777]], "total_site_moment_bohr_magnetons": 0.0, "start_made_by": "relaxation in the learned potential PET-OMat", "start_angstrom": {"symbols": ["Cu", "Cu", "Cu", "Cu", "Cu", "Cu", "Cu", "Cu", "Cu", "Cu", "Cu", "Cu", "Cu", "Cu", "Cu", "Cu", "Cu", "Cu", "Cu", "Cu", "Cu", "Cu", "Cu", "Cu", "Cu", "Cu", "Cu", "Cu", "Cu", "Cu", "Cu", "Cu", "Cu", "Cu", "Cu", "Cu", "Cu", "Cu", "Cu", "Cu", "Cu", "Cu", "Cu", "Cu", "Cu", "Cu", "Cu", "Cu", "Cu", "Cu", "Cu", "Cu", "Cu", "Cu", "Cu", "Cu", "Cu", "Cu", "Cu", "Cu", "Cu", "Cu", "Cu", "Cu", "Cu", "Cu", "Cu", "Cu", "Cu", "Cu", "Cu", "Cu", "Cu", "Cu", "Cu", "Cu", "Cu", "Cu", "Cu", "Cu", "Cu", "Cu", "Cu", "Cu", "Cu", "Cu", "Cu", "Cu", "Cu", "Cu", "Cu", "Cu", "Cu", "Cu", "Cu", "Cu", "H"], "cell": [[7.587539, 0.0, 0.0], [0.0, 7.587539, 0.0], [0.0, 2.402721, 19.598203]], "positions": [[5.692345, 9.380171, 15.158529], [6.956919, 3.928053, 15.789003], [5.692423, 6.054617, 16.308191], [6.956919, 8.13713, 16.926894], [5.69261, 2.654417, 17.549999], [6.956919, 4.782787, 18.122473], [5.693757, 6.87681, 18.716274], [6.956919, 8.975453, 19.322253], [0.633602, 1.109493, 0.311128], [1.895847, 3.208533, 0.910268], [0.634823, 5.302817, 1.511177], [1.89907, 7.430983, 2.081563], [0.633468, 1.944731, 2.712649], [1.89553, 4.022258, 3.319537], [0.63552, 6.165238, 3.845531], [1.888071, 0.701254, 4.472351], [6.956919, 7.335493, 14.483548], [6.956919, 3.101694, 13.500697], [5.692075, 5.165619, 13.945203], [0.635162, 6.948722, 12.382664], [6.956919, 8.98569, 11.876591], [0.634663, 3.624076, 11.437791], [6.956919, 5.665283, 10.713612], [0.634288, 7.748983, 10.036245], [6.956919, 2.345748, 9.613593], [0.629897, 4.441949, 8.980926], [6.956919, 6.468116, 8.226801], [0.626993, 1.115063, 7.763006], [6.956919, 3.174328, 7.280523], [1.897498, 4.920672, 5.670778], [0.621146, 6.969179, 6.154062], [0.6237, 2.760639, 5.164626], [0.633955, 9.380171, 15.158529], [1.89848, 3.927747, 15.78731], [0.633876, 6.054617, 16.308191], [1.898289, 8.136143, 16.92573], [0.63369, 2.654417, 17.549999], [1.89815, 4.781918, 18.119762], [0.632542, 6.87681, 18.716274], [1.898132, 8.975599, 19.319668], [3.16315, 1.10749, 0.30532], [4.430453, 3.208533, 0.910268], [3.16315, 5.299173, 1.502111], [4.42723, 7.430983, 2.081563], [3.16315, 1.95212, 2.685823], [4.43077, 4.022258, 3.319537], [3.16315, 6.139558, 3.828047], [4.438228, 0.701254, 4.472351], [1.899062, 7.335744, 14.482556], [1.898454, 3.100158, 13.499678], [0.634225, 5.165619, 13.945203], [3.16315, 6.949401, 12.378739], [1.89891, 8.986961, 11.872154], [3.16315, 3.623642, 11.436726], [1.898525, 5.663617, 10.708549], [3.16315, 7.747862, 10.029802], [1.897779, 2.34401, 9.605856], [3.16315, 4.438837, 8.978589], [1.896905, 6.46411, 8.217796], [3.16315, 1.119439, 7.766576], [1.889344, 3.190705, 7.285849], [4.428802, 4.920672, 5.670778], [3.16315, 6.95529, 6.148602], [3.16315, 2.776584, 5.162072], [3.16315, 9.379832, 15.157942], [4.42782, 3.927747, 15.78731], [3.16315, 6.053834, 16.305594], [4.42801, 8.136143, 16.92573], [3.16315, 2.653507, 17.547533], [4.42815, 4.781918, 18.119762], [3.16315, 6.87591, 18.711621], [4.428168, 8.975599, 19.319668], [5.692698, 1.109493, 0.311128], [6.956919, 3.204928, 0.920797], [5.691477, 5.302817, 1.511177], [6.956919, 7.430433, 2.080571], [5.692831, 1.944731, 2.712649], [6.956919, 4.035705, 3.319767], [5.690779, 6.165238, 3.845531], [6.956919, 0.706266, 4.486689], [4.427238, 7.335744, 14.482556], [4.427845, 3.100158, 13.499678], [3.16315, 5.165507, 13.94126], [5.691137, 6.948722, 12.382664], [4.42739, 8.986961, 11.872154], [5.691637, 3.624076, 11.437791], [4.427775, 5.663617, 10.708549], [5.692012, 7.748983, 10.036245], [4.428521, 2.34401, 9.605856], [5.696403, 4.441949, 8.980926], [4.429395, 6.46411, 8.217796], [5.699306, 1.115063, 7.763006], [4.436956, 3.190705, 7.285849], [6.956919, 4.916309, 5.673689], [5.705153, 6.969179, 6.154062], [5.702599, 2.760639, 5.164626], [3.16315, 1.064646, 5.680689]]}, "relaxed_by_dft_angstrom": {"symbols": ["Cu", "Cu", "Cu", "Cu", "Cu", "Cu", "Cu", "Cu", "Cu", "Cu", "Cu", "Cu", "Cu", "Cu", "Cu", "Cu", "Cu", "Cu", "Cu", "Cu", "Cu", "Cu", "Cu", "Cu", "Cu", "Cu", "Cu", "Cu", "Cu", "Cu", "Cu", "Cu", "Cu", "Cu", "Cu", "Cu", "Cu", "Cu", "Cu", "Cu", "Cu", "Cu", "Cu", "Cu", "Cu", "Cu", "Cu", "Cu", "Cu", "Cu", "Cu", "Cu", "Cu", "Cu", "Cu", "Cu", "Cu", "Cu", "Cu", "Cu", "Cu", "Cu", "Cu", "Cu", "Cu", "Cu", "Cu", "Cu", "Cu", "Cu", "Cu", "Cu", "Cu", "Cu", "Cu", "Cu", "Cu", "Cu", "Cu", "Cu", "Cu", "Cu", "Cu", "Cu", "Cu", "Cu", "Cu", "Cu", "Cu", "Cu", "Cu", "Cu", "Cu", "Cu", "Cu", "Cu", "H"], "cell": [[7.587539, 0.0, 0.0], [0.0, 7.587539, 0.0], [0.0, 2.402721, 19.598203]], "positions": [[5.692137, 9.385777, 15.157718], [6.956919, 3.929595, 15.788792], [5.691764, 6.054907, 16.311813], [6.956919, 8.141342, 16.925176], [5.69328, 2.654932, 17.548197], [6.956919, 4.783602, 18.125661], [5.694595, 6.877694, 18.714821], [6.956919, 8.976641, 19.324019], [0.633505, 1.10682, 0.310694], [1.896502, 3.206231, 0.910783], [0.635713, 5.301825, 1.507798], [1.899199, 7.429928, 2.084076], [0.633391, 1.941957, 2.712984], [1.895794, 4.021584, 3.313854], [0.635199, 6.164264, 3.847734], [1.88653, 0.692769, 4.473084], [6.956919, 7.33482, 14.491476], [6.956919, 3.111238, 13.497805], [5.691822, 5.171817, 13.957033], [0.635443, 6.949091, 12.384795], [6.956919, 8.989955, 11.877158], [0.634584, 3.624018, 11.42832], [6.956919, 5.665958, 10.709314], [0.633904, 7.753502, 10.045175], [6.956919, 2.346322, 9.611656], [0.629567, 4.440689, 8.975428], [6.956919, 6.474149, 8.24046], [0.627577, 1.106662, 7.774137], [6.956919, 3.161043, 7.275721], [1.898272, 4.915433, 5.657953], [0.620793, 6.95579, 6.161395], [0.623976, 2.765756, 5.151003], [0.634162, 9.385777, 15.157718], [1.89814, 3.927936, 15.786683], [0.634535, 6.054907, 16.311813], [1.897977, 8.140475, 16.926083], [0.63302, 2.654932, 17.548197], [1.897946, 4.782465, 18.12176], [0.631704, 6.877694, 18.714821], [1.898966, 8.97676, 19.320442], [3.16315, 1.104965, 0.303513], [4.429797, 3.206231, 0.910783], [3.16315, 5.297729, 1.498356], [4.427101, 7.429928, 2.084076], [3.16315, 1.946008, 2.685654], [4.430505, 4.021584, 3.313854], [3.16315, 6.138652, 3.827677], [4.439769, 0.692769, 4.473084], [1.898985, 7.335291, 14.490566], [1.898884, 3.109464, 13.495527], [0.634478, 5.171817, 13.957033], [3.16315, 6.950157, 12.379103], [1.898856, 8.991586, 11.869548], [3.16315, 3.622934, 11.425482], [1.899058, 5.6647, 10.702567], [3.16315, 7.754463, 10.035344], [1.897439, 2.345632, 9.601203], [3.16315, 4.437325, 8.971919], [1.896395, 6.472077, 8.233373], [3.16315, 1.11792, 7.769783], [1.886381, 3.185186, 7.278412], [4.428028, 4.915433, 5.657953], [3.16315, 6.947593, 6.155113], [3.16315, 2.772939, 5.15019], [3.16315, 9.384635, 15.157321], [4.42816, 3.927936, 15.786683], [3.16315, 6.053949, 16.309715], [4.428322, 8.140475, 16.926083], [3.16315, 2.654891, 17.544432], [4.428353, 4.782465, 18.12176], [3.16315, 6.876396, 18.708614], [4.427333, 8.97676, 19.320442], [5.692795, 1.10682, 0.310694], [6.956919, 3.202943, 0.923398], [5.690586, 5.301825, 1.507798], [6.956919, 7.428942, 2.085535], [5.692908, 1.941957, 2.712984], [6.956919, 4.039984, 3.315088], [5.6911, 6.164264, 3.847734], [6.956919, 0.703965, 4.49228], [4.427314, 7.335291, 14.490566], [4.427416, 3.109464, 13.495527], [3.16315, 5.171774, 13.953543], [5.690856, 6.949091, 12.384795], [4.427444, 8.991586, 11.869548], [5.691716, 3.624018, 11.42832], [4.427242, 5.6647, 10.702567], [5.692396, 7.753502, 10.045175], [4.42886, 2.345632, 9.601203], [5.696733, 4.440689, 8.975428], [4.429905, 6.472077, 8.233373], [5.698723, 1.106662, 7.774137], [4.439919, 3.185186, 7.278412], [6.956919, 4.907372, 5.66896], [5.705507, 6.95579, 6.161395], [5.702324, 2.765756, 5.151003], [3.16315, 1.065686, 5.681184]]}}, {"cell": "Σ9(221) tilt boundary with one H", "site": "interstitial, with like sites only 2.52 Å apart, 5 neighbours at 1.76–2.09 Å and the next at 3.00", "energy_from_the_grain_eV": -0.224, "k_mesh": [4, 4, 2], "energy_eV": -636608.1129720497, "stress_GPa": [[0.6756, -0.0, -0.0], [-0.0, -0.8211, -0.0756], [-0.0, -0.0756, -0.4928]], "total_site_moment_bohr_magnetons": 0.0, "start_made_by": "relaxation in the learned potential PET-OMat", "start_angstrom": {"symbols": ["Cu", "Cu", "Cu", "Cu", "Cu", "Cu", "Cu", "Cu", "Cu", "Cu", "Cu", "Cu", "Cu", "Cu", "Cu", "Cu", "Cu", "Cu", "Cu", "Cu", "Cu", "Cu", "Cu", "Cu", "Cu", "Cu", "Cu", "Cu", "Cu", "Cu", "Cu", "Cu", "Cu", "Cu", "Cu", "Cu", "Cu", "Cu", "Cu", "Cu", "Cu", "Cu", "Cu", "Cu", "Cu", "Cu", "Cu", "Cu", "Cu", "Cu", "Cu", "Cu", "Cu", "Cu", "Cu", "Cu", "Cu", "Cu", "Cu", "Cu", "Cu", "Cu", "Cu", "Cu", "Cu", "Cu", "Cu", "Cu", "Cu", "Cu", "Cu", "Cu", "Cu", "Cu", "Cu", "Cu", "Cu", "Cu", "Cu", "Cu", "Cu", "Cu", "Cu", "Cu", "Cu", "Cu", "Cu", "Cu", "Cu", "Cu", "Cu", "Cu", "Cu", "Cu", "Cu", "Cu", "H"], "cell": [[7.587539, 0.0, 0.0], [0.0, 7.587539, 0.0], [0.0, 2.402721, 19.598203]], "positions": [[5.684044, 9.383885, 15.151514], [6.94907, 3.928815, 15.785954], [5.684233, 6.059149, 16.30491], [6.948854, 8.140252, 16.920279], [5.684339, 2.656512, 17.545881], [6.948864, 4.785684, 18.116692], [5.683874, 6.880749, 18.711158], [6.948796, 8.977778, 19.315929], [0.625917, 1.111944, 0.304967], [1.891239, 3.212355, 0.908248], [0.625917, 5.30495, 1.504697], [1.891627, 7.432969, 2.07434], [0.625917, 1.954559, 2.693616], [1.890883, 4.032802, 3.317286], [0.625917, 6.162445, 3.835256], [1.88655, 0.710451, 4.457554], [6.950796, 7.340197, 14.474301], [6.948649, 3.10527, 13.493704], [5.684826, 5.16732, 13.951345], [0.625917, 6.929285, 12.367126], [6.949026, 8.980564, 11.877314], [0.625917, 3.619514, 11.42922], [6.949272, 5.651608, 10.683766], [0.625917, 7.753238, 10.038528], [6.948057, 2.347405, 9.604223], [0.625917, 4.433781, 8.938615], [6.959375, 6.48006, 8.206713], [0.625917, 1.100391, 7.767494], [6.960726, 3.138462, 7.249827], [1.883859, 4.92456, 5.676509], [0.625917, 6.994165, 6.128143], [0.625917, 2.751998, 5.141199], [0.625917, 9.383958, 15.152405], [1.890303, 3.928815, 15.785954], [0.625917, 6.058074, 16.303794], [1.890519, 8.140252, 16.920279], [0.625917, 2.656529, 17.546036], [1.890508, 4.785684, 18.116692], [0.625917, 6.880286, 18.710111], [1.890577, 8.977778, 19.315929], [3.155442, 1.112394, 0.304505], [4.419686, 3.212895, 0.912098], [3.155554, 5.305505, 1.507065], [4.419686, 7.432532, 2.075505], [3.155103, 1.952459, 2.69741], [4.419686, 4.032133, 3.324449], [3.154694, 6.160498, 3.842424], [4.419686, 0.707704, 4.459425], [1.888577, 7.340197, 14.474301], [1.890724, 3.10527, 13.493704], [0.625917, 5.166432, 13.947521], [3.148625, 6.933996, 12.377185], [1.890347, 8.980564, 11.877314], [3.154649, 3.616456, 11.425423], [1.8901, 5.651608, 10.683766], [3.152185, 7.739125, 10.043181], [1.891316, 2.347405, 9.604223], [3.147954, 4.429336, 8.95518], [1.879997, 6.48006, 8.206713], [3.152531, 1.103097, 7.774007], [1.878647, 3.138462, 7.249827], [4.419686, 4.926663, 5.67424], [3.14702, 7.009195, 6.125115], [3.15322, 2.746764, 5.148609], [3.155328, 9.383885, 15.151514], [4.419686, 3.929342, 15.787859], [3.15514, 6.059149, 16.30491], [4.419686, 8.140629, 16.919853], [3.155033, 2.656512, 17.545881], [4.419686, 4.786497, 18.118372], [3.155498, 6.880749, 18.711158], [4.419686, 8.978228, 19.316383], [5.68393, 1.112394, 0.304505], [6.948134, 3.212355, 0.908248], [5.683818, 5.305505, 1.507065], [6.947745, 7.432969, 2.07434], [5.68427, 1.952459, 2.69741], [6.948489, 4.032802, 3.317286], [5.684678, 6.160498, 3.842424], [6.952823, 0.710451, 4.457554], [4.419686, 7.340046, 14.473832], [4.419686, 3.110943, 13.494038], [3.154547, 5.16732, 13.951345], [5.690748, 6.933996, 12.377185], [4.419686, 8.97295, 11.896054], [5.684724, 3.616456, 11.425423], [4.419686, 5.652557, 10.719236], [5.687188, 7.739125, 10.043181], [4.419686, 2.318692, 9.625397], [5.691419, 4.429336, 8.95518], [4.419686, 6.507614, 8.215498], [5.686842, 1.103097, 7.774007], [4.419686, 3.11772, 7.254414], [6.955513, 4.92456, 5.676509], [5.692353, 7.009195, 6.125115], [5.686153, 2.746764, 5.148609], [4.419686, 4.805375, 7.739974]]}, "relaxed_by_dft_angstrom": {"symbols": ["Cu", "Cu", "Cu", "Cu", "Cu", "Cu", "Cu", "Cu", "Cu", "Cu", "Cu", "Cu", "Cu", "Cu", "Cu", "Cu", "Cu", "Cu", "Cu", "Cu", "Cu", "Cu", "Cu", "Cu", "Cu", "Cu", "Cu", "Cu", "Cu", "Cu", "Cu", "Cu", "Cu", "Cu", "Cu", "Cu", "Cu", "Cu", "Cu", "Cu", "Cu", "Cu", "Cu", "Cu", "Cu", "Cu", "Cu", "Cu", "Cu", "Cu", "Cu", "Cu", "Cu", "Cu", "Cu", "Cu", "Cu", "Cu", "Cu", "Cu", "Cu", "Cu", "Cu", "Cu", "Cu", "Cu", "Cu", "Cu", "Cu", "Cu", "Cu", "Cu", "Cu", "Cu", "Cu", "Cu", "Cu", "Cu", "Cu", "Cu", "Cu", "Cu", "Cu", "Cu", "Cu", "Cu", "Cu", "Cu", "Cu", "Cu", "Cu", "Cu", "Cu", "Cu", "Cu", "Cu", "H"], "cell": [[7.587539, 0.0, 0.0], [0.0, 7.587539, 0.0], [0.0, 2.402721, 19.598203]], "positions": [[5.683772, 9.388431, 15.150451], [6.949218, 3.928451, 15.784754], [5.684663, 6.058705, 16.309476], [6.948526, 8.144252, 16.920651], [5.684086, 2.657909, 17.542684], [6.94904, 4.78581, 18.118736], [5.684011, 6.881407, 18.709644], [6.94836, 8.980148, 19.316037], [0.625917, 1.109409, 0.304905], [1.891068, 3.209906, 0.909431], [0.625917, 5.303843, 1.499128], [1.891494, 7.43177, 2.076893], [0.625917, 1.949057, 2.694105], [1.890853, 4.033608, 3.310713], [0.625917, 6.162011, 3.835126], [1.886842, 0.704714, 4.461109], [6.950833, 7.337891, 14.484009], [6.949243, 3.113479, 13.489383], [5.685491, 5.172145, 13.961632], [0.625917, 6.931742, 12.370641], [6.948091, 8.986625, 11.87286], [0.625917, 3.619646, 11.416365], [6.948637, 5.656405, 10.679401], [0.625917, 7.760859, 10.045958], [6.948163, 2.346015, 9.598444], [0.625917, 4.435081, 8.93314], [6.959374, 6.48734, 8.222356], [0.625917, 1.092144, 7.770851], [6.960806, 3.128763, 7.244019], [1.884363, 4.915085, 5.661809], [0.625917, 6.979939, 6.133705], [0.625917, 2.754089, 5.129418], [0.625917, 9.387845, 15.151171], [1.890154, 3.928451, 15.784754], [0.625917, 6.058435, 16.30774], [1.890846, 8.144252, 16.920651], [0.625917, 2.65763, 17.543455], [1.890333, 4.78581, 18.118736], [0.625917, 6.880902, 18.708144], [1.891013, 8.980148, 19.316037], [3.155358, 1.110447, 0.303141], [4.419686, 3.210799, 0.915254], [3.155387, 5.304834, 1.503062], [4.419686, 7.431376, 2.077325], [3.155621, 1.946954, 2.697943], [4.419686, 4.033874, 3.319216], [3.154566, 6.161769, 3.843609], [4.419686, 0.701487, 4.464014], [1.88854, 7.337891, 14.484009], [1.890129, 3.113479, 13.489383], [0.625917, 5.171684, 13.959443], [3.149065, 6.937146, 12.380464], [1.891282, 8.986625, 11.87286], [3.154255, 3.617325, 11.416173], [1.890736, 5.656405, 10.679401], [3.151949, 7.743509, 10.050629], [1.89121, 2.346015, 9.598444], [3.145874, 4.424778, 8.955013], [1.879999, 6.48734, 8.222356], [3.153202, 1.099043, 7.782304], [1.878566, 3.128763, 7.244019], [4.419686, 4.921439, 5.663938], [3.144912, 6.998854, 6.132977], [3.152469, 2.751129, 5.134836], [3.1556, 9.388431, 15.150451], [4.419686, 3.930798, 15.787203], [3.15471, 6.058705, 16.309476], [4.419686, 8.144408, 16.919857], [3.155287, 2.657909, 17.542684], [4.419686, 4.787631, 18.121881], [3.155362, 6.881407, 18.709644], [4.419686, 8.97984, 19.316887], [5.684014, 1.110447, 0.303141], [6.948304, 3.209906, 0.909431], [5.683985, 5.304834, 1.503062], [6.947879, 7.43177, 2.076893], [5.683752, 1.946954, 2.697943], [6.94852, 4.033608, 3.310713], [5.684806, 6.161769, 3.843609], [6.952531, 0.704714, 4.461109], [4.419686, 7.336194, 14.484278], [4.419686, 3.119198, 13.491096], [3.153881, 5.172145, 13.961632], [5.690308, 6.937146, 12.380464], [4.419686, 8.979433, 11.892299], [5.685117, 3.617325, 11.416173], [4.419686, 5.654719, 10.715468], [5.687423, 7.743509, 10.050629], [4.419686, 2.319037, 9.622208], [5.693499, 4.424778, 8.955013], [4.419686, 6.506617, 8.230565], [5.68617, 1.099043, 7.782304], [4.419686, 3.113016, 7.250039], [6.955009, 4.915085, 5.661809], [5.69446, 6.998854, 6.132977], [5.686904, 2.751129, 5.134836], [4.419686, 4.81194, 7.746348]]}}, {"cell": "Σ9(221) tilt boundary with one H", "site": "interstitial, with like sites only 2.52 Å apart, 5 neighbours at 1.77–1.80 Å and the next at 2.62", "energy_from_the_grain_eV": -0.169, "k_mesh": [4, 4, 2], "energy_eV": -636608.0545623878, "stress_GPa": [[0.6372, -0.0, -0.0], [-0.0, -0.757, -0.0442], [-0.0, -0.0442, -0.7134]], "total_site_moment_bohr_magnetons": 0.0, "start_made_by": "relaxation in the learned potential PET-OMat", "start_angstrom": {"symbols": ["Cu", "Cu", "Cu", "Cu", "Cu", "Cu", "Cu", "Cu", "Cu", "Cu", "Cu", "Cu", "Cu", "Cu", "Cu", "Cu", "Cu", "Cu", "Cu", "Cu", "Cu", "Cu", "Cu", "Cu", "Cu", "Cu", "Cu", "Cu", "Cu", "Cu", "Cu", "Cu", "Cu", "Cu", "Cu", "Cu", "Cu", "Cu", "Cu", "Cu", "Cu", "Cu", "Cu", "Cu", "Cu", "Cu", "Cu", "Cu", "Cu", "Cu", "Cu", "Cu", "Cu", "Cu", "Cu", "Cu", "Cu", "Cu", "Cu", "Cu", "Cu", "Cu", "Cu", "Cu", "Cu", "Cu", "Cu", "Cu", "Cu", "Cu", "Cu", "Cu", "Cu", "Cu", "Cu", "Cu", "Cu", "Cu", "Cu", "Cu", "Cu", "Cu", "Cu", "Cu", "Cu", "Cu", "Cu", "Cu", "Cu", "Cu", "Cu", "Cu", "Cu", "Cu", "Cu", "Cu", "H"], "cell": [[7.587539, 0.0, 0.0], [0.0, 7.587539, 0.0], [0.0, 2.402721, 19.598203]], "positions": [[5.691801, 9.375566, 15.167735], [6.95232, 3.918824, 15.788362], [5.691942, 6.049284, 16.319165], [6.954911, 8.129598, 16.92893], [5.689053, 2.648714, 17.555953], [6.954357, 4.775896, 18.123504], [5.688754, 6.872019, 18.720901], [6.953494, 8.969954, 19.322081], [0.630234, 1.103702, 0.311438], [1.894502, 3.20374, 0.91582], [0.630234, 5.297411, 1.509326], [1.894897, 7.427168, 2.080128], [0.630234, 1.945445, 2.704256], [1.894773, 4.026114, 3.3232], [0.630234, 6.154967, 3.838811], [1.894701, 0.703748, 4.469101], [6.96629, 7.340022, 14.480192], [6.956182, 3.077458, 13.490332], [5.72172, 5.135592, 13.960342], [0.630234, 6.923177, 12.358113], [6.956321, 8.976246, 11.852957], [0.630234, 3.618583, 11.422289], [6.955345, 5.647751, 10.661007], [0.630234, 7.739901, 10.010499], [6.955121, 2.340645, 9.589839], [0.630234, 4.427156, 8.92957], [6.953869, 6.46011, 8.187335], [0.630234, 1.102995, 7.746321], [6.95424, 3.147339, 7.250067], [1.894788, 4.920264, 5.679534], [0.630234, 6.984269, 6.12526], [0.630234, 2.745838, 5.150736], [0.630234, 9.380739, 15.168048], [1.895688, 3.918824, 15.788362], [0.630234, 6.046217, 16.305734], [1.893096, 8.129598, 16.92893], [0.630234, 2.649958, 17.551256], [1.89365, 4.775896, 18.123504], [0.630234, 6.870136, 18.715578], [1.894514, 8.969954, 19.322081], [3.159249, 1.105306, 0.31239], [4.424004, 3.204058, 0.917333], [3.159329, 5.29824, 1.511601], [4.424004, 7.427211, 2.079328], [3.15949, 1.945556, 2.704946], [4.424004, 4.026484, 3.323777], [3.159249, 6.15587, 3.839948], [4.424004, 0.703419, 4.47014], [1.881718, 7.340022, 14.480192], [1.891826, 3.077458, 13.490332], [0.630234, 5.154789, 13.940605], [3.129428, 6.936126, 12.345887], [1.891686, 8.976246, 11.852957], [3.158497, 3.61768, 11.417401], [1.892663, 5.647751, 10.661007], [3.15726, 7.743067, 10.008935], [1.892886, 2.340645, 9.589839], [3.156247, 4.426045, 8.926057], [1.894138, 6.46011, 8.187335], [3.159312, 1.10544, 7.745407], [1.893767, 3.147339, 7.250067], [4.424004, 4.922553, 5.67845], [3.157888, 6.985281, 6.126241], [3.159285, 2.745858, 5.150504], [3.156207, 9.375566, 15.167735], [4.424004, 3.917924, 15.792425], [3.156065, 6.049284, 16.319165], [4.424004, 8.12903, 16.925701], [3.158954, 2.648714, 17.555953], [4.424004, 4.776617, 18.12504], [3.159253, 6.872019, 18.720901], [4.424004, 8.969266, 19.320914], [5.688759, 1.105306, 0.31239], [6.953506, 3.20374, 0.91582], [5.688679, 5.29824, 1.511601], [6.953111, 7.427168, 2.080128], [5.688517, 1.945556, 2.704946], [6.953235, 4.026114, 3.3232], [5.688758, 6.15587, 3.839948], [6.953307, 0.703748, 4.469101], [4.424004, 7.355822, 14.491894], [4.424004, 3.063436, 13.493413], [3.126287, 5.135592, 13.960342], [5.718579, 6.936126, 12.345887], [4.424004, 8.982858, 11.834108], [5.68951, 3.61768, 11.417401], [4.424004, 5.654443, 10.633908], [5.690748, 7.743067, 10.008935], [4.424004, 2.34537, 9.582385], [5.691761, 4.426045, 8.926057], [4.424004, 6.461762, 8.182608], [5.688696, 1.10544, 7.745407], [4.424004, 3.150337, 7.247278], [6.953219, 4.920264, 5.679534], [5.690119, 6.985281, 6.126241], [5.688723, 2.745858, 5.150504], [4.424004, 6.101066, 13.217577]]}, "relaxed_by_dft_angstrom": {"symbols": ["Cu", "Cu", "Cu", "Cu", "Cu", "Cu", "Cu", "Cu", "Cu", "Cu", "Cu", "Cu", "Cu", "Cu", "Cu", "Cu", "Cu", "Cu", "Cu", "Cu", "Cu", "Cu", "Cu", "Cu", "Cu", "Cu", "Cu", "Cu", "Cu", "Cu", "Cu", "Cu", "Cu", "Cu", "Cu", "Cu", "Cu", "Cu", "Cu", "Cu", "Cu", "Cu", "Cu", "Cu", "Cu", "Cu", "Cu", "Cu", "Cu", "Cu", "Cu", "Cu", "Cu", "Cu", "Cu", "Cu", "Cu", "Cu", "Cu", "Cu", "Cu", "Cu", "Cu", "Cu", "Cu", "Cu", "Cu", "Cu", "Cu", "Cu", "Cu", "Cu", "Cu", "Cu", "Cu", "Cu", "Cu", "Cu", "Cu", "Cu", "Cu", "Cu", "Cu", "Cu", "Cu", "Cu", "Cu", "Cu", "Cu", "Cu", "Cu", "Cu", "Cu", "Cu", "Cu", "Cu", "H"], "cell": [[7.587539, 0.0, 0.0], [0.0, 7.587539, 0.0], [0.0, 2.402721, 19.598203]], "positions": [[5.692013, 9.379637, 15.162099], [6.952123, 3.91654, 15.789174], [5.691536, 6.048315, 16.32492], [6.954641, 8.133412, 16.928321], [5.689657, 2.64838, 17.553617], [6.954411, 4.776802, 18.127293], [5.688493, 6.874169, 18.71859], [6.95362, 8.972018, 19.324343], [0.630234, 1.101586, 0.311374], [1.894587, 3.202589, 0.916914], [0.630234, 5.296269, 1.505672], [1.895423, 7.426081, 2.083383], [0.630234, 1.94101, 2.704269], [1.894874, 4.026373, 3.317711], [0.630234, 6.154924, 3.839073], [1.894777, 0.698599, 4.472132], [6.965705, 7.336612, 14.490692], [6.956443, 3.089613, 13.483829], [5.722681, 5.142925, 13.974872], [0.630234, 6.925201, 12.363482], [6.957023, 8.982517, 11.848126], [0.630234, 3.614193, 11.405851], [6.956046, 5.648975, 10.657935], [0.630234, 7.742057, 10.020216], [6.954912, 2.337925, 9.583109], [0.630234, 4.42583, 8.92769], [6.95395, 6.464518, 8.200988], [0.630234, 1.096444, 7.753238], [6.954422, 3.142018, 7.246045], [1.894474, 4.913378, 5.667667], [0.630234, 6.973796, 6.130899], [0.630234, 2.749085, 5.139997], [0.630234, 9.384885, 15.166008], [1.895885, 3.91654, 15.789174], [0.630234, 6.045278, 16.312739], [1.893367, 8.133412, 16.928321], [0.630234, 2.649935, 17.549825], [1.893596, 4.776802, 18.127293], [0.630234, 6.872549, 18.713643], [1.894387, 8.972018, 19.324343], [3.159582, 1.103496, 0.312038], [4.424004, 3.203161, 0.918476], [3.1593, 5.297327, 1.50878], [4.424004, 7.425383, 2.082828], [3.159291, 1.941134, 2.705049], [4.424004, 4.02678, 3.319255], [3.158988, 6.155574, 3.841737], [4.424004, 0.697586, 4.471755], [1.882302, 7.336612, 14.490692], [1.891564, 3.089613, 13.483829], [0.630234, 5.162815, 13.955268], [3.127016, 6.942507, 12.348702], [1.890984, 8.982517, 11.848126], [3.157672, 3.615014, 11.401857], [1.891961, 5.648975, 10.657935], [3.159143, 7.745504, 10.015596], [1.893095, 2.337925, 9.583109], [3.156745, 4.424471, 8.925879], [1.894058, 6.464518, 8.200988], [3.159564, 1.100079, 7.75075], [1.893585, 3.142018, 7.246045], [4.424004, 4.916131, 5.668396], [3.157222, 6.975376, 6.132212], [3.159447, 2.748444, 5.140323], [3.155994, 9.379637, 15.162099], [4.424004, 3.916059, 15.793253], [3.156471, 6.048315, 16.32492], [4.424004, 8.134316, 16.924995], [3.15835, 2.64838, 17.553617], [4.424004, 4.776244, 18.128177], [3.159515, 6.874169, 18.71859], [4.424004, 8.971823, 19.321812], [5.688426, 1.103496, 0.312038], [6.953421, 3.202589, 0.916914], [5.688707, 5.297327, 1.50878], [6.952585, 7.426081, 2.083383], [5.688717, 1.941134, 2.705049], [6.953133, 4.026373, 3.317711], [5.68902, 6.155574, 3.841737], [6.95323, 0.698599, 4.472132], [4.424004, 7.352368, 14.503169], [4.424004, 3.077223, 13.487377], [3.125327, 5.142925, 13.974872], [5.720991, 6.942507, 12.348702], [4.424004, 8.992364, 11.832283], [5.690335, 3.615014, 11.401857], [4.424004, 5.655936, 10.632319], [5.688865, 7.745504, 10.015596], [4.424004, 2.343269, 9.576584], [5.691263, 4.424471, 8.925879], [4.424004, 6.465473, 8.193467], [5.688444, 1.100079, 7.75075], [4.424004, 3.144888, 7.243161], [6.953534, 4.913378, 5.667667], [5.690785, 6.975376, 6.132212], [5.68856, 2.748444, 5.140323], [4.424004, 6.102477, 13.209806]]}}, {"cell": "Σ9(221) tilt boundary with one H", "site": "in place of one Cu, 1.0 Å from site 2, with like sites only 2.53 Å apart, 3 neighbours at 1.68–1.71 Å and the next at 2.57", "energy_from_the_grain_eV": 0.372, "k_mesh": [4, 4, 2], "energy_eV": -629976.2695542703, "stress_GPa": [[1.557, -0.0, -0.0], [-0.0, 0.2732, -0.4439], [-0.0, -0.4439, 0.8303]], "total_site_moment_bohr_magnetons": 0.0, "start_made_by": "relaxation in the learned potential PET-OMat", "start_angstrom": {"symbols": ["Cu", "Cu", "Cu", "Cu", "Cu", "Cu", "Cu", "Cu", "Cu", "Cu", "Cu", "Cu", "Cu", "Cu", "Cu", "Cu", "Cu", "Cu", "Cu", "Cu", "Cu", "Cu", "Cu", "Cu", "Cu", "Cu", "Cu", "Cu", "Cu", "Cu", "Cu", "Cu", "Cu", "Cu", "Cu", "Cu", "Cu", "Cu", "Cu", "Cu", "Cu", "Cu", "Cu", "Cu", "Cu", "Cu", "Cu", "Cu", "Cu", "Cu", "Cu", "Cu", "Cu", "Cu", "Cu", "Cu", "Cu", "Cu", "Cu", "Cu", "H", "Cu", "Cu", "Cu", "Cu", "Cu", "Cu", "Cu", "Cu", "Cu", "Cu", "Cu", "Cu", "Cu", "Cu", "Cu", "Cu", "Cu", "Cu", "Cu", "Cu", "Cu", "Cu", "Cu", "Cu", "Cu", "Cu", "Cu", "Cu", "Cu", "Cu", "Cu", "Cu", "Cu", "Cu", "Cu"], "cell": [[7.587539, 0.0, 0.0], [0.0, 7.587539, 0.0], [0.0, 2.402721, 19.598203]], "positions": [[5.689064, 9.390409, 15.151396], [6.954771, 3.932741, 15.7841], [5.689064, 6.054225, 16.313119], [6.954192, 8.136839, 16.930403], [5.689064, 2.650741, 17.554687], [6.953462, 4.773517, 18.131197], [5.689064, 6.867676, 18.724318], [6.955472, 8.964593, 19.334051], [0.631849, 1.097704, 0.333024], [1.895295, 3.190336, 0.947264], [0.633499, 5.280352, 1.534837], [1.895295, 7.411089, 2.105304], [0.633014, 1.929437, 2.749196], [1.895295, 4.013523, 3.397835], [0.644373, 6.118334, 3.868555], [1.895295, 0.654583, 4.503261], [6.954263, 7.342047, 14.482069], [6.959489, 3.120021, 13.484908], [5.689064, 5.181925, 13.93826], [0.635682, 6.995775, 12.362392], [6.948541, 9.022359, 11.844526], [0.634341, 3.655346, 11.391525], [6.964831, 5.705875, 10.682], [0.62856, 7.820873, 9.994603], [6.962891, 2.386799, 9.574508], [0.655346, 4.47973, 8.89684], [6.950749, 6.510995, 8.216011], [0.6405, 1.175753, 7.663248], [6.952112, 3.219266, 7.282068], [1.895295, 4.616099, 6.513102], [0.664281, 6.88452, 6.15997], [0.636151, 2.718449, 5.2284], [0.63132, 9.390031, 15.156529], [1.895295, 3.933058, 15.780122], [0.630432, 6.053517, 16.312582], [1.895295, 8.135781, 16.93316], [0.631627, 2.65334, 17.557738], [1.895295, 4.775349, 18.132567], [0.631206, 6.866179, 18.732121], [1.895295, 8.96511, 19.336076], [3.158741, 1.097704, 0.333024], [4.42641, 3.187056, 0.93419], [3.157091, 5.280352, 1.534837], [4.421332, 7.412021, 2.103447], [3.157575, 1.929437, 2.749196], [4.42071, 3.99484, 3.341414], [3.146216, 6.118334, 3.868555], [4.411267, 0.669878, 4.523032], [1.895295, 7.340797, 14.485573], [1.895295, 3.114168, 13.478014], [0.631949, 5.187952, 13.924146], [3.154908, 6.995775, 12.362392], [1.895295, 9.038898, 11.806468], [3.156249, 3.655346, 11.391525], [1.895295, 5.707329, 10.678109], [3.162029, 7.820873, 9.994603], [1.895295, 2.400334, 9.490429], [3.135243, 4.47973, 8.89684], [1.895295, 6.554104, 8.250102], [3.15009, 1.175753, 7.663248], [1.895295, 2.902385, 6.341995], [4.411455, 4.903012, 5.648995], [3.126308, 6.88452, 6.15997], [3.154439, 2.718449, 5.2284], [3.159269, 9.390031, 15.156529], [4.423358, 3.932741, 15.7841], [3.160158, 6.053517, 16.312582], [4.423937, 8.136839, 16.930403], [3.158962, 2.65334, 17.557738], [4.424667, 4.773517, 18.131197], [3.159383, 6.866179, 18.732121], [4.422657, 8.964593, 19.334051], [5.689064, 1.092128, 0.326463], [6.951719, 3.187056, 0.93419], [5.689064, 5.280762, 1.522543], [6.956797, 7.412021, 2.103447], [5.689064, 1.911448, 2.736654], [6.957419, 3.99484, 3.341414], [5.689064, 6.141191, 3.849234], [6.966862, 0.669878, 4.523032], [4.423866, 7.342047, 14.482069], [4.41864, 3.120021, 13.484908], [3.158641, 5.187952, 13.924146], [5.689064, 6.974785, 12.369626], [4.429588, 9.022359, 11.844526], [5.689064, 3.6684, 11.423888], [4.413298, 5.705875, 10.682], [5.689064, 7.790101, 10.012964], [4.415238, 2.386799, 9.574508], [5.689064, 4.479548, 8.971496], [4.42738, 6.510995, 8.216011], [5.689064, 1.151058, 7.709914], [4.426016, 3.219266, 7.282068], [6.966674, 4.903012, 5.648995], [5.689064, 6.945917, 6.153401], [5.689064, 2.71753, 5.186215]]}, "relaxed_by_dft_angstrom": {"symbols": ["Cu", "Cu", "Cu", "Cu", "Cu", "Cu", "Cu", "Cu", "Cu", "Cu", "Cu", "Cu", "Cu", "Cu", "Cu", "Cu", "Cu", "Cu", "Cu", "Cu", "Cu", "Cu", "Cu", "Cu", "Cu", "Cu", "Cu", "Cu", "Cu", "Cu", "Cu", "Cu", "Cu", "Cu", "Cu", "Cu", "Cu", "Cu", "Cu", "Cu", "Cu", "Cu", "Cu", "Cu", "Cu", "Cu", "Cu", "Cu", "Cu", "Cu", "Cu", "Cu", "Cu", "Cu", "Cu", "Cu", "Cu", "Cu", "Cu", "Cu", "H", "Cu", "Cu", "Cu", "Cu", "Cu", "Cu", "Cu", "Cu", "Cu", "Cu", "Cu", "Cu", "Cu", "Cu", "Cu", "Cu", "Cu", "Cu", "Cu", "Cu", "Cu", "Cu", "Cu", "Cu", "Cu", "Cu", "Cu", "Cu", "Cu", "Cu", "Cu", "Cu", "Cu", "Cu", "Cu"], "cell": [[7.587539, 0.0, 0.0], [0.0, 7.587539, 0.0], [0.0, 2.402721, 19.598203]], "positions": [[5.689064, 9.39508, 15.148791], [6.954198, 3.932185, 15.783449], [5.689064, 6.053125, 16.318551], [6.954211, 8.140869, 16.929322], [5.689064, 2.650836, 17.551831], [6.952383, 4.772598, 18.135064], [5.689064, 6.869388, 18.720987], [6.954549, 8.964767, 19.335274], [0.631635, 1.093715, 0.331856], [1.895295, 3.189057, 0.943072], [0.632996, 5.280529, 1.527637], [1.895295, 7.409579, 2.106316], [0.633772, 1.927338, 2.745198], [1.895295, 4.016161, 3.376363], [0.645342, 6.117671, 3.867893], [1.895295, 0.652406, 4.500666], [6.95416, 7.339429, 14.493655], [6.960291, 3.129562, 13.480201], [5.689064, 5.186997, 13.951876], [0.634724, 6.9967, 12.368404], [6.948031, 9.02694, 11.842867], [0.63422, 3.652519, 11.378459], [6.963698, 5.707318, 10.681502], [0.629137, 7.82008, 10.005863], [6.962431, 2.383481, 9.572608], [0.652752, 4.478456, 8.900747], [6.950737, 6.512524, 8.226017], [0.635125, 1.159854, 7.68307], [6.954731, 3.21183, 7.277437], [1.895295, 4.615695, 6.529851], [0.664191, 6.880085, 6.161599], [0.629223, 2.726642, 5.205767], [0.631217, 9.395799, 15.155296], [1.895295, 3.930867, 15.781692], [0.630264, 6.052228, 16.318844], [1.895295, 8.140071, 16.931482], [0.630801, 2.653158, 17.555955], [1.895295, 4.775459, 18.135726], [0.630802, 6.867197, 18.727607], [1.895295, 8.966124, 19.334962], [3.158954, 1.093715, 0.331856], [4.426744, 3.185578, 0.932971], [3.157594, 5.280529, 1.527637], [4.4206, 7.409423, 2.106854], [3.156817, 1.927338, 2.745198], [4.420582, 3.999488, 3.335166], [3.145248, 6.117671, 3.867893], [4.410617, 0.664113, 4.520695], [1.895295, 7.338147, 14.496681], [1.895295, 3.126069, 13.473321], [0.632522, 5.193558, 13.941165], [3.155866, 6.9967, 12.368404], [1.895295, 9.042749, 11.806606], [3.15637, 3.652519, 11.378459], [1.895295, 5.710246, 10.678955], [3.161453, 7.82008, 10.005863], [1.895295, 2.398296, 9.490673], [3.137838, 4.478456, 8.900747], [1.895295, 6.552566, 8.258052], [3.155464, 1.159854, 7.68307], [1.895295, 2.91679, 6.298721], [4.411367, 4.902176, 5.646132], [3.126399, 6.880085, 6.161599], [3.161366, 2.726642, 5.205767], [3.159372, 9.395799, 15.155296], [4.423931, 3.932185, 15.783449], [3.160325, 6.052228, 16.318844], [4.423918, 8.140869, 16.929322], [3.159789, 2.653158, 17.555955], [4.425745, 4.772598, 18.135064], [3.159788, 6.867197, 18.727607], [4.42358, 8.964767, 19.335274], [5.689064, 1.087748, 0.326932], [6.951384, 3.185578, 0.932971], [5.689064, 5.278151, 1.520793], [6.957529, 7.409423, 2.106854], [5.689064, 1.909388, 2.735333], [6.957546, 3.999488, 3.335166], [5.689064, 6.141472, 3.851121], [6.967512, 0.664113, 4.520695], [4.423969, 7.339429, 14.493655], [4.417838, 3.129562, 13.480201], [3.158068, 5.193558, 13.941165], [5.689064, 6.977785, 12.374996], [4.430098, 9.02694, 11.842867], [5.689064, 3.663963, 11.410818], [4.414431, 5.707318, 10.681502], [5.689064, 7.790066, 10.019629], [4.415698, 2.383481, 9.572608], [5.689064, 4.476327, 8.968595], [4.427392, 6.512524, 8.226017], [5.689064, 1.147859, 7.720116], [4.423398, 3.21183, 7.277437], [6.966762, 4.902176, 5.646132], [5.689064, 6.94335, 6.159371], [5.689064, 2.72165, 5.176782]]}}, {"cell": "clean Σ5(100) twist boundary", "dft_version": "0.2.0", "k_mesh": [4, 4, 2], "energy_eV": -663116.5369925527, "stress_GPa": [[1.9178, -0.0, -0.0], [-0.0, 1.9178, -0.0], [-0.0, -0.0, 0.3681]], "total_site_moment_bohr_magnetons": 0.0, "start_made_by": "relaxation in the learned potential PET-OMat", "start_angstrom": {"symbols": ["Cu", "Cu", "Cu", "Cu", "Cu", "Cu", "Cu", "Cu", "Cu", "Cu", "Cu", "Cu", "Cu", "Cu", "Cu", "Cu", "Cu", "Cu", "Cu", "Cu", "Cu", "Cu", "Cu", "Cu", "Cu", "Cu", "Cu", "Cu", "Cu", "Cu", "Cu", "Cu", "Cu", "Cu", "Cu", "Cu", "Cu", "Cu", "Cu", "Cu", "Cu", "Cu", "Cu", "Cu", "Cu", "Cu", "Cu", "Cu", "Cu", "Cu", "Cu", "Cu", "Cu", "Cu", "Cu", "Cu", "Cu", "Cu", "Cu", "Cu", "Cu", "Cu", "Cu", "Cu", "Cu", "Cu", "Cu", "Cu", "Cu", "Cu", "Cu", "Cu", "Cu", "Cu", "Cu", "Cu", "Cu", "Cu", "Cu", "Cu", "Cu", "Cu", "Cu", "Cu", "Cu", "Cu", "Cu", "Cu", "Cu", "Cu", "Cu", "Cu", "Cu", "Cu", "Cu", "Cu", "Cu", "Cu", "Cu", "Cu"], "cell": [[7.587539, -2.52918, 0.0], [2.52918, 7.587539, 0.0], [0.0, 0.0, 18.470154]], "positions": [[7.261656, 2.404228, 14.941692], [2.287667, 2.34322, 14.941692], [2.275986, 4.945088, 14.718425], [9.851844, 5.017777, 14.941692], [7.407034, -0.10159, 14.941692], [8.618643, 3.662441, 16.676034], [3.520868, 3.698556, 16.676034], [6.051698, 1.131611, 16.676034], [1.011396, 1.151319, 16.74681], [8.616992, 1.171027, 16.676034], [9.851674, 4.936952, 0.010568], [7.326209, -0.10142, 0.010568], [7.342481, 2.404058, 0.010568], [2.287837, 2.424045, 0.010568], [2.275986, 4.945088, 0.010568], [1.011396, 1.151319, 1.74448], [8.616992, 1.171027, 1.815255], [8.618643, 3.662441, 1.815255], [3.520868, 3.698556, 1.815255], [6.051698, 1.131611, 1.815255], [2.287667, 2.34322, 3.549598], [2.275986, 4.945088, 3.772865], [4.793484, 2.488598, 3.549598], [7.407034, -0.10159, 3.549598], [7.261656, 2.404228, 3.549598], [8.144241, 2.110033, 12.784675], [2.581862, 3.225805, 12.784675], [9.557648, 4.135192, 12.784675], [6.524449, 0.192605, 12.784675], [1.011396, 1.151319, 13.007942], [2.275986, 4.945088, 10.979556], [4.32593, 3.430202, 11.050332], [6.320052, 1.936674, 11.050332], [8.348638, 0.365964, 11.050332], [7.81358, 3.930795, 11.050332], [6.58921, 0.144246, 9.245645], [1.011396, 1.151319, 9.245645], [8.07948, 2.158392, 9.245645], [2.533503, 3.161043, 9.245645], [9.606008, 4.199954, 9.245645], [8.348638, 0.365964, 7.440958], [2.755221, 1.401616, 7.440958], [2.275986, 4.945088, 7.511734], [4.32593, 3.430202, 7.440958], [6.320052, 1.936674, 7.440958], [2.581862, 3.225805, 5.706615], [9.557648, 4.135192, 5.706615], [6.524449, 0.192605, 5.706615], [1.011396, 1.151319, 5.483348], [8.144241, 2.110033, 5.706615], [2.203297, -0.124952, 14.941692], [7.346026, 4.872399, 14.941692], [4.805165, -0.113271, 14.718425], [4.793484, 2.488598, 14.941692], [4.877854, 4.956769, 14.941692], [3.560284, 1.133261, 16.676034], [6.050047, -1.359803, 16.676034], [3.522518, 6.18997, 16.676034], [6.069755, 3.680498, 16.74681], [6.087813, 6.229386, 16.676034], [4.793315, 2.407773, 0.010568], [4.797029, 4.956939, 0.010568], [2.284122, -0.125121, 0.010568], [7.346196, 4.953224, 0.010568], [4.805165, -0.113271, 0.010568], [6.069755, 3.680498, 1.74448], [6.087813, 6.229386, 1.815255], [3.560284, 1.133261, 1.815255], [6.050047, -1.359803, 1.815255], [3.522518, 6.18997, 1.815255], [7.346026, 4.872399, 3.549598], [4.805165, -0.113271, 3.772865], [9.851844, 5.017777, 3.549598], [4.877854, 4.956769, 3.549598], [2.203297, -0.124952, 3.549598], [3.085882, -0.419147, 12.784675], [7.640221, 5.754985, 12.784675], [4.499289, 1.606012, 12.784675], [3.995269, 5.250964, 12.784675], [6.069755, 3.680498, 13.007942], [4.805165, -0.113271, 10.979556], [6.85511, -1.628157, 11.050332], [3.790872, 6.995033, 11.050332], [5.819459, 5.424323, 11.050332], [2.755221, 1.401616, 11.050332], [4.060031, 5.202605, 9.245645], [6.069755, 3.680498, 9.245645], [3.021121, -0.370788, 9.245645], [7.591862, 5.690223, 9.245645], [4.547649, 1.670774, 9.245645], [5.819459, 5.424323, 7.440958], [7.81358, 3.930795, 7.440958], [4.805165, -0.113271, 7.511734], [6.85511, -1.628157, 7.440958], [3.790872, 6.995033, 7.440958], [7.640221, 5.754985, 5.706615], [4.499289, 1.606012, 5.706615], [3.995269, 5.250964, 5.706615], [6.069755, 3.680498, 5.483348], [3.085882, -0.419147, 5.706615]]}, "relaxed_by_dft_angstrom": {"symbols": ["Cu", "Cu", "Cu", "Cu", "Cu", "Cu", "Cu", "Cu", "Cu", "Cu", "Cu", "Cu", "Cu", "Cu", "Cu", "Cu", "Cu", "Cu", "Cu", "Cu", "Cu", "Cu", "Cu", "Cu", "Cu", "Cu", "Cu", "Cu", "Cu", "Cu", "Cu", "Cu", "Cu", "Cu", "Cu", "Cu", "Cu", "Cu", "Cu", "Cu", "Cu", "Cu", "Cu", "Cu", "Cu", "Cu", "Cu", "Cu", "Cu", "Cu", "Cu", "Cu", "Cu", "Cu", "Cu", "Cu", "Cu", "Cu", "Cu", "Cu", "Cu", "Cu", "Cu", "Cu", "Cu", "Cu", "Cu", "Cu", "Cu", "Cu", "Cu", "Cu", "Cu", "Cu", "Cu", "Cu", "Cu", "Cu", "Cu", "Cu", "Cu", "Cu", "Cu", "Cu", "Cu", "Cu", "Cu", "Cu", "Cu", "Cu", "Cu", "Cu", "Cu", "Cu", "Cu", "Cu", "Cu", "Cu", "Cu", "Cu"], "cell": [[7.587539, -2.52918, 0.0], [2.52918, 7.587539, 0.0], [0.0, 0.0, 18.470154]], "positions": [[7.261656, 2.404228, 14.941692], [2.287667, 2.34322, 14.941692], [2.275986, 4.945088, 14.718425], [9.851844, 5.017777, 14.941692], [7.407034, -0.10159, 14.941692], [8.618643, 3.662441, 16.676035], [3.520868, 3.698556, 16.676035], [6.051698, 1.131611, 16.676035], [1.011396, 1.151319, 16.74681], [8.616992, 1.171027, 16.676035], [9.851674, 4.936952, 0.010568], [7.326209, -0.10142, 0.010568], [7.342481, 2.404058, 0.010568], [2.287836, 2.424045, 0.010568], [2.275986, 4.945088, 0.010568], [1.011396, 1.151319, 1.744479], [8.616992, 1.171027, 1.815255], [8.618643, 3.662441, 1.815255], [3.520868, 3.698556, 1.815255], [6.051698, 1.131611, 1.815255], [2.287667, 2.34322, 3.549598], [2.275986, 4.945088, 3.772865], [4.793484, 2.488598, 3.549598], [7.407034, -0.10159, 3.549598], [7.261656, 2.404228, 3.549598], [8.144241, 2.110032, 12.784675], [2.581862, 3.225805, 12.784675], [9.557649, 4.135192, 12.784675], [6.524449, 0.192605, 12.784675], [1.011396, 1.151319, 13.007942], [2.275986, 4.945088, 10.979556], [4.32593, 3.430202, 11.050332], [6.320052, 1.936674, 11.050332], [8.348638, 0.365964, 11.050332], [7.81358, 3.930795, 11.050332], [6.58921, 0.144246, 9.245645], [1.011396, 1.151319, 9.245645], [8.07948, 2.158392, 9.245645], [2.533503, 3.161043, 9.245645], [9.606008, 4.199954, 9.245645], [8.348638, 0.365964, 7.440958], [2.755221, 1.401616, 7.440958], [2.275986, 4.945088, 7.511733], [4.32593, 3.430202, 7.440958], [6.320052, 1.936674, 7.440958], [2.581862, 3.225805, 5.706615], [9.557649, 4.135192, 5.706615], [6.524449, 0.192605, 5.706615], [1.011396, 1.151319, 5.483348], [8.144241, 2.110032, 5.706615], [2.203297, -0.124952, 14.941692], [7.346026, 4.872399, 14.941692], [4.805165, -0.113271, 14.718425], [4.793484, 2.488598, 14.941692], [4.877854, 4.956769, 14.941692], [3.560283, 1.133261, 16.676035], [6.050047, -1.359803, 16.676035], [3.522518, 6.18997, 16.676035], [6.069755, 3.680498, 16.74681], [6.087813, 6.229386, 16.676035], [4.793315, 2.407773, 0.010568], [4.797029, 4.956939, 0.010568], [2.284122, -0.125122, 0.010568], [7.346196, 4.953224, 0.010568], [4.805165, -0.113271, 0.010568], [6.069755, 3.680498, 1.744479], [6.087813, 6.229386, 1.815255], [3.560283, 1.133261, 1.815255], [6.050047, -1.359803, 1.815255], [3.522518, 6.18997, 1.815255], [7.346026, 4.872399, 3.549598], [4.805165, -0.113271, 3.772865], [9.851844, 5.017777, 3.549598], [4.877854, 4.956769, 3.549598], [2.203297, -0.124952, 3.549598], [3.085882, -0.419147, 12.784675], [7.640221, 5.754985, 12.784675], [4.499289, 1.606012, 12.784675], [3.995269, 5.250964, 12.784675], [6.069755, 3.680498, 13.007942], [4.805165, -0.113271, 10.979556], [6.85511, -1.628158, 11.050332], [3.790872, 6.995033, 11.050332], [5.819459, 5.424323, 11.050332], [2.755221, 1.401616, 11.050332], [4.060031, 5.202605, 9.245645], [6.069755, 3.680498, 9.245645], [3.02112, -0.370788, 9.245645], [7.591862, 5.690223, 9.245645], [4.547648, 1.670774, 9.245645], [5.819459, 5.424323, 7.440958], [7.81358, 3.930795, 7.440958], [4.805165, -0.113271, 7.511733], [6.85511, -1.628158, 7.440958], [3.790872, 6.995033, 7.440958], [7.640221, 5.754985, 5.706615], [4.499289, 1.606012, 5.706615], [3.995269, 5.250964, 5.706615], [6.069755, 3.680498, 5.483348], [3.085882, -0.419147, 5.706615]]}}, {"cell": "Σ5(100) twist boundary with one H", "site": "interstitial, 4 neighbours at 1.70–1.71 Å and the next at 2.97", "energy_from_the_grain_eV": -0.193, "k_mesh": [4, 4, 2], "energy_eV": -663132.2199095661, "stress_GPa": [[1.4711, 0.0246, -0.0076], [0.0246, 1.5366, -0.0228], [-0.0076, -0.0228, -0.0494]], "total_site_moment_bohr_magnetons": 0.0, "start_made_by": "relaxation in the learned potential PET-OMat", "start_angstrom": {"symbols": ["Cu", "Cu", "Cu", "Cu", "Cu", "Cu", "Cu", "Cu", "Cu", "Cu", "Cu", "Cu", "Cu", "Cu", "Cu", "Cu", "Cu", "Cu", "Cu", "Cu", "Cu", "Cu", "Cu", "Cu", "Cu", "Cu", "Cu", "Cu", "Cu", "Cu", "Cu", "Cu", "Cu", "Cu", "Cu", "Cu", "Cu", "Cu", "Cu", "Cu", "Cu", "Cu", "Cu", "Cu", "Cu", "Cu", "Cu", "Cu", "Cu", "Cu", "Cu", "Cu", "Cu", "Cu", "Cu", "Cu", "Cu", "Cu", "Cu", "Cu", "Cu", "Cu", "Cu", "Cu", "Cu", "Cu", "Cu", "Cu", "Cu", "Cu", "Cu", "Cu", "Cu", "Cu", "Cu", "Cu", "Cu", "Cu", "Cu", "Cu", "Cu", "Cu", "Cu", "Cu", "Cu", "Cu", "Cu", "Cu", "Cu", "Cu", "Cu", "Cu", "Cu", "Cu", "Cu", "Cu", "Cu", "Cu", "Cu", "Cu", "H"], "cell": [[7.587539, -2.52918, 0.0], [2.52918, 7.587539, 0.0], [0.0, 0.0, 18.470154]], "positions": [[7.259807, 2.403433, 14.942677], [2.28889, 2.341581, 14.94359], [2.277479, 4.945795, 14.721525], [9.852488, 5.017629, 14.945258], [7.408674, -0.103681, 14.944153], [8.618988, 3.660892, 16.672944], [3.520265, 3.69745, 16.676486], [6.05289, 1.129834, 16.674472], [1.012486, 1.149447, 16.746492], [8.61607, 1.170362, 16.673596], [9.849287, 4.938899, 0.006045], [7.328331, -0.105152, 0.006158], [7.340611, 2.403936, 0.005896], [2.286168, 2.423387, 0.00585], [2.272751, 4.94379, 0.004328], [1.012481, 1.153328, 1.744584], [8.611126, 1.172137, 1.806571], [8.617293, 3.659993, 1.81047], [3.515062, 3.694118, 1.802631], [6.057487, 1.127086, 1.804958], [2.290283, 2.356059, 3.547286], [2.241697, 4.934952, 3.766113], [4.790659, 2.469627, 3.543689], [7.414765, -0.099934, 3.551407], [7.252206, 2.397106, 3.554176], [8.148825, 2.116771, 12.790947], [2.58584, 3.232432, 12.791509], [9.56027, 4.140974, 12.789842], [6.525463, 0.2004, 12.792423], [1.014183, 1.155908, 13.013575], [2.279998, 4.951981, 10.988608], [4.328891, 3.437665, 11.059179], [6.324089, 1.94343, 11.060628], [8.350316, 0.373099, 11.061503], [7.814849, 3.938242, 11.061901], [6.589804, 0.151515, 9.25905], [1.011604, 1.160348, 9.260618], [8.085433, 2.166153, 9.258787], [2.53458, 3.168621, 9.259096], [9.604947, 4.205878, 9.2589], [8.345295, 0.374646, 7.458375], [2.755256, 1.4147, 7.462315], [2.277665, 4.94888, 7.520362], [4.33175, 3.435459, 7.460675], [6.329415, 1.942869, 7.459988], [2.578268, 3.220014, 5.71766], [9.548011, 4.141217, 5.715025], [6.523178, 0.210022, 5.71077], [0.992063, 1.186052, 5.498833], [8.15145, 2.110119, 5.713539], [2.202396, -0.127652, 14.943876], [7.345244, 4.871813, 14.943314], [4.804428, -0.111274, 14.721416], [4.793353, 2.488962, 14.945694], [4.877708, 4.955591, 14.945767], [3.56019, 1.131564, 16.675921], [6.048611, -1.360473, 16.673199], [3.522345, 6.188854, 16.678486], [6.069355, 3.679771, 16.746952], [6.087284, 6.227935, 16.677618], [4.793981, 2.404559, 0.00583], [4.796424, 4.954084, 0.00946], [2.284018, -0.126129, 0.009288], [7.347708, 4.948692, 0.005908], [4.807339, -0.115215, 0.004328], [6.06981, 3.673916, 1.743491], [6.093987, 6.221313, 1.801823], [3.563802, 1.131614, 1.804271], [6.04945, -1.360663, 1.810371], [3.514517, 6.193861, 1.801308], [7.355129, 4.862411, 3.55193], [4.840066, -0.100895, 3.766467], [9.842535, 5.02479, 3.54992], [4.85592, 4.909758, 3.520896], [2.220288, -0.089327, 3.526469], [3.088488, -0.412066, 12.789333], [7.641964, 5.761973, 12.791786], [4.500982, 1.611849, 12.789406], [3.998186, 5.259715, 12.791224], [6.069984, 3.685394, 13.013683], [4.807298, -0.106399, 10.988148], [6.858332, -1.621076, 11.062156], [3.793421, 7.002079, 11.056614], [5.821923, 5.431852, 11.057482], [2.757419, 1.408912, 11.058613], [4.062569, 5.209523, 9.255658], [6.074678, 3.686799, 9.260617], [3.024365, -0.362091, 9.255486], [7.597808, 5.698992, 9.259038], [4.552126, 1.678995, 9.259115], [5.831258, 5.433128, 7.463123], [7.815635, 3.937891, 7.454575], [4.811175, -0.101988, 7.521454], [6.857515, -1.61934, 7.454475], [3.784154, 7.002771, 7.463638], [7.655513, 5.763563, 5.713015], [4.510428, 1.628934, 5.721256], [3.989504, 5.218319, 5.738476], [6.092266, 3.655707, 5.498479], [3.098558, -0.362327, 5.744049], [4.83852, 6.201921, 4.632473]]}, "relaxed_by_dft_angstrom": {"symbols": ["Cu", "Cu", "Cu", "Cu", "Cu", "Cu", "Cu", "Cu", "Cu", "Cu", "Cu", "Cu", "Cu", "Cu", "Cu", "Cu", "Cu", "Cu", "Cu", "Cu", "Cu", "Cu", "Cu", "Cu", "Cu", "Cu", "Cu", "Cu", "Cu", "Cu", "Cu", "Cu", "Cu", "Cu", "Cu", "Cu", "Cu", "Cu", "Cu", "Cu", "Cu", "Cu", "Cu", "Cu", "Cu", "Cu", "Cu", "Cu", "Cu", "Cu", "Cu", "Cu", "Cu", "Cu", "Cu", "Cu", "Cu", "Cu", "Cu", "Cu", "Cu", "Cu", "Cu", "Cu", "Cu", "Cu", "Cu", "Cu", "Cu", "Cu", "Cu", "Cu", "Cu", "Cu", "Cu", "Cu", "Cu", "Cu", "Cu", "Cu", "Cu", "Cu", "Cu", "Cu", "Cu", "Cu", "Cu", "Cu", "Cu", "Cu", "Cu", "Cu", "Cu", "Cu", "Cu", "Cu", "Cu", "Cu", "Cu", "Cu", "H"], "cell": [[7.587539, -2.52918, 0.0], [2.52918, 7.587539, 0.0], [0.0, 0.0, 18.470154]], "positions": [[7.259807, 2.403433, 14.942677], [2.28889, 2.341581, 14.94359], [2.277479, 4.945795, 14.721525], [9.852488, 5.017629, 14.945258], [7.408674, -0.103681, 14.944153], [8.618988, 3.660892, 16.672944], [3.520265, 3.69745, 16.676486], [6.05289, 1.129834, 16.674472], [1.012486, 1.149447, 16.746492], [8.61607, 1.170362, 16.673596], [9.849287, 4.938899, 0.006045], [7.328331, -0.105152, 0.006158], [7.340611, 2.403936, 0.005896], [2.286168, 2.423387, 0.00585], [2.272751, 4.94379, 0.004328], [1.012481, 1.153328, 1.744584], [8.611126, 1.172137, 1.806571], [8.617293, 3.659993, 1.81047], [3.515062, 3.694118, 1.802631], [6.057487, 1.127086, 1.804958], [2.290283, 2.356059, 3.547286], [2.241697, 4.934952, 3.766113], [4.790659, 2.469627, 3.543689], [7.414765, -0.099934, 3.551407], [7.252206, 2.397106, 3.554176], [8.148825, 2.116771, 12.790947], [2.58584, 3.232432, 12.791509], [9.56027, 4.140974, 12.789842], [6.525463, 0.2004, 12.792423], [1.014183, 1.155908, 13.013575], [2.279998, 4.951981, 10.988608], [4.328891, 3.437665, 11.059179], [6.324089, 1.94343, 11.060628], [8.350316, 0.373099, 11.061503], [7.814849, 3.938242, 11.061901], [6.589804, 0.151515, 9.25905], [1.011604, 1.160348, 9.260618], [8.085433, 2.166153, 9.258787], [2.53458, 3.168621, 9.259096], [9.604947, 4.205878, 9.2589], [8.345295, 0.374646, 7.458375], [2.755256, 1.4147, 7.462315], [2.277665, 4.94888, 7.520362], [4.33175, 3.435459, 7.460675], [6.329415, 1.942869, 7.459988], [2.578268, 3.220014, 5.71766], [9.548011, 4.141217, 5.715025], [6.523178, 0.210022, 5.71077], [0.992063, 1.186052, 5.498833], [8.15145, 2.110119, 5.713539], [2.202396, -0.127652, 14.943876], [7.345244, 4.871813, 14.943314], [4.804428, -0.111274, 14.721416], [4.793353, 2.488962, 14.945694], [4.877708, 4.955591, 14.945767], [3.56019, 1.131564, 16.675921], [6.048611, -1.360473, 16.673199], [3.522346, 6.188854, 16.678486], [6.069355, 3.679771, 16.746952], [6.087284, 6.227935, 16.677618], [4.793981, 2.404559, 0.00583], [4.796424, 4.954084, 0.00946], [2.284018, -0.126129, 0.009288], [7.347708, 4.948692, 0.005908], [4.807339, -0.115215, 0.004328], [6.06981, 3.673916, 1.743491], [6.093987, 6.221313, 1.801823], [3.563802, 1.131614, 1.804271], [6.04945, -1.360663, 1.810371], [3.514517, 6.193861, 1.801308], [7.355129, 4.862411, 3.55193], [4.840066, -0.100895, 3.766467], [9.842535, 5.02479, 3.54992], [4.85592, 4.909758, 3.520896], [2.220288, -0.089327, 3.526469], [3.088488, -0.412066, 12.789333], [7.641964, 5.761973, 12.791786], [4.500982, 1.611849, 12.789406], [3.998186, 5.259715, 12.791224], [6.069984, 3.685394, 13.013683], [4.807298, -0.106399, 10.988148], [6.858332, -1.621076, 11.062156], [3.793421, 7.002079, 11.056614], [5.821923, 5.431852, 11.057482], [2.757419, 1.408912, 11.058613], [4.062569, 5.209523, 9.255658], [6.074678, 3.686799, 9.260617], [3.024365, -0.362091, 9.255486], [7.597808, 5.698992, 9.259038], [4.552126, 1.678995, 9.259115], [5.831258, 5.433128, 7.463123], [7.815635, 3.937891, 7.454575], [4.811175, -0.101988, 7.521454], [6.857515, -1.61934, 7.454475], [3.784154, 7.002771, 7.463638], [7.655513, 5.763563, 5.713015], [4.510428, 1.628934, 5.721256], [3.989504, 5.218319, 5.738476], [6.092266, 3.655707, 5.498479], [3.098558, -0.362327, 5.744049], [4.83852, 6.201921, 4.632473]]}}, {"cell": "Σ5(100) twist boundary with one H", "site": "interstitial, with like sites only 2.12 Å apart, 4 neighbours at 1.71–1.84 Å and the next at 2.40", "energy_from_the_grain_eV": -0.144, "k_mesh": [4, 4, 2], "energy_eV": -663132.1711268021, "stress_GPa": [[1.6735, 0.0161, -0.046], [0.0161, 1.5552, 0.0963], [-0.046, 0.0963, -0.0122]], "total_site_moment_bohr_magnetons": 0.0, "start_made_by": "relaxation in the learned potential PET-OMat", "start_angstrom": {"symbols": ["Cu", "Cu", "Cu", "Cu", "Cu", "Cu", "Cu", "Cu", "Cu", "Cu", "Cu", "Cu", "Cu", "Cu", "Cu", "Cu", "Cu", "Cu", "Cu", "Cu", "Cu", "Cu", "Cu", "Cu", "Cu", "Cu", "Cu", "Cu", "Cu", "Cu", "Cu", "Cu", "Cu", "Cu", "Cu", "Cu", "Cu", "Cu", "Cu", "Cu", "Cu", "Cu", "Cu", "Cu", "Cu", "Cu", "Cu", "Cu", "Cu", "Cu", "Cu", "Cu", "Cu", "Cu", "Cu", "Cu", "Cu", "Cu", "Cu", "Cu", "Cu", "Cu", "Cu", "Cu", "Cu", "Cu", "Cu", "Cu", "Cu", "Cu", "Cu", "Cu", "Cu", "Cu", "Cu", "Cu", "Cu", "Cu", "Cu", "Cu", "Cu", "Cu", "Cu", "Cu", "Cu", "Cu", "Cu", "Cu", "Cu", "Cu", "Cu", "Cu", "Cu", "Cu", "Cu", "Cu", "Cu", "Cu", "Cu", "Cu", "H"], "cell": [[7.587539, -2.52918, 0.0], [2.52918, 7.587539, 0.0], [0.0, 0.0, 18.470154]], "positions": [[7.252901, 2.438466, 14.945489], [2.263116, 2.377386, 14.959841], [2.277252, 4.962435, 14.726039], [9.827094, 5.051172, 14.932472], [7.397373, -0.067382, 14.949624], [8.605151, 3.698342, 16.678525], [3.508219, 3.733211, 16.679058], [6.034643, 1.167817, 16.672841], [0.991771, 1.182103, 16.751259], [8.601796, 1.207315, 16.682915], [9.834258, 4.974117, 0.012997], [7.308093, -0.062494, 0.009287], [7.326981, 2.443413, 0.008225], [2.272909, 2.457498, 0.010102], [2.260819, 4.983318, 0.009623], [0.98955, 1.191235, 1.74641], [8.600122, 1.214233, 1.800279], [8.602779, 3.708144, 1.816885], [3.510438, 3.731496, 1.808525], [6.035972, 1.177463, 1.816352], [2.269021, 2.391564, 3.532035], [2.259314, 4.932103, 3.761267], [4.774101, 2.513199, 3.566568], [7.392747, -0.024945, 3.549196], [7.256841, 2.464245, 3.547478], [8.164946, 2.070244, 12.806911], [2.610386, 3.191658, 12.79264], [9.59044, 4.104373, 12.790701], [6.543945, 0.154367, 12.782133], [1.028261, 1.138661, 13.01444], [2.294018, 4.908615, 10.989778], [4.351237, 3.392248, 11.056861], [6.345948, 1.905038, 11.064606], [8.373575, 0.333605, 11.059711], [7.839556, 3.894132, 11.066432], [6.611299, 0.111374, 9.260983], [1.038046, 1.116399, 9.257901], [8.102323, 2.120554, 9.256048], [2.556425, 3.124107, 9.259251], [9.629224, 4.160077, 9.259548], [8.369305, 0.331212, 7.454896], [2.781495, 1.364291, 7.45226], [2.295233, 4.904211, 7.523425], [4.352002, 3.385429, 7.468062], [6.343996, 1.902048, 7.451258], [2.607962, 3.191411, 5.715714], [9.588601, 4.081024, 5.720968], [6.533749, 0.148165, 5.728759], [1.039215, 1.191543, 5.517235], [8.156259, 2.057215, 5.693526], [2.193481, -0.086791, 14.947747], [7.321278, 4.905168, 14.960184], [4.805519, -0.097096, 14.726944], [4.768795, 2.525375, 14.930157], [4.868373, 4.997232, 14.947113], [3.547656, 1.167795, 16.676659], [6.036211, -1.326174, 16.681502], [3.505907, 6.226926, 16.675477], [6.051017, 3.710101, 16.74756], [6.071705, 6.266268, 16.68469], [4.776193, 2.440229, 0.009377], [4.780825, 4.991755, 0.007014], [2.265853, -0.087034, 0.011724], [7.327287, 4.990474, 0.012566], [4.789958, -0.07598, 0.013062], [6.04945, 3.711033, 1.738917], [6.061871, 6.266619, 1.811642], [3.546661, 1.166808, 1.818225], [6.033485, -1.314475, 1.813729], [3.503542, 6.225906, 1.810522], [7.303616, 4.924116, 3.535574], [4.806492, -0.095533, 3.77629], [9.790166, 5.077508, 3.559388], [4.858955, 4.973098, 3.546274], [2.212157, -0.082713, 3.546952], [3.103648, -0.464185, 12.808996], [7.673969, 5.722885, 12.795023], [4.527018, 1.572681, 12.79239], [4.012265, 5.206639, 12.7787], [6.087854, 3.669092, 13.014636], [4.825734, -0.149985, 10.993554], [6.88079, -1.663382, 11.054867], [3.816971, 6.960513, 11.060509], [5.846195, 5.390307, 11.061358], [2.778487, 1.364152, 11.066174], [4.085311, 5.161522, 9.26261], [6.100802, 3.642889, 9.259083], [3.049596, -0.406391, 9.26318], [7.616958, 5.650844, 9.25966], [4.572104, 1.632704, 9.261345], [5.853688, 5.385574, 7.460263], [7.843915, 3.885562, 7.444111], [4.82683, -0.149572, 7.52733], [6.876139, -1.668454, 7.468256], [3.826355, 6.948746, 7.478213], [7.676157, 5.709753, 5.715676], [4.526551, 1.577369, 5.716929], [4.038587, 5.167469, 5.747197], [6.092685, 3.661536, 5.492263], [3.131668, -0.46875, 5.710291], [3.377897, 7.246777, 4.748555]]}, "relaxed_by_dft_angstrom": {"symbols": ["Cu", "Cu", "Cu", "Cu", "Cu", "Cu", "Cu", "Cu", "Cu", "Cu", "Cu", "Cu", "Cu", "Cu", "Cu", "Cu", "Cu", "Cu", "Cu", "Cu", "Cu", "Cu", "Cu", "Cu", "Cu", "Cu", "Cu", "Cu", "Cu", "Cu", "Cu", "Cu", "Cu", "Cu", "Cu", "Cu", "Cu", "Cu", "Cu", "Cu", "Cu", "Cu", "Cu", "Cu", "Cu", "Cu", "Cu", "Cu", "Cu", "Cu", "Cu", "Cu", "Cu", "Cu", "Cu", "Cu", "Cu", "Cu", "Cu", "Cu", "Cu", "Cu", "Cu", "Cu", "Cu", "Cu", "Cu", "Cu", "Cu", "Cu", "Cu", "Cu", "Cu", "Cu", "Cu", "Cu", "Cu", "Cu", "Cu", "Cu", "Cu", "Cu", "Cu", "Cu", "Cu", "Cu", "Cu", "Cu", "Cu", "Cu", "Cu", "Cu", "Cu", "Cu", "Cu", "Cu", "Cu", "Cu", "Cu", "Cu", "H"], "cell": [[7.587539, -2.52918, 0.0], [2.52918, 7.587539, 0.0], [0.0, 0.0, 18.470154]], "positions": [[7.252901, 2.438466, 14.945489], [2.263116, 2.377386, 14.959841], [2.277252, 4.962435, 14.726039], [9.827094, 5.051172, 14.932472], [7.397373, -0.067382, 14.949624], [8.605151, 3.698342, 16.678525], [3.508219, 3.733211, 16.679058], [6.034643, 1.167817, 16.672841], [0.991771, 1.182103, 16.751259], [8.601796, 1.207315, 16.682915], [9.834258, 4.974117, 0.012997], [7.308093, -0.062494, 0.009287], [7.326981, 2.443413, 0.008225], [2.272909, 2.457498, 0.010102], [2.260819, 4.983318, 0.009623], [0.98955, 1.191235, 1.74641], [8.600122, 1.214233, 1.800279], [8.602779, 3.708144, 1.816885], [3.510438, 3.731496, 1.808525], [6.035972, 1.177463, 1.816352], [2.269021, 2.391564, 3.532035], [2.259314, 4.932103, 3.761267], [4.774101, 2.513199, 3.566568], [7.392747, -0.024945, 3.549196], [7.256841, 2.464245, 3.547478], [8.164946, 2.070244, 12.806911], [2.610386, 3.191658, 12.79264], [9.59044, 4.104373, 12.790701], [6.543945, 0.154367, 12.782133], [1.028261, 1.138661, 13.01444], [2.294018, 4.908615, 10.989778], [4.351237, 3.392248, 11.056861], [6.345948, 1.905038, 11.064606], [8.373575, 0.333605, 11.059711], [7.839556, 3.894132, 11.066432], [6.611299, 0.111374, 9.260983], [1.038046, 1.116399, 9.257901], [8.102323, 2.120554, 9.256048], [2.556425, 3.124107, 9.259251], [9.629224, 4.160077, 9.259548], [8.369305, 0.331212, 7.454896], [2.781495, 1.364291, 7.45226], [2.295233, 4.904211, 7.523425], [4.352002, 3.385429, 7.468062], [6.343996, 1.902048, 7.451258], [2.607962, 3.191411, 5.715714], [9.588601, 4.081024, 5.720968], [6.533749, 0.148165, 5.728759], [1.039215, 1.191543, 5.517235], [8.156259, 2.057215, 5.693526], [2.193481, -0.086791, 14.947747], [7.321278, 4.905168, 14.960184], [4.805519, -0.097096, 14.726944], [4.768795, 2.525375, 14.930157], [4.868373, 4.997232, 14.947113], [3.547656, 1.167795, 16.676659], [6.036211, -1.326174, 16.681502], [3.505907, 6.226926, 16.675477], [6.051017, 3.710101, 16.74756], [6.071705, 6.266268, 16.68469], [4.776193, 2.440229, 0.009377], [4.780825, 4.991755, 0.007014], [2.265853, -0.087034, 0.011724], [7.327287, 4.990474, 0.012566], [4.789958, -0.07598, 0.013062], [6.04945, 3.711033, 1.738917], [6.061871, 6.266619, 1.811642], [3.546661, 1.166808, 1.818225], [6.033485, -1.314475, 1.813729], [3.503542, 6.225906, 1.810522], [7.303616, 4.924116, 3.535574], [4.806492, -0.095533, 3.77629], [9.790166, 5.077508, 3.559388], [4.858955, 4.973098, 3.546274], [2.212157, -0.082713, 3.546952], [3.103648, -0.464185, 12.808996], [7.673969, 5.722885, 12.795023], [4.527018, 1.572681, 12.79239], [4.012265, 5.206639, 12.7787], [6.087854, 3.669092, 13.014636], [4.825734, -0.149985, 10.993554], [6.88079, -1.663382, 11.054867], [3.816971, 6.960513, 11.060509], [5.846195, 5.390307, 11.061358], [2.778487, 1.364152, 11.066174], [4.085311, 5.161522, 9.26261], [6.100802, 3.642889, 9.259083], [3.049596, -0.406391, 9.26318], [7.616958, 5.650844, 9.25966], [4.572104, 1.632704, 9.261345], [5.853688, 5.385574, 7.460263], [7.843915, 3.885562, 7.444111], [4.82683, -0.149572, 7.52733], [6.876139, -1.668454, 7.468256], [3.826355, 6.948746, 7.478213], [7.676157, 5.709753, 5.715676], [4.526551, 1.577369, 5.716929], [4.038587, 5.167469, 5.747197], [6.092685, 3.661536, 5.492263], [3.131668, -0.46875, 5.710291], [3.377897, 7.246777, 4.748555]]}}, {"cell": "Σ5(100) twist boundary with one H", "site": "interstitial, 6 neighbours at 1.73–2.13 Å and the next at 3.23", "energy_from_the_grain_eV": -0.116, "k_mesh": [4, 4, 2], "energy_eV": -663132.142542053, "stress_GPa": [[1.5534, 0.0, 0.0], [0.0, 1.5534, -0.0], [0.0, -0.0, -0.0495]], "total_site_moment_bohr_magnetons": 0.0, "start_made_by": "relaxation in the learned potential PET-OMat", "start_angstrom": {"symbols": ["Cu", "Cu", "Cu", "Cu", "Cu", "Cu", "Cu", "Cu", "Cu", "Cu", "Cu", "Cu", "Cu", "Cu", "Cu", "Cu", "Cu", "Cu", "Cu", "Cu", "Cu", "Cu", "Cu", "Cu", "Cu", "Cu", "Cu", "Cu", "Cu", "Cu", "Cu", "Cu", "Cu", "Cu", "Cu", "Cu", "Cu", "Cu", "Cu", "Cu", "Cu", "Cu", "Cu", "Cu", "Cu", "Cu", "Cu", "Cu", "Cu", "Cu", "Cu", "Cu", "Cu", "Cu", "Cu", "Cu", "Cu", "Cu", "Cu", "Cu", "Cu", "Cu", "Cu", "Cu", "Cu", "Cu", "Cu", "Cu", "Cu", "Cu", "Cu", "Cu", "Cu", "Cu", "Cu", "Cu", "Cu", "Cu", "Cu", "Cu", "Cu", "Cu", "Cu", "Cu", "Cu", "Cu", "Cu", "Cu", "Cu", "Cu", "Cu", "Cu", "Cu", "Cu", "Cu", "Cu", "Cu", "Cu", "Cu", "Cu", "H"], "cell": [[7.587539, -2.52918, 0.0], [2.52918, 7.587539, 0.0], [0.0, 0.0, 18.470154]], "positions": [[7.264506, 2.4079, 14.94305], [2.289453, 2.344941, 14.941625], [2.277514, 4.94794, 14.720308], [9.853114, 5.021759, 14.941625], [7.409692, -0.09848, 14.941625], [8.621308, 3.667667, 16.674632], [3.521259, 3.699034, 16.674632], [6.0556, 1.133326, 16.674632], [1.012924, 1.154171, 16.745136], [8.619056, 1.173196, 16.673762], [9.851895, 4.941815, 0.00975], [7.329748, -0.097261, 0.00975], [7.346459, 2.411256, 0.002791], [2.290672, 2.424885, 0.00975], [2.277514, 4.94794, 0.002715], [1.012924, 1.154171, 1.7327], [8.624546, 1.187354, 1.80483], [8.615473, 3.675137, 1.806784], [3.527093, 3.691564, 1.806784], [6.06307, 1.13916, 1.806784], [2.329357, 2.372984, 3.551899], [2.277514, 4.94794, 3.775188], [4.811665, 2.482601, 3.545459], [7.38165, -0.058576, 3.551899], [7.272033, 2.423732, 3.545459], [8.145436, 2.11166, 12.78859], [2.583347, 3.229647, 12.788342], [9.55922, 4.137053, 12.788342], [6.524986, 0.195414, 12.788342], [1.012924, 1.154171, 13.01039], [2.277514, 4.94794, 10.986602], [4.327581, 3.434406, 11.058304], [6.320227, 1.939648, 11.058304], [8.349941, 0.368805, 11.056475], [7.814986, 3.932294, 11.058304], [6.589333, 0.147559, 9.256829], [1.012924, 1.154171, 9.255732], [8.078923, 2.159911, 9.254792], [2.535492, 3.1653, 9.256829], [9.607075, 4.2014, 9.256829], [8.34588, 0.371722, 7.455506], [2.759655, 1.408753, 7.455506], [2.277514, 4.94794, 7.52636], [4.330625, 3.439401, 7.452647], [6.315233, 1.942692, 7.452647], [2.587943, 3.249292, 5.726862], [9.554624, 4.117408, 5.726862], [6.505341, 0.20001, 5.726862], [1.012924, 1.154171, 5.563098], [8.134821, 2.100839, 5.709607], [2.203694, -0.122358, 14.941625], [7.346734, 4.876573, 14.94305], [4.806693, -0.110419, 14.720308], [4.795833, 2.490127, 14.94305], [4.87806, 4.958801, 14.94305], [3.561129, 1.135577, 16.673762], [6.052257, -1.356416, 16.673762], [3.52351, 6.193504, 16.673762], [6.071283, 3.68335, 16.741493], [6.086967, 6.233375, 16.674632], [4.799189, 2.408174, 0.002791], [4.796107, 4.955444, 0.002791], [2.283639, -0.123577, 0.00975], [7.343377, 4.958526, 0.002791], [4.806693, -0.110419, 0.002715], [6.071283, 3.68335, 1.735117], [6.079497, 6.22754, 1.806784], [3.575287, 1.130087, 1.80483], [6.0381, -1.350926, 1.80483], [3.51802, 6.179347, 1.80483], [7.330901, 4.8841, 3.545459], [4.806693, -0.110419, 3.775188], [9.813209, 4.993717, 3.551899], [4.870534, 4.942968, 3.545459], [2.231737, -0.162263, 3.551899], [3.0884, -0.416252, 12.788342], [7.642973, 5.757503, 12.78859], [4.499593, 1.609198, 12.78859], [3.997131, 5.25504, 12.78859], [6.071283, 3.68335, 13.013021], [4.806693, -0.110419, 10.986602], [6.856649, -1.625531, 11.056475], [3.792625, 6.997896, 11.056475], [5.822339, 5.427053, 11.058304], [2.756738, 1.404692, 11.056475], [4.063644, 5.206789, 9.254792], [6.071283, 3.68335, 9.258866], [3.024053, -0.368397, 9.256829], [7.594722, 5.690989, 9.254792], [4.547844, 1.675711, 9.254792], [5.827334, 5.424009, 7.452647], [7.811942, 3.9273, 7.452647], [4.806693, -0.110419, 7.52636], [6.853731, -1.629592, 7.455506], [3.796686, 6.994978, 7.455506], [7.653794, 5.746888, 5.709607], [4.488772, 1.619813, 5.709607], [4.007746, 5.265861, 5.709607], [6.071283, 3.68335, 5.489099], [3.108045, -0.420848, 5.726862], [1.012924, 1.154171, 3.805586]]}, "relaxed_by_dft_angstrom": {"symbols": ["Cu", "Cu", "Cu", "Cu", "Cu", "Cu", "Cu", "Cu", "Cu", "Cu", "Cu", "Cu", "Cu", "Cu", "Cu", "Cu", "Cu", "Cu", "Cu", "Cu", "Cu", "Cu", "Cu", "Cu", "Cu", "Cu", "Cu", "Cu", "Cu", "Cu", "Cu", "Cu", "Cu", "Cu", "Cu", "Cu", "Cu", "Cu", "Cu", "Cu", "Cu", "Cu", "Cu", "Cu", "Cu", "Cu", "Cu", "Cu", "Cu", "Cu", "Cu", "Cu", "Cu", "Cu", "Cu", "Cu", "Cu", "Cu", "Cu", "Cu", "Cu", "Cu", "Cu", "Cu", "Cu", "Cu", "Cu", "Cu", "Cu", "Cu", "Cu", "Cu", "Cu", "Cu", "Cu", "Cu", "Cu", "Cu", "Cu", "Cu", "Cu", "Cu", "Cu", "Cu", "Cu", "Cu", "Cu", "Cu", "Cu", "Cu", "Cu", "Cu", "Cu", "Cu", "Cu", "Cu", "Cu", "Cu", "Cu", "Cu", "H"], "cell": [[7.587539, -2.52918, 0.0], [2.52918, 7.587539, 0.0], [0.0, 0.0, 18.470154]], "positions": [[7.267701, 2.408915, 14.943048], [2.289661, 2.345581, 14.941498], [2.277514, 4.94794, 14.721919], [9.852905, 5.02112, 14.941498], [7.409053, -0.098272, 14.941498], [8.618744, 3.668118, 16.673898], [3.523823, 3.698583, 16.673898], [6.056051, 1.13589, 16.673898], [1.012924, 1.154171, 16.747725], [8.620889, 1.17191, 16.672814], [9.848039, 4.942032, 0.007834], [7.329965, -0.093405, 0.007834], [7.347244, 2.410134, 0.001758], [2.294528, 2.424669, 0.007834], [2.277514, 4.94794, 0.00058], [1.012924, 1.154171, 1.723375], [8.625208, 1.184335, 1.803878], [8.616068, 3.675508, 1.805361], [3.526499, 3.691193, 1.805361], [6.063441, 1.138566, 1.805361], [2.328845, 2.374829, 3.550834], [2.277514, 4.94794, 3.771898], [4.813491, 2.479109, 3.542609], [7.379805, -0.059088, 3.550834], [7.275525, 2.425558, 3.542609], [8.145038, 2.112451, 12.786871], [2.582527, 3.228122, 12.787656], [9.56004, 4.138578, 12.787656], [6.526511, 0.194594, 12.787656], [1.012924, 1.154171, 13.009019], [2.277514, 4.94794, 10.98284], [4.327306, 3.436488, 11.057684], [6.318145, 1.939373, 11.057684], [8.351335, 0.3691, 11.055794], [7.815261, 3.930212, 11.057684], [6.589918, 0.149835, 9.257647], [1.012924, 1.154171, 9.255844], [8.076525, 2.157785, 9.255291], [2.537768, 3.164716, 9.257647], [9.604798, 4.201985, 9.257647], [8.346334, 0.373667, 7.458077], [2.7616, 1.408299, 7.458077], [2.277514, 4.94794, 7.531305], [4.32979, 3.443142, 7.452522], [6.311491, 1.941857, 7.452522], [2.588481, 3.251303, 5.728319], [9.554085, 4.115398, 5.728319], [6.503331, 0.200548, 5.728319], [1.012924, 1.154171, 5.580551], [8.133862, 2.097165, 5.708648], [2.204334, -0.122567, 14.941498], [7.345718, 4.879768, 14.943048], [4.806693, -0.110419, 14.721919], [4.796848, 2.486932, 14.943048], [4.874865, 4.957785, 14.943048], [3.559843, 1.133744, 16.672814], [6.053543, -1.354583, 16.672814], [3.521677, 6.19479, 16.672814], [6.071283, 3.68335, 16.742474], [6.086516, 6.230811, 16.673898], [4.798067, 2.40739, 0.001758], [4.795323, 4.956567, 0.001758], [2.283422, -0.127433, 0.007834], [7.3445, 4.959311, 0.001758], [4.806693, -0.110419, 0.00058], [6.071283, 3.68335, 1.73002], [6.079126, 6.228135, 1.805361], [3.572268, 1.129426, 1.803878], [6.041119, -1.350264, 1.803878], [3.517359, 6.182366, 1.803878], [7.329076, 4.887592, 3.542609], [4.806693, -0.110419, 3.771898], [9.813721, 4.991872, 3.550834], [4.867042, 4.941143, 3.542609], [2.233582, -0.161751, 3.550834], [3.086875, -0.415432, 12.787656], [7.642182, 5.757105, 12.786871], [4.500384, 1.609595, 12.786871], [3.997528, 5.254249, 12.786871], [6.071283, 3.68335, 13.013012], [4.806693, -0.110419, 10.98284], [6.856353, -1.624137, 11.055794], [3.791232, 6.9976, 11.055794], [5.824421, 5.427328, 11.057684], [2.757033, 1.403299, 11.055794], [4.066041, 5.208915, 9.255291], [6.071283, 3.68335, 9.258002], [3.023469, -0.370674, 9.257647], [7.596848, 5.688592, 9.255291], [4.545718, 1.678108, 9.255291], [5.831075, 5.424843, 7.452522], [7.812776, 3.923558, 7.452522], [4.806693, -0.110419, 7.531305], [6.851787, -1.629138, 7.458077], [3.796232, 6.993034, 7.458077], [7.657469, 5.745929, 5.708648], [4.485098, 1.620771, 5.708648], [4.008704, 5.269536, 5.708648], [6.071283, 3.68335, 5.488119], [3.110056, -0.421387, 5.728319], [1.012924, 1.154171, 3.849337]]}}, {"cell": "Σ5(100) twist boundary with one H", "site": "in place of one Cu, 1.6 Å from site 1, with like sites only 2.35 Å apart, 3 neighbours at 1.72–1.75 Å and the next at 2.11", "energy_from_the_grain_eV": 0.242, "k_mesh": [4, 4, 2], "energy_eV": -656500.5403389337, "stress_GPa": [[2.5408, -0.1393, -0.0288], [-0.1393, 2.7476, 0.168], [-0.0288, 0.168, 1.1577]], "total_site_moment_bohr_magnetons": 0.0, "start_made_by": "relaxation in the learned potential PET-OMat", "start_angstrom": {"symbols": ["Cu", "Cu", "Cu", "Cu", "Cu", "Cu", "Cu", "Cu", "Cu", "Cu", "Cu", "Cu", "Cu", "Cu", "Cu", "Cu", "Cu", "Cu", "Cu", "Cu", "Cu", "Cu", "Cu", "Cu", "Cu", "Cu", "Cu", "Cu", "Cu", "Cu", "Cu", "Cu", "Cu", "Cu", "Cu", "Cu", "Cu", "Cu", "Cu", "Cu", "Cu", "Cu", "Cu", "Cu", "Cu", "Cu", "Cu", "Cu", "Cu", "Cu", "Cu", "Cu", "Cu", "H", "Cu", "Cu", "Cu", "Cu", "Cu", "Cu", "Cu", "Cu", "Cu", "Cu", "Cu", "Cu", "Cu", "Cu", "Cu", "Cu", "Cu", "Cu", "Cu", "Cu", "Cu", "Cu", "Cu", "Cu", "Cu", "Cu", "Cu", "Cu", "Cu", "Cu", "Cu", "Cu", "Cu", "Cu", "Cu", "Cu", "Cu", "Cu", "Cu", "Cu", "Cu", "Cu", "Cu", "Cu", "Cu", "Cu"], "cell": [[7.587539, -2.52918, 0.0], [2.52918, 7.587539, 0.0], [0.0, 0.0, 18.470154]], "positions": [[6.268435, 2.146885, 14.648519], [2.480458, 1.991145, 14.82352], [2.312692, 4.882158, 14.796122], [10.056262, 4.846272, 14.974248], [7.478772, -0.199003, 14.931941], [8.736525, 3.463809, 16.699124], [3.657226, 3.385454, 16.647053], [6.187499, 0.916993, 16.736168], [1.170784, 0.964389, 16.706926], [8.737311, 0.970652, 16.65572], [9.996356, 4.731525, -0.005633], [7.469034, -0.342768, 0.008227], [7.484599, 2.177387, 0.026006], [2.419609, 2.18833, 0.003278], [2.406165, 4.698107, 0.004276], [1.166497, 0.935159, 1.762325], [8.761685, 0.919743, 1.83774], [8.742095, 3.449173, 1.810931], [3.647068, 3.450282, 1.831809], [6.183948, 0.891243, 1.781614], [2.470514, 2.103574, 3.680243], [2.350017, 4.794681, 3.720957], [4.987901, 2.24184, 3.523861], [7.481352, -0.346723, 3.552763], [7.402934, 2.134609, 3.537605], [8.017736, 2.348488, 12.954988], [2.447888, 3.40335, 12.836474], [9.421124, 4.336386, 12.798977], [6.465399, 0.361667, 12.835964], [0.919759, 1.25138, 12.963014], [2.194962, 5.149179, 11.06894], [4.229867, 3.668397, 11.099092], [6.242408, 2.135539, 11.083773], [8.26572, 0.597278, 11.111648], [7.745394, 4.141568, 11.028904], [6.516709, 0.359951, 9.28195], [0.929582, 1.376322, 9.282766], [8.011945, 2.364726, 9.270606], [2.451887, 3.394296, 9.275791], [9.535582, 4.408292, 9.270882], [8.256262, 0.584355, 7.449748], [2.676103, 1.624149, 7.49961], [2.224887, 5.161232, 7.510372], [4.240319, 3.665083, 7.447285], [6.245245, 2.131589, 7.466991], [2.460967, 3.397818, 5.724567], [9.454264, 4.378267, 5.743611], [6.472086, 0.446439, 5.600452], [0.95664, 1.269774, 5.560612], [8.093596, 2.381074, 5.750802], [2.35427, -0.494193, 14.963796], [7.56712, 4.382792, 14.759668], [4.880038, -0.082941, 14.761029], [3.251589, 3.465535, 14.391198], [4.983912, 4.53998, 14.927218], [3.686287, 0.873773, 16.695848], [6.165647, -1.57372, 16.613598], [3.660449, 5.919405, 16.701742], [6.225945, 3.417476, 16.733256], [6.250927, 5.916154, 16.603873], [4.922638, 2.175529, 0.018296], [4.940574, 4.69608, -0.003653], [2.418804, -0.378623, -0.006146], [7.482665, 4.726573, 0.004135], [4.929257, -0.376188, 0.005488], [6.222748, 3.468814, 1.771071], [6.227235, 5.974363, 1.833464], [3.673322, 0.904831, 1.811536], [6.178798, -1.60694, 1.831911], [3.659745, 5.952059, 1.772087], [7.530703, 4.637175, 3.682838], [4.877171, -0.268734, 3.7231], [10.050246, 4.774637, 3.525347], [4.948857, 4.710076, 3.553638], [2.342544, -0.39969, 3.541898], [3.061342, -0.074108, 12.792645], [7.512226, 5.935516, 12.848393], [4.473398, 1.90906, 12.966344], [3.973943, 5.575817, 12.939237], [6.02358, 3.918848, 12.83168], [4.745845, 0.128569, 11.030494], [6.75726, -1.418941, 11.081154], [3.712087, 7.199535, 11.068477], [5.731581, 5.687477, 11.076678], [2.707752, 1.648485, 11.074618], [3.97498, 5.418318, 9.280424], [5.978595, 3.902313, 9.277741], [2.954005, -0.143285, 9.27223], [7.510438, 5.924659, 9.267205], [4.477067, 1.896564, 9.267615], [5.724929, 5.646254, 7.455792], [7.733871, 4.148675, 7.501706], [4.757377, 0.10728, 7.512839], [6.771834, -1.396597, 7.453169], [3.715625, 7.191084, 7.469749], [7.518682, 5.926713, 5.731495], [4.397383, 1.848977, 5.742518], [3.942806, 5.508594, 5.600428], [6.014882, 3.801343, 5.561467], [3.036808, -0.147236, 5.754414]]}, "relaxed_by_dft_angstrom": {"symbols": ["Cu", "Cu", "Cu", "Cu", "Cu", "Cu", "Cu", "Cu", "Cu", "Cu", "Cu", "Cu", "Cu", "Cu", "Cu", "Cu", "Cu", "Cu", "Cu", "Cu", "Cu", "Cu", "Cu", "Cu", "Cu", "Cu", "Cu", "Cu", "Cu", "Cu", "Cu", "Cu", "Cu", "Cu", "Cu", "Cu", "Cu", "Cu", "Cu", "Cu", "Cu", "Cu", "Cu", "Cu", "Cu", "Cu", "Cu", "Cu", "Cu", "Cu", "Cu", "Cu", "Cu", "H", "Cu", "Cu", "Cu", "Cu", "Cu", "Cu", "Cu", "Cu", "Cu", "Cu", "Cu", "Cu", "Cu", "Cu", "Cu", "Cu", "Cu", "Cu", "Cu", "Cu", "Cu", "Cu", "Cu", "Cu", "Cu", "Cu", "Cu", "Cu", "Cu", "Cu", "Cu", "Cu", "Cu", "Cu", "Cu", "Cu", "Cu", "Cu", "Cu", "Cu", "Cu", "Cu", "Cu", "Cu", "Cu", "Cu"], "cell": [[7.587539, -2.52918, 0.0], [2.52918, 7.587539, 0.0], [0.0, 0.0, 18.470154]], "positions": [[6.268435, 2.146885, 14.648519], [2.480458, 1.991145, 14.82352], [2.312692, 4.882158, 14.796122], [10.056262, 4.846272, 14.974248], [7.478772, -0.199003, 14.931941], [8.736525, 3.463809, 16.699124], [3.657226, 3.385454, 16.647053], [6.187499, 0.916993, 16.736168], [1.170784, 0.964389, 16.706926], [8.737311, 0.970652, 16.65572], [9.996356, 4.731525, -0.005633], [7.469034, -0.342768, 0.008227], [7.484599, 2.177387, 0.026006], [2.419609, 2.18833, 0.003278], [2.406165, 4.698107, 0.004276], [1.166497, 0.935159, 1.762325], [8.761685, 0.919743, 1.83774], [8.742095, 3.449173, 1.810931], [3.647068, 3.450282, 1.831809], [6.183948, 0.891243, 1.781614], [2.470514, 2.103574, 3.680243], [2.350017, 4.794681, 3.720957], [4.987901, 2.24184, 3.523861], [7.481352, -0.346723, 3.552763], [7.402934, 2.134609, 3.537605], [8.017736, 2.348488, 12.954988], [2.447888, 3.40335, 12.836474], [9.421124, 4.336386, 12.798977], [6.465399, 0.361667, 12.835964], [0.919759, 1.25138, 12.963014], [2.194962, 5.149179, 11.06894], [4.229867, 3.668397, 11.099092], [6.242408, 2.135539, 11.083773], [8.26572, 0.597278, 11.111648], [7.745394, 4.141568, 11.028904], [6.516709, 0.359951, 9.28195], [0.929582, 1.376322, 9.282766], [8.011945, 2.364726, 9.270606], [2.451887, 3.394296, 9.275791], [9.535582, 4.408292, 9.270882], [8.256262, 0.584355, 7.449748], [2.676103, 1.624149, 7.49961], [2.224887, 5.161232, 7.510372], [4.240319, 3.665083, 7.447285], [6.245245, 2.131589, 7.466991], [2.460967, 3.397818, 5.724567], [9.454264, 4.378267, 5.743611], [6.472086, 0.446439, 5.600452], [0.95664, 1.269774, 5.560612], [8.093596, 2.381074, 5.750802], [2.35427, -0.494193, 14.963796], [7.56712, 4.382792, 14.759668], [4.880038, -0.082941, 14.761029], [3.251589, 3.465535, 14.391198], [4.983912, 4.53998, 14.927218], [3.686287, 0.873773, 16.695848], [6.165647, -1.57372, 16.613598], [3.660449, 5.919405, 16.701742], [6.225945, 3.417476, 16.733256], [6.250927, 5.916154, 16.603873], [4.922638, 2.175529, 0.018296], [4.940574, 4.69608, -0.003653], [2.418804, -0.378623, -0.006146], [7.482665, 4.726573, 0.004135], [4.929257, -0.376188, 0.005488], [6.222748, 3.468814, 1.771071], [6.227235, 5.974363, 1.833464], [3.673322, 0.904831, 1.811536], [6.178798, -1.60694, 1.831911], [3.659745, 5.952059, 1.772087], [7.530703, 4.637175, 3.682838], [4.877171, -0.268734, 3.7231], [10.050246, 4.774637, 3.525347], [4.948857, 4.710076, 3.553638], [2.342544, -0.39969, 3.541898], [3.061342, -0.074108, 12.792645], [7.512226, 5.935516, 12.848393], [4.473398, 1.90906, 12.966344], [3.973943, 5.575817, 12.939237], [6.02358, 3.918848, 12.83168], [4.745845, 0.128569, 11.030494], [6.75726, -1.418941, 11.081154], [3.712087, 7.199535, 11.068477], [5.731581, 5.687477, 11.076678], [2.707752, 1.648485, 11.074618], [3.97498, 5.418318, 9.280424], [5.978595, 3.902313, 9.277741], [2.954005, -0.143285, 9.27223], [7.510438, 5.924659, 9.267205], [4.477067, 1.896564, 9.267615], [5.724929, 5.646254, 7.455792], [7.733871, 4.148675, 7.501706], [4.757377, 0.10728, 7.512839], [6.771834, -1.396597, 7.453169], [3.715625, 7.191084, 7.469749], [7.518682, 5.926713, 5.731495], [4.397383, 1.848977, 5.742518], [3.942806, 5.508594, 5.600428], [6.014882, 3.801343, 5.561467], [3.036808, -0.147236, 5.754414]]}}], "run_times": ["r²SCAN equation of state in the DFT code (1 atoms): 16 s on 16 vCPUs (Intel Xeon).", "vibrations with the learned potential PET-OMat (108 atoms): 66 s on 16 vCPUs (Intel Xeon).", "search for sites, and vibrations, with the learned potential PET-OMat, 4 runs (88 to 108 atoms): 209 to 529 s each on 16 vCPUs (AMD EPYC).", "r²SCAN relaxation, 18 runs (88 to 109 atoms): 35 to 515 s each on 16 vCPUs (AMD EPYC, Intel Xeon).", "search for the boundary's structure with the learned potential PET-OMat, 3 runs (88 to 100 atoms): 44 to 54 s each on 16 vCPUs (Intel Xeon)."]}